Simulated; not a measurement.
{"material": "K in Ag at 550 K", "family": "solutes at the grain boundaries of a chip's metals", "design": {"metal": "Ag", "solute": "K", "kelvin": 550}, "subject": "A solute's segregation to high-angle grain boundaries of a metal", "method": "The DFT code: r²SCAN with PAW at 420 eV and Gaussian smearing of 0.2 eV, extrapolated to none, with spin where the host is Ni, and a starting spin on solutes that may keep one. One solute lies in a cube of 108 atoms, or at one of three high-angle boundaries in a periodic bicrystal of 88 to 100. The learned potential PET-OMat (or PET-MAD, for O and F in Ni) picks up to four sites at each, and DFT relaxes them. The boundaries' widths, the harmonic vibrations and the thermal expansion come from such a potential. White and Coghlan's isotherm combines the sites. Each energy is corrected, from DFT's stress, for the strain that the cell would release if the grain could swell or the boundary widen. The boundary's stiffness is the potential's.", "check_against_measurements": {"summary": "Fourteen pairs, eleven in Cu or Ni and one each in Al, Pt and Nb, were compared with tracer diffusion, Auger spectra, microanalysis and boundary energies (among them Divinski and co-workers' on Ag, Bi, Ge and Ni in Cu), whose methods can differ by 0.3 eV, and by 0.9 for Fe in Cu. The change between two solutes, which was tested only in Cu and Ni, was 0.28 eV off, against 0.46 for predicting no change (in Cu alone, 0.27 against 0.34), with 17 of 18 large changes in the right direction, and our values were on average 0.2 eV too strong, and up to 0.5, or 0.7 for Co in Nb, a metal that isn't offered because one of our boundaries in it is unsound. The measured values were about 0.6 of ours, so the error grows with the strength, and none stronger than −1.1 eV was checked outside Fe. In Fe, which isn't offered, ten pairs did worse than predicting no change (0.55 against 0.35). Six more pairs, whose measurements are probably only bounds, came out 0.2 to 0.7 eV stronger than those, and nothing checks a solute in Ag, the deepest site or the added volume. The clean boundaries' energies, which the reports print, failed a check against hot metals (0.92 J/m² in Cu, against 0.63).", "properties": {"free energy of segregation to the boundaries": {"bar": "missed, with an error in a change of 0.28 eV on the fourteen pairs that we picked after seeing the measurements and before calculating, which is just at the bar and beats the 0.46 of predicting no change, and of 0.47 eV, with 12 of 18 large changes in the right direction, under the rules as first written, where predicting no change gives 0.39", "least_change_taken_as_resolved": "0.55 eV"}}, "failed": {"a clean boundary's energy": "an error in a change of 0.60 in the logarithm, against a bar of 0.30 and 0.50 for predicting no change"}}, "limits": "Three ordered boundaries stand for a polycrystal's. The sites fill independently, so solutes neither attract nor repel one another, beyond their own images 7 to 10 Å away. Whether the solute would dissolve or precipitate isn't tested. A site is set aside if the boundary rebuilds around it and stays so without the solute. In the small cell one grain can slide about 1 Å towards a solute. Such sites are kept, and their number is rough. A solute with no preference comes out near −0.05 eV, since the sites that are counted can make several monolayers. A solute with spin starts from one state in each cell, and no lower one is sought. In test cells of non-magnetic metals, of which only Cu's had a grain boundary, other starts lowered none by more than 0.13 eV, except Co in Au (0.7 eV).", "values": [{"property": "volume that one dissolved atom adds", "value": 15.144, "unit": "Å³"}, {"property": "free energy of segregation to the boundaries", "value": -0.802, "unit": "eV"}, {"property": "segregation energy at the deepest site that was calculated", "value": -0.98, "unit": "eV"}], "free_energy_of_segregation_eV_by_kelvin": {"400": -0.838, "500": -0.813, "600": -0.792, "700": -0.776, "800": -0.767, "900": -0.762}, "report": "Ag is fcc here, with a = 4.105 Å and a bulk modulus of 102 GPa.\nIn the grain, K (in place of one Ag, 12 neighbours at 3.02 Å and the next at 4.08) changes the volume by +15.14 Å³, or +88% of one Ag atom's. The learned potential PET-OMat relaxed that cell, and r²SCAN relaxed it further.\nThe energy to move one K from the grain to each site, without vibrations, so that a negative one attracts it. The learned potential PET-OMat picked and first relaxed these sites, and r²SCAN in the DFT code relaxed them further wherever its forces asked for that. A site's number names a place in that clean boundary, and is the same for every solute in this metal. Its count can take in other sites that are nearly alike.\n  Σ5(210) tilt, clean 0.58 J/m² at 0 K:\n    -0.98 eV, counted as 5.3 sites/nm² (interstitial, 13 neighbours at 3.10–3.30 Å and the next at 4.11)\n    -0.98 eV, counted as 5.3 sites/nm² (in place of one Ag, 0.0 Å from site 3, 12 neighbours at 3.15–3.21 Å and the next at 3.99)\n    -0.97 eV, counted as 10.6 sites/nm² (in place of one Ag, 0.6 Å from site 2, 15 neighbours at 2.98–3.56 Å and the next at 4.13)\n    -0.75 eV, counted as 0.7 sites/nm² (in place of one Ag, with the grains slid, 3 neighbours at 2.96–3.02 Å and the next at 3.27)\n    Sites set aside, since the metal stayed rebuilt in the potential once the solute was gone: 3.\n  Σ9(221) tilt, clean 0.45 J/m² at 0 K:\n    -0.69 eV, counted as 4.0 sites/nm² (in place of one Ag, 0.6 Å from site 3, with like sites only 2.90 Å apart, 13 neighbours at 2.82–3.53 Å and the next at 3.79)\n    -0.63 eV, counted as 4.0 sites/nm² (in place of one Ag, 0.6 Å from site 2, with like sites only 2.90 Å apart, 15 neighbours at 2.81–3.78 Å and the next at 4.11)\n    -0.40 eV, counted as 4.0 sites/nm² (interstitial, with like sites only 2.57 Å apart, 12 neighbours at 3.04–3.50 Å and the next at 3.87)\n    -0.40 eV, counted as 4.0 sites/nm² (in place of one Ag, 0.5 Å from site 5, with like sites only 2.90 Å apart, 13 neighbours at 2.94–3.56 Å and the next at 4.20)\n  Σ5(100) twist, clean 0.47 J/m² at 0 K:\n    -0.87 eV, counted as 4.7 sites/nm² (in place of one Ag, with the grains slid, 12 neighbours at 3.11–3.18 Å and the next at 3.92)\n    -0.84 eV, counted as 4.7 sites/nm² (in place of one Ag, 0.3 Å from site 4, 12 neighbours at 3.11–3.16 Å and the next at 3.93)\n    -0.35 eV, counted as 19.0 sites/nm² (in place of one Ag, 0.6 Å from site 3, with like sites only 2.85 Å apart, 12 neighbours at 2.99–3.51 Å and the next at 3.85)\n    -0.34 eV, counted as 0.6 sites/nm² (interstitial, with the grains slid, 12 neighbours at 2.85–3.45 Å and the next at 3.72)\nTo the three boundaries together, at 550 K and a quarter of a monolayer, the free energy of segregation is -0.80 eV. It would be -0.93 without the vibrations and thermal expansion, which are the learned potential's, on the structures that it relaxed.", "cells": [{"cell": "clean grain", "dft_version": "0.2.0", "k_mesh": [6, 6, 6], "energy_eV": -821225.5032094361, "stress_GPa": [[0.0319, -0.0, 0.0], [-0.0, 0.0319, -0.0], [0.0, -0.0, 0.0319]], "total_site_moment_bohr_magnetons": 0.0, "start_made_by": "the ideal lattice", "start_angstrom": {"symbols": ["Ag", "Ag", "Ag", "Ag", "Ag", "Ag", "Ag", "Ag", "Ag", "Ag", "Ag", "Ag", "Ag", "Ag", "Ag", "Ag", "Ag", "Ag", "Ag", "Ag", "Ag", "Ag", "Ag", "Ag", "Ag", "Ag", "Ag", "Ag", "Ag", "Ag", "Ag", "Ag", "Ag", "Ag", "Ag", "Ag", "Ag", "Ag", "Ag", "Ag", "Ag", "Ag", "Ag", "Ag", "Ag", "Ag", "Ag", "Ag", "Ag", "Ag", "Ag", "Ag", "Ag", "Ag", "Ag", "Ag", "Ag", "Ag", "Ag", "Ag", "Ag", "Ag", "Ag", "Ag", "Ag", "Ag", "Ag", "Ag", "Ag", "Ag", "Ag", "Ag", "Ag", "Ag", "Ag", "Ag", "Ag", "Ag", "Ag", "Ag", "Ag", "Ag", "Ag", "Ag", "Ag", "Ag", "Ag", "Ag", "Ag", "Ag", "Ag", "Ag", "Ag", "Ag", "Ag", "Ag", "Ag", "Ag", "Ag", "Ag", "Ag", "Ag", "Ag", "Ag", "Ag", "Ag", "Ag", "Ag"], "cell": [[12.3144, 0.0, 0.0], [0.0, 12.3144, 0.0], [0.0, 0.0, 12.3144]], "positions": [[0.0, 0.0, 0.0], [0.0, 2.0524, 2.0524], [2.0524, 0.0, 2.0524], [2.0524, 2.0524, 0.0], [0.0, 0.0, 4.1048], [0.0, 2.0524, 6.1572], [2.0524, 0.0, 6.1572], [2.0524, 2.0524, 4.1048], [0.0, 0.0, 8.2096], [0.0, 2.0524, 10.262], [2.0524, 0.0, 10.262], [2.0524, 2.0524, 8.2096], [0.0, 4.1048, 0.0], [0.0, 6.1572, 2.0524], [2.0524, 4.1048, 2.0524], [2.0524, 6.1572, 0.0], [0.0, 4.1048, 4.1048], [0.0, 6.1572, 6.1572], [2.0524, 4.1048, 6.1572], [2.0524, 6.1572, 4.1048], [0.0, 4.1048, 8.2096], [0.0, 6.1572, 10.262], [2.0524, 4.1048, 10.262], [2.0524, 6.1572, 8.2096], [0.0, 8.2096, 0.0], [0.0, 10.262, 2.0524], [2.0524, 8.2096, 2.0524], [2.0524, 10.262, 0.0], [0.0, 8.2096, 4.1048], [0.0, 10.262, 6.1572], [2.0524, 8.2096, 6.1572], [2.0524, 10.262, 4.1048], [0.0, 8.2096, 8.2096], [0.0, 10.262, 10.262], [2.0524, 8.2096, 10.262], [2.0524, 10.262, 8.2096], [4.1048, 0.0, 0.0], [4.1048, 2.0524, 2.0524], [6.1572, 0.0, 2.0524], [6.1572, 2.0524, 0.0], [4.1048, 0.0, 4.1048], [4.1048, 2.0524, 6.1572], [6.1572, 0.0, 6.1572], [6.1572, 2.0524, 4.1048], [4.1048, 0.0, 8.2096], [4.1048, 2.0524, 10.262], [6.1572, 0.0, 10.262], [6.1572, 2.0524, 8.2096], [4.1048, 4.1048, 0.0], [4.1048, 6.1572, 2.0524], [6.1572, 4.1048, 2.0524], [6.1572, 6.1572, 0.0], [4.1048, 4.1048, 4.1048], [4.1048, 6.1572, 6.1572], [6.1572, 4.1048, 6.1572], [6.1572, 6.1572, 4.1048], [4.1048, 4.1048, 8.2096], [4.1048, 6.1572, 10.262], [6.1572, 4.1048, 10.262], [6.1572, 6.1572, 8.2096], [4.1048, 8.2096, 0.0], [4.1048, 10.262, 2.0524], [6.1572, 8.2096, 2.0524], [6.1572, 10.262, 0.0], [4.1048, 8.2096, 4.1048], [4.1048, 10.262, 6.1572], [6.1572, 8.2096, 6.1572], [6.1572, 10.262, 4.1048], [4.1048, 8.2096, 8.2096], [4.1048, 10.262, 10.262], [6.1572, 8.2096, 10.262], [6.1572, 10.262, 8.2096], [8.2096, 0.0, 0.0], [8.2096, 2.0524, 2.0524], [10.262, 0.0, 2.0524], [10.262, 2.0524, 0.0], [8.2096, 0.0, 4.1048], [8.2096, 2.0524, 6.1572], [10.262, 0.0, 6.1572], [10.262, 2.0524, 4.1048], [8.2096, 0.0, 8.2096], [8.2096, 2.0524, 10.262], [10.262, 0.0, 10.262], [10.262, 2.0524, 8.2096], [8.2096, 4.1048, 0.0], [8.2096, 6.1572, 2.0524], [10.262, 4.1048, 2.0524], [10.262, 6.1572, 0.0], [8.2096, 4.1048, 4.1048], [8.2096, 6.1572, 6.1572], [10.262, 4.1048, 6.1572], [10.262, 6.1572, 4.1048], [8.2096, 4.1048, 8.2096], [8.2096, 6.1572, 10.262], [10.262, 4.1048, 10.262], [10.262, 6.1572, 8.2096], [8.2096, 8.2096, 0.0], [8.2096, 10.262, 2.0524], [10.262, 8.2096, 2.0524], [10.262, 10.262, 0.0], [8.2096, 8.2096, 4.1048], [8.2096, 10.262, 6.1572], [10.262, 8.2096, 6.1572], [10.262, 10.262, 4.1048], [8.2096, 8.2096, 8.2096], [8.2096, 10.262, 10.262], [10.262, 8.2096, 10.262], [10.262, 10.262, 8.2096]]}, "relaxed_by_dft_angstrom": {"symbols": ["Ag", "Ag", "Ag", "Ag", "Ag", "Ag", "Ag", "Ag", "Ag", "Ag", "Ag", "Ag", "Ag", "Ag", "Ag", "Ag", "Ag", "Ag", "Ag", "Ag", "Ag", "Ag", "Ag", "Ag", "Ag", "Ag", "Ag", "Ag", "Ag", "Ag", "Ag", "Ag", "Ag", "Ag", "Ag", "Ag", "Ag", "Ag", "Ag", "Ag", "Ag", "Ag", "Ag", "Ag", "Ag", "Ag", "Ag", "Ag", "Ag", "Ag", "Ag", "Ag", "Ag", "Ag", "Ag", "Ag", "Ag", "Ag", "Ag", "Ag", "Ag", "Ag", "Ag", "Ag", "Ag", "Ag", "Ag", "Ag", "Ag", "Ag", "Ag", "Ag", "Ag", "Ag", "Ag", "Ag", "Ag", "Ag", "Ag", "Ag", "Ag", "Ag", "Ag", "Ag", "Ag", "Ag", "Ag", "Ag", "Ag", "Ag", "Ag", "Ag", "Ag", "Ag", "Ag", "Ag", "Ag", "Ag", "Ag", "Ag", "Ag", "Ag", "Ag", "Ag", "Ag", "Ag", "Ag", "Ag"], "cell": [[12.3144, 0.0, 0.0], [0.0, 12.3144, 0.0], [0.0, 0.0, 12.3144]], "positions": [[0.0, 0.0, 0.0], [0.0, 2.0524, 2.0524], [2.0524, 0.0, 2.0524], [2.0524, 2.0524, 0.0], [0.0, 0.0, 4.1048], [0.0, 2.0524, 6.1572], [2.0524, 0.0, 6.1572], [2.0524, 2.0524, 4.1048], [0.0, 0.0, 8.2096], [0.0, 2.0524, 10.262], [2.0524, 0.0, 10.262], [2.0524, 2.0524, 8.2096], [0.0, 4.1048, 0.0], [0.0, 6.1572, 2.0524], [2.0524, 4.1048, 2.0524], [2.0524, 6.1572, 0.0], [0.0, 4.1048, 4.1048], [0.0, 6.1572, 6.1572], [2.0524, 4.1048, 6.1572], [2.0524, 6.1572, 4.1048], [0.0, 4.1048, 8.2096], [0.0, 6.1572, 10.262], [2.0524, 4.1048, 10.262], [2.0524, 6.1572, 8.2096], [0.0, 8.2096, 0.0], [0.0, 10.262, 2.0524], [2.0524, 8.2096, 2.0524], [2.0524, 10.262, 0.0], [0.0, 8.2096, 4.1048], [0.0, 10.262, 6.1572], [2.0524, 8.2096, 6.1572], [2.0524, 10.262, 4.1048], [0.0, 8.2096, 8.2096], [0.0, 10.262, 10.262], [2.0524, 8.2096, 10.262], [2.0524, 10.262, 8.2096], [4.1048, 0.0, 0.0], [4.1048, 2.0524, 2.0524], [6.1572, 0.0, 2.0524], [6.1572, 2.0524, 0.0], [4.1048, 0.0, 4.1048], [4.1048, 2.0524, 6.1572], [6.1572, 0.0, 6.1572], [6.1572, 2.0524, 4.1048], [4.1048, 0.0, 8.2096], [4.1048, 2.0524, 10.262], [6.1572, 0.0, 10.262], [6.1572, 2.0524, 8.2096], [4.1048, 4.1048, 0.0], [4.1048, 6.1572, 2.0524], [6.1572, 4.1048, 2.0524], [6.1572, 6.1572, 0.0], [4.1048, 4.1048, 4.1048], [4.1048, 6.1572, 6.1572], [6.1572, 4.1048, 6.1572], [6.1572, 6.1572, 4.1048], [4.1048, 4.1048, 8.2096], [4.1048, 6.1572, 10.262], [6.1572, 4.1048, 10.262], [6.1572, 6.1572, 8.2096], [4.1048, 8.2096, 0.0], [4.1048, 10.262, 2.0524], [6.1572, 8.2096, 2.0524], [6.1572, 10.262, 0.0], [4.1048, 8.2096, 4.1048], [4.1048, 10.262, 6.1572], [6.1572, 8.2096, 6.1572], [6.1572, 10.262, 4.1048], [4.1048, 8.2096, 8.2096], [4.1048, 10.262, 10.262], [6.1572, 8.2096, 10.262], [6.1572, 10.262, 8.2096], [8.2096, 0.0, 0.0], [8.2096, 2.0524, 2.0524], [10.262, 0.0, 2.0524], [10.262, 2.0524, 0.0], [8.2096, 0.0, 4.1048], [8.2096, 2.0524, 6.1572], [10.262, 0.0, 6.1572], [10.262, 2.0524, 4.1048], [8.2096, 0.0, 8.2096], [8.2096, 2.0524, 10.262], [10.262, 0.0, 10.262], [10.262, 2.0524, 8.2096], [8.2096, 4.1048, 0.0], [8.2096, 6.1572, 2.0524], [10.262, 4.1048, 2.0524], [10.262, 6.1572, 0.0], [8.2096, 4.1048, 4.1048], [8.2096, 6.1572, 6.1572], [10.262, 4.1048, 6.1572], [10.262, 6.1572, 4.1048], [8.2096, 4.1048, 8.2096], [8.2096, 6.1572, 10.262], [10.262, 4.1048, 10.262], [10.262, 6.1572, 8.2096], [8.2096, 8.2096, 0.0], [8.2096, 10.262, 2.0524], [10.262, 8.2096, 2.0524], [10.262, 10.262, 0.0], [8.2096, 8.2096, 4.1048], [8.2096, 10.262, 6.1572], [10.262, 8.2096, 6.1572], [10.262, 10.262, 4.1048], [8.2096, 8.2096, 8.2096], [8.2096, 10.262, 10.262], [10.262, 8.2096, 10.262], [10.262, 10.262, 8.2096]]}}, {"cell": "grain with one K", "site": "in place of one Ag, 12 neighbours at 3.02 Å and the next at 4.08", "energy_from_the_grain_eV": 0.0, "k_mesh": [6, 6, 6], "energy_eV": -815162.6512711265, "stress_GPa": [[-0.7969, -0.0, -0.0], [-0.0, -0.7969, -0.0], [-0.0, -0.0, -0.7969]], "total_site_moment_bohr_magnetons": 0.0, "start_made_by": "relaxation in the learned potential PET-OMat", "start_angstrom": {"symbols": ["K", "Ag", "Ag", "Ag", "Ag", "Ag", "Ag", "Ag", "Ag", "Ag", "Ag", "Ag", "Ag", "Ag", "Ag", "Ag", "Ag", "Ag", "Ag", "Ag", "Ag", "Ag", "Ag", "Ag", "Ag", "Ag", "Ag", "Ag", "Ag", "Ag", "Ag", "Ag", "Ag", "Ag", "Ag", "Ag", "Ag", "Ag", "Ag", "Ag", "Ag", "Ag", "Ag", "Ag", "Ag", "Ag", "Ag", "Ag", "Ag", "Ag", "Ag", "Ag", "Ag", "Ag", "Ag", "Ag", "Ag", "Ag", "Ag", "Ag", "Ag", "Ag", "Ag", "Ag", "Ag", "Ag", "Ag", "Ag", "Ag", "Ag", "Ag", "Ag", "Ag", "Ag", "Ag", "Ag", "Ag", "Ag", "Ag", "Ag", "Ag", "Ag", "Ag", "Ag", "Ag", "Ag", "Ag", "Ag", "Ag", "Ag", "Ag", "Ag", "Ag", "Ag", "Ag", "Ag", "Ag", "Ag", "Ag", "Ag", "Ag", "Ag", "Ag", "Ag", "Ag", "Ag", "Ag", "Ag"], "cell": [[12.3144, 0.0, 0.0], [0.0, 12.3144, 0.0], [0.0, 0.0, 12.3144]], "positions": [[0.001141, 0.002503, 0.005775], [0.001141, 2.149138, 2.15241], [2.147776, 0.002503, 2.15241], [2.147776, 2.149138, 0.005775], [0.001141, 0.002503, 4.084983], [0.001141, 2.049575, 6.162975], [2.048213, 0.002503, 6.162975], [2.065196, 2.066558, 4.130482], [0.001141, 0.002503, 8.240967], [0.001141, 2.149138, 10.173541], [2.147776, 0.002503, 10.173541], [2.065196, 2.066558, 8.195469], [0.001141, 4.081711, 0.005775], [0.001141, 6.159703, 2.052847], [2.065196, 4.127209, 2.06983], [2.048213, 6.159703, 0.005775], [0.001141, 4.147117, 4.150389], [0.001141, 6.159703, 6.162975], [2.063361, 4.111772, 6.162975], [2.063361, 6.159703, 4.115044], [0.001141, 4.147117, 8.175561], [0.001141, 6.159703, 10.273103], [2.065196, 4.127209, 10.25612], [2.063361, 6.159703, 8.210906], [0.001141, 8.237695, 0.005775], [0.001141, 10.170268, 2.15241], [2.065196, 8.192197, 2.06983], [2.147776, 10.170268, 0.005775], [0.001141, 8.172289, 4.150389], [0.001141, 10.269831, 6.162975], [2.063361, 8.207634, 6.162975], [2.065196, 10.252848, 4.130482], [0.001141, 8.172289, 8.175561], [0.001141, 10.170268, 10.173541], [2.065196, 8.192197, 10.25612], [2.065196, 10.252848, 8.195469], [4.080349, 0.002503, 0.005775], [4.125848, 2.066558, 2.06983], [6.158341, 0.002503, 2.052847], [6.158341, 2.049575, 0.005775], [4.145756, 0.002503, 4.150389], [4.11041, 2.064723, 6.162975], [6.158341, 0.002503, 6.162975], [6.158341, 2.064723, 4.115044], [4.145756, 0.002503, 8.175561], [4.125848, 2.066558, 10.25612], [6.158341, 0.002503, 10.273103], [6.158341, 2.064723, 8.210906], [4.145756, 4.147117, 0.005775], [4.11041, 6.159703, 2.067995], [6.158341, 4.111772, 2.067995], [6.158341, 6.159703, 0.005775], [4.110553, 4.111915, 4.115187], [4.110879, 6.159703, 6.162975], [6.158341, 4.11224, 6.162975], [6.158341, 6.159703, 4.115512], [4.110553, 4.111915, 8.210763], [4.11041, 6.159703, 10.257955], [6.158341, 4.111772, 10.257955], [6.158341, 6.159703, 8.210438], [4.145756, 8.172289, 0.005775], [4.125848, 10.252848, 2.06983], [6.158341, 8.207634, 2.067995], [6.158341, 10.269831, 0.005775], [4.110553, 8.207491, 4.115187], [4.11041, 10.254683, 6.162975], [6.158341, 8.207166, 6.162975], [6.158341, 10.254683, 4.115044], [4.110553, 8.207491, 8.210763], [4.125848, 10.252848, 10.25612], [6.158341, 8.207634, 10.257955], [6.158341, 10.254683, 8.210906], [8.236334, 0.002503, 0.005775], [8.190835, 2.066558, 2.06983], [10.168907, 0.002503, 2.15241], [10.168907, 2.149138, 0.005775], [8.170927, 0.002503, 4.150389], [8.206273, 2.064723, 6.162975], [10.26847, 0.002503, 6.162975], [10.251487, 2.066558, 4.130482], [8.170927, 0.002503, 8.175561], [8.190835, 2.066558, 10.25612], [10.168907, 0.002503, 10.173541], [10.251487, 2.066558, 8.195469], [8.170927, 4.147117, 0.005775], [8.206273, 6.159703, 2.067995], [10.251487, 4.127209, 2.06983], [10.26847, 6.159703, 0.005775], [8.20613, 4.111915, 4.115187], [8.205804, 6.159703, 6.162975], [10.253322, 4.111772, 6.162975], [10.253322, 6.159703, 4.115044], [8.20613, 4.111915, 8.210763], [8.206273, 6.159703, 10.257955], [10.251487, 4.127209, 10.25612], [10.253322, 6.159703, 8.210906], [8.170927, 8.172289, 0.005775], [8.190835, 10.252848, 2.06983], [10.251487, 8.192197, 2.06983], [10.168907, 10.170268, 0.005775], [8.20613, 8.207491, 4.115187], [8.206273, 10.254683, 6.162975], [10.253322, 8.207634, 6.162975], [10.251487, 10.252848, 4.130482], [8.20613, 8.207491, 8.210763], [8.190835, 10.252848, 10.25612], [10.251487, 8.192197, 10.25612], [10.251487, 10.252848, 8.195469]]}, "relaxed_by_dft_angstrom": {"symbols": ["K", "Ag", "Ag", "Ag", "Ag", "Ag", "Ag", "Ag", "Ag", "Ag", "Ag", "Ag", "Ag", "Ag", "Ag", "Ag", "Ag", "Ag", "Ag", "Ag", "Ag", "Ag", "Ag", "Ag", "Ag", "Ag", "Ag", "Ag", "Ag", "Ag", "Ag", "Ag", "Ag", "Ag", "Ag", "Ag", "Ag", "Ag", "Ag", "Ag", "Ag", "Ag", "Ag", "Ag", "Ag", "Ag", "Ag", "Ag", "Ag", "Ag", "Ag", "Ag", "Ag", "Ag", "Ag", "Ag", "Ag", "Ag", "Ag", "Ag", "Ag", "Ag", "Ag", "Ag", "Ag", "Ag", "Ag", "Ag", "Ag", "Ag", "Ag", "Ag", "Ag", "Ag", "Ag", "Ag", "Ag", "Ag", "Ag", "Ag", "Ag", "Ag", "Ag", "Ag", "Ag", "Ag", "Ag", "Ag", "Ag", "Ag", "Ag", "Ag", "Ag", "Ag", "Ag", "Ag", "Ag", "Ag", "Ag", "Ag", "Ag", "Ag", "Ag", "Ag", "Ag", "Ag", "Ag", "Ag"], "cell": [[12.3144, 0.0, 0.0], [0.0, 12.3144, 0.0], [0.0, 0.0, 12.3144]], "positions": [[0.001141, 0.002503, 0.005775], [0.001141, 2.139097, 2.142369], [2.137735, 0.002503, 2.142369], [2.137735, 2.139097, 0.005775], [0.001141, 0.002503, 4.083185], [0.001141, 2.048569, 6.162975], [2.047208, 0.002503, 6.162975], [2.064361, 2.065722, 4.128221], [0.001141, 0.002503, 8.242765], [0.001141, 2.139097, 10.183581], [2.137735, 0.002503, 10.183581], [2.064361, 2.065722, 8.197729], [0.001141, 4.079913, 0.005775], [0.001141, 6.159703, 2.051841], [2.064361, 4.124949, 2.068995], [2.047208, 6.159703, 0.005775], [0.001141, 4.142313, 4.145585], [0.001141, 6.159703, 6.162975], [2.0624, 4.111678, 6.162975], [2.0624, 6.159703, 4.11495], [0.001141, 4.142313, 8.180365], [0.001141, 6.159703, 10.274109], [2.064361, 4.124949, 10.256956], [2.0624, 6.159703, 8.211], [0.001141, 8.239493, 0.005775], [0.001141, 10.180309, 2.142369], [2.064361, 8.194457, 2.068995], [2.137735, 10.180309, 0.005775], [0.001141, 8.177093, 4.145585], [0.001141, 10.270837, 6.162975], [2.0624, 8.207728, 6.162975], [2.064361, 10.253684, 4.128221], [0.001141, 8.177093, 8.180365], [0.001141, 10.180309, 10.183581], [2.064361, 8.194457, 10.256956], [2.064361, 10.253684, 8.197729], [4.078552, 0.002503, 0.005775], [4.123587, 2.065722, 2.068995], [6.158341, 0.002503, 2.051841], [6.158341, 2.048569, 0.005775], [4.140951, 0.002503, 4.145585], [4.110317, 2.063762, 6.162975], [6.158341, 0.002503, 6.162975], [6.158341, 2.063762, 4.11495], [4.140951, 0.002503, 8.180365], [4.123587, 2.065722, 10.256956], [6.158341, 0.002503, 10.274109], [6.158341, 2.063762, 8.211], [4.140951, 4.142313, 0.005775], [4.110317, 6.159703, 2.067034], [6.158341, 4.111678, 2.067034], [6.158341, 6.159703, 0.005775], [4.110959, 4.11232, 4.115593], [4.110789, 6.159703, 6.162975], [6.158341, 4.112151, 6.162975], [6.158341, 6.159703, 4.115423], [4.110959, 4.11232, 8.210358], [4.110317, 6.159703, 10.258916], [6.158341, 4.111678, 10.258916], [6.158341, 6.159703, 8.210527], [4.140951, 8.177093, 0.005775], [4.123587, 10.253684, 2.068995], [6.158341, 8.207728, 2.067034], [6.158341, 10.270837, 0.005775], [4.110959, 8.207086, 4.115593], [4.110317, 10.255644, 6.162975], [6.158341, 8.207255, 6.162975], [6.158341, 10.255644, 4.11495], [4.110959, 8.207086, 8.210358], [4.123587, 10.253684, 10.256956], [6.158341, 8.207728, 10.258916], [6.158341, 10.255644, 8.211], [8.238131, 0.002503, 0.005775], [8.193096, 2.065722, 2.068995], [10.178948, 0.002503, 2.142369], [10.178948, 2.139097, 0.005775], [8.175732, 0.002503, 4.145585], [8.206366, 2.063762, 6.162975], [10.269475, 0.002503, 6.162975], [10.252322, 2.065722, 4.128221], [8.175732, 0.002503, 8.180365], [8.193096, 2.065722, 10.256956], [10.178948, 0.002503, 10.183581], [10.252322, 2.065722, 8.197729], [8.175732, 4.142313, 0.005775], [8.206366, 6.159703, 2.067034], [10.252322, 4.124949, 2.068995], [10.269475, 6.159703, 0.005775], [8.205724, 4.11232, 4.115593], [8.205893, 6.159703, 6.162975], [10.254283, 4.111678, 6.162975], [10.254283, 6.159703, 4.11495], [8.205724, 4.11232, 8.210358], [8.206366, 6.159703, 10.258916], [10.252322, 4.124949, 10.256956], [10.254283, 6.159703, 8.211], [8.175732, 8.177093, 0.005775], [8.193096, 10.253684, 2.068995], [10.252322, 8.194457, 2.068995], [10.178948, 10.180309, 0.005775], [8.205724, 8.207086, 4.115593], [8.206366, 10.255644, 6.162975], [10.254283, 8.207728, 6.162975], [10.252322, 10.253684, 4.128221], [8.205724, 8.207086, 8.210358], [8.193096, 10.253684, 10.256956], [10.252322, 8.194457, 10.256956], [10.252322, 10.253684, 8.197729]]}}, {"cell": "clean Σ5(210) tilt boundary", "dft_version": "0.2.0", "k_mesh": [4, 4, 2], "energy_eV": -669141.2362920506, "stress_GPa": [[1.3057, 0.0132, -0.051], [0.0132, 1.2014, -0.0034], [-0.051, -0.0034, -0.1308]], "total_site_moment_bohr_magnetons": 0.0, "start_made_by": "relaxation in the learned potential PET-OMat", "start_angstrom": {"symbols": ["Ag", "Ag", "Ag", "Ag", "Ag", "Ag", "Ag", "Ag", "Ag", "Ag", "Ag", "Ag", "Ag", "Ag", "Ag", "Ag", "Ag", "Ag", "Ag", "Ag", "Ag", "Ag", "Ag", "Ag", "Ag", "Ag", "Ag", "Ag", "Ag", "Ag", "Ag", "Ag", "Ag", "Ag", "Ag", "Ag", "Ag", "Ag", "Ag", "Ag", "Ag", "Ag", "Ag", "Ag", "Ag", "Ag", "Ag", "Ag", "Ag", "Ag", "Ag", "Ag", "Ag", "Ag", "Ag", "Ag", "Ag", "Ag", "Ag", "Ag", "Ag", "Ag", "Ag", "Ag", "Ag", "Ag", "Ag", "Ag", "Ag", "Ag", "Ag", "Ag", "Ag", "Ag", "Ag", "Ag", "Ag", "Ag", "Ag", "Ag", "Ag", "Ag", "Ag", "Ag", "Ag", "Ag", "Ag", "Ag"], "cell": [[8.2096, 0.0, 0.0], [0.0, 9.178612, 0.0], [-2.086607, -0.99435, 21.018016]], "positions": [[4.089024, 8.256293, 16.627989], [6.142003, 0.903099, 17.234686], [4.088238, 2.681106, 18.264628], [4.086568, -0.025591, 19.234458], [6.138613, 1.785437, 20.091038], [6.138216, -0.969937, 21.029287], [2.067226, 1.858345, 0.949521], [4.119271, 3.669373, 1.806101], [4.117601, 0.962676, 2.775931], [2.063837, 2.740683, 3.805873], [2.064415, -0.023205, 4.41257], [4.09485, 1.889257, 15.314004], [6.152598, 3.696164, 14.006377], [2.047159, 0.931087, 13.394127], [4.10083, 2.707846, 12.372194], [4.102263, 0.012988, 11.399989], [2.05052, 1.821891, 10.520279], [4.103576, 3.630794, 9.64057], [4.10501, 0.935936, 8.668365], [6.158681, 2.712695, 7.646432], [2.053241, -0.052382, 7.034182], [4.11099, 1.754525, 5.726555], [6.141424, 3.666987, 16.627989], [-0.015197, 5.492405, 17.234686], [6.140638, 7.270412, 18.264628], [6.138968, 4.563715, 19.234458], [-0.018587, 6.374743, 20.091038], [-0.018984, 3.619369, 21.029287], [4.119626, 6.447651, 0.949521], [6.171671, 8.258678, 1.806101], [6.170001, 5.551982, 2.775931], [4.116237, 7.329989, 3.805873], [4.116815, 4.566101, 4.41257], [6.14725, 6.478562, 15.314004], [-0.004602, 8.28547, 14.006377], [4.099559, 5.520393, 13.394127], [6.15323, 7.297152, 12.372194], [6.154663, 4.602294, 11.399989], [4.10292, 6.411197, 10.520279], [6.155976, 8.2201, 9.64057], [6.15741, 5.525242, 8.668365], [0.001481, 7.302001, 7.646432], [4.105641, 4.536924, 7.034182], [6.16339, 6.343831, 5.726555], [-0.015776, 8.256293, 16.627989], [2.037203, 0.903099, 17.234686], [-0.016562, 2.681106, 18.264628], [-0.018232, -0.025591, 19.234458], [2.033813, 1.785437, 20.091038], [2.033416, -0.969937, 21.029287], [6.172026, 1.858345, 0.949521], [0.014471, 3.669373, 1.806101], [0.012801, 0.962676, 2.775931], [6.168637, 2.740683, 3.805873], [6.169215, -0.023205, 4.41257], [-0.00995, 1.889257, 15.314004], [2.047798, 3.696164, 14.006377], [6.151959, 0.931087, 13.394127], [-0.00397, 2.707846, 12.372194], [-0.002537, 0.012988, 11.399989], [6.15532, 1.821891, 10.520279], [-0.001224, 3.630794, 9.64057], [0.00021, 0.935936, 8.668365], [2.053881, 2.712695, 7.646432], [6.158041, -0.052382, 7.034182], [0.00619, 1.754525, 5.726555], [2.036624, 3.666987, 16.627989], [4.089603, 5.492405, 17.234686], [2.035838, 7.270412, 18.264628], [2.034168, 4.563715, 19.234458], [4.086213, 6.374743, 20.091038], [4.085816, 3.619369, 21.029287], [0.014826, 6.447651, 0.949521], [2.066871, 8.258678, 1.806101], [2.065201, 5.551982, 2.775931], [0.011437, 7.329989, 3.805873], [0.012015, 4.566101, 4.41257], [2.04245, 6.478562, 15.314004], [4.100198, 8.28547, 14.006377], [-0.005241, 5.520393, 13.394127], [2.04843, 7.297152, 12.372194], [2.049863, 4.602294, 11.399989], [-0.00188, 6.411197, 10.520279], [2.051176, 8.2201, 9.64057], [2.05261, 5.525242, 8.668365], [4.106281, 7.302001, 7.646432], [0.000841, 4.536924, 7.034182], [2.05859, 6.343831, 5.726555]]}, "relaxed_by_dft_angstrom": {"symbols": ["Ag", "Ag", "Ag", "Ag", "Ag", "Ag", "Ag", "Ag", "Ag", "Ag", "Ag", "Ag", "Ag", "Ag", "Ag", "Ag", "Ag", "Ag", "Ag", "Ag", "Ag", "Ag", "Ag", "Ag", "Ag", "Ag", "Ag", "Ag", "Ag", "Ag", "Ag", "Ag", "Ag", "Ag", "Ag", "Ag", "Ag", "Ag", "Ag", "Ag", "Ag", "Ag", "Ag", "Ag", "Ag", "Ag", "Ag", "Ag", "Ag", "Ag", "Ag", "Ag", "Ag", "Ag", "Ag", "Ag", "Ag", "Ag", "Ag", "Ag", "Ag", "Ag", "Ag", "Ag", "Ag", "Ag", "Ag", "Ag", "Ag", "Ag", "Ag", "Ag", "Ag", "Ag", "Ag", "Ag", "Ag", "Ag", "Ag", "Ag", "Ag", "Ag", "Ag", "Ag", "Ag", "Ag", "Ag", "Ag"], "cell": [[8.2096, 0.0, 0.0], [0.0, 9.178612, 0.0], [-2.086607, -0.99435, 21.018016]], "positions": [[4.089024, 8.256293, 16.627989], [6.142003, 0.903099, 17.234686], [4.088238, 2.681106, 18.264628], [4.086568, -0.025591, 19.234458], [6.138613, 1.785437, 20.091038], [6.138216, -0.969937, 21.029287], [2.067226, 1.858345, 0.949521], [4.119271, 3.669373, 1.806101], [4.117601, 0.962676, 2.775931], [2.063837, 2.740683, 3.805873], [2.064415, -0.023205, 4.41257], [4.09485, 1.889257, 15.314004], [6.152598, 3.696164, 14.006377], [2.047159, 0.931087, 13.394127], [4.10083, 2.707846, 12.372194], [4.102263, 0.012988, 11.399989], [2.05052, 1.821891, 10.520279], [4.103576, 3.630794, 9.64057], [4.10501, 0.935936, 8.668365], [6.158681, 2.712695, 7.646432], [2.053241, -0.052382, 7.034182], [4.11099, 1.754525, 5.726555], [6.141424, 3.666987, 16.627989], [-0.015197, 5.492405, 17.234686], [6.140638, 7.270412, 18.264628], [6.138968, 4.563715, 19.234458], [-0.018587, 6.374743, 20.091038], [-0.018984, 3.619369, 21.029287], [4.119626, 6.447651, 0.949521], [6.171671, 8.258679, 1.806101], [6.170001, 5.551982, 2.775931], [4.116237, 7.329989, 3.805873], [4.116815, 4.566101, 4.41257], [6.14725, 6.478563, 15.314004], [-0.004602, 8.28547, 14.006377], [4.099559, 5.520393, 13.394127], [6.15323, 7.297152, 12.372194], [6.154663, 4.602294, 11.399989], [4.10292, 6.411197, 10.520279], [6.155976, 8.2201, 9.64057], [6.15741, 5.525242, 8.668365], [0.001481, 7.302001, 7.646432], [4.105641, 4.536924, 7.034182], [6.16339, 6.343831, 5.726555], [-0.015776, 8.256293, 16.627989], [2.037203, 0.903099, 17.234686], [-0.016562, 2.681106, 18.264628], [-0.018232, -0.025591, 19.234458], [2.033813, 1.785437, 20.091038], [2.033416, -0.969937, 21.029287], [6.172026, 1.858345, 0.949521], [0.014471, 3.669373, 1.806101], [0.012801, 0.962676, 2.775931], [6.168637, 2.740683, 3.805873], [6.169215, -0.023205, 4.41257], [-0.00995, 1.889257, 15.314004], [2.047798, 3.696164, 14.006377], [6.151959, 0.931087, 13.394127], [-0.00397, 2.707846, 12.372194], [-0.002537, 0.012988, 11.399989], [6.15532, 1.821891, 10.520279], [-0.001224, 3.630794, 9.64057], [0.00021, 0.935936, 8.668365], [2.053881, 2.712695, 7.646432], [6.158041, -0.052382, 7.034182], [0.00619, 1.754525, 5.726555], [2.036624, 3.666987, 16.627989], [4.089603, 5.492405, 17.234686], [2.035838, 7.270412, 18.264628], [2.034168, 4.563715, 19.234458], [4.086213, 6.374743, 20.091038], [4.085816, 3.619369, 21.029287], [0.014826, 6.447651, 0.949521], [2.066871, 8.258679, 1.806101], [2.065201, 5.551982, 2.775931], [0.011437, 7.329989, 3.805873], [0.012015, 4.566101, 4.41257], [2.04245, 6.478563, 15.314004], [4.100198, 8.28547, 14.006377], [-0.005241, 5.520393, 13.394127], [2.04843, 7.297152, 12.372194], [2.049863, 4.602294, 11.399989], [-0.00188, 6.411197, 10.520279], [2.051176, 8.2201, 9.64057], [2.05261, 5.525242, 8.668365], [4.106281, 7.302001, 7.646432], [0.000841, 4.536924, 7.034182], [2.05859, 6.343831, 5.726555]]}}, {"cell": "Σ5(210) tilt boundary with one K", "site": "interstitial, 13 neighbours at 3.10–3.30 Å and the next at 4.11", "energy_from_the_grain_eV": -0.98, "k_mesh": [4, 4, 2], "energy_eV": -670683.0051276742, "stress_GPa": [[-0.746, 0.0166, -0.0439], [0.0166, -0.5496, 0.006], [-0.0439, 0.006, -2.826]], "total_site_moment_bohr_magnetons": 0.0, "start_made_by": "relaxation in the learned potential PET-OMat", "start_angstrom": {"symbols": ["Ag", "Ag", "Ag", "Ag", "Ag", "Ag", "Ag", "Ag", "Ag", "Ag", "Ag", "Ag", "Ag", "Ag", "Ag", "Ag", "Ag", "Ag", "Ag", "Ag", "Ag", "Ag", "Ag", "Ag", "Ag", "Ag", "Ag", "Ag", "Ag", "Ag", "Ag", "Ag", "Ag", "Ag", "Ag", "Ag", "Ag", "Ag", "Ag", "Ag", "Ag", "Ag", "Ag", "Ag", "Ag", "Ag", "Ag", "Ag", "Ag", "Ag", "Ag", "Ag", "Ag", "Ag", "Ag", "Ag", "Ag", "Ag", "Ag", "Ag", "Ag", "Ag", "Ag", "Ag", "Ag", "Ag", "Ag", "Ag", "Ag", "Ag", "Ag", "Ag", "Ag", "Ag", "Ag", "Ag", "Ag", "Ag", "Ag", "Ag", "Ag", "Ag", "Ag", "Ag", "Ag", "Ag", "Ag", "Ag", "K"], "cell": [[8.2096, 0.0, 0.0], [0.0, 9.178612, 0.0], [-2.086607, -0.99435, 21.018016]], "positions": [[4.186624, 8.249115, 16.686807], [6.158458, 0.909218, 17.411592], [4.136642, 2.632274, 18.399932], [4.189611, -0.113593, 19.384284], [6.154977, 1.742407, 20.229116], [6.15581, -1.033139, 21.153445], [2.072415, 1.843822, 1.061428], [4.133844, 3.673388, 1.920859], [4.129227, 0.975046, 2.814215], [2.079886, 2.766586, 3.894457], [2.086367, -0.007692, 4.414288], [4.356014, 1.893041, 15.317617], [6.166915, 3.68542, 13.990749], [2.063147, 0.764914, 12.730486], [4.15329, 2.64489, 12.255326], [4.213993, -0.085836, 11.250472], [2.063154, 1.811868, 10.247238], [4.117764, 3.581635, 9.568414], [4.138917, 0.901072, 8.561436], [6.173344, 2.685425, 7.544658], [2.065155, -0.087333, 7.005773], [4.136582, 1.72312, 5.699159], [6.158084, 3.66869, 16.663945], [-0.05631, 5.399348, 17.492274], [6.157456, 7.21121, 18.353762], [6.156281, 4.47955, 19.371171], [-0.000946, 6.313883, 20.201181], [0.003246, 3.596439, 21.13683], [4.134967, 6.418513, 0.998732], [6.167332, 8.236933, 1.847611], [6.180194, 5.568366, 2.830237], [4.13278, 7.350288, 3.85845], [4.134915, 4.60264, 4.451564], [6.162099, 6.393764, 15.319753], [-0.074819, 8.255794, 13.943687], [4.168483, 5.413447, 13.149475], [6.165751, 7.220339, 12.284936], [6.169607, 4.50725, 11.287486], [4.110493, 6.334399, 10.417999], [6.168814, 8.1228, 9.525637], [6.174699, 5.469891, 8.602586], [0.027685, 7.266204, 7.599113], [4.112689, 4.516898, 7.029933], [6.181275, 6.332418, 5.726381], [-0.078943, 8.247834, 16.684913], [2.05081, 0.736678, 17.858427], [-0.032423, 2.63382, 18.401492], [-0.088227, -0.113377, 19.38304], [2.051067, 1.787189, 20.327715], [2.048513, -0.977583, 21.107702], [6.199137, 1.841314, 1.062623], [0.031887, 3.66059, 1.878213], [0.034925, 0.967467, 2.826918], [6.185173, 2.769557, 3.87764], [6.181227, -0.001889, 4.392722], [-0.24242, 1.892936, 15.321188], [2.060415, 3.270344, 13.972556], [6.167416, 0.923515, 13.229514], [-0.027584, 2.645477, 12.251812], [-0.086353, -0.087098, 11.251208], [6.170009, 1.771281, 10.378579], [0.011606, 3.584996, 9.557511], [-0.007765, 0.899176, 8.562938], [2.066179, 2.689948, 7.499134], [6.170861, -0.106205, 6.978021], [0.011038, 1.718545, 5.698677], [2.052028, 3.266504, 16.677659], [4.162515, 5.397644, 17.494015], [2.052337, 7.192232, 18.417317], [2.051457, 4.472652, 19.24915], [4.102669, 6.313062, 20.199023], [4.097192, 3.596098, 21.137628], [0.032002, 6.421868, 1.045505], [2.103103, 8.239309, 1.856724], [2.088515, 5.566272, 2.831105], [0.028014, 7.35521, 3.85858], [0.027637, 4.598626, 4.420041], [2.056681, 9.511433, 15.293513], [4.197817, 8.259293, 13.94635], [-0.044532, 5.413125, 13.147752], [2.064548, 7.204356, 12.236444], [2.062661, 4.487981, 11.404233], [0.018383, 6.336683, 10.420814], [2.065624, 8.186568, 9.577127], [2.06172, 5.468603, 8.642872], [4.10639, 7.266718, 7.597992], [0.018488, 4.515657, 7.00599], [2.070861, 6.329161, 5.726969], [2.059571, 6.167026, 15.324901]]}, "relaxed_by_dft_angstrom": {"symbols": ["Ag", "Ag", "Ag", "Ag", "Ag", "Ag", "Ag", "Ag", "Ag", "Ag", "Ag", "Ag", "Ag", "Ag", "Ag", "Ag", "Ag", "Ag", "Ag", "Ag", "Ag", "Ag", "Ag", "Ag", "Ag", "Ag", "Ag", "Ag", "Ag", "Ag", "Ag", "Ag", "Ag", "Ag", "Ag", "Ag", "Ag", "Ag", "Ag", "Ag", "Ag", "Ag", "Ag", "Ag", "Ag", "Ag", "Ag", "Ag", "Ag", "Ag", "Ag", "Ag", "Ag", "Ag", "Ag", "Ag", "Ag", "Ag", "Ag", "Ag", "Ag", "Ag", "Ag", "Ag", "Ag", "Ag", "Ag", "Ag", "Ag", "Ag", "Ag", "Ag", "Ag", "Ag", "Ag", "Ag", "Ag", "Ag", "Ag", "Ag", "Ag", "Ag", "Ag", "Ag", "Ag", "Ag", "Ag", "Ag", "K"], "cell": [[8.2096, 0.0, 0.0], [0.0, 9.178612, 0.0], [-2.086607, -0.99435, 21.018016]], "positions": [[4.194712, 8.224006, 16.684145], [6.156225, 0.900833, 17.38587], [4.136571, 2.630221, 18.389565], [4.186815, -0.108916, 19.375886], [6.154836, 1.744449, 20.217995], [6.15575, -1.028006, 21.151857], [2.072621, 1.844647, 1.058604], [4.133426, 3.669119, 1.917895], [4.12905, 0.977932, 2.819093], [2.080725, 2.775628, 3.906466], [2.084964, -0.002151, 4.415221], [4.338006, 1.888265, 15.312886], [6.169833, 3.681382, 13.9961], [2.064951, 0.772431, 12.746818], [4.155718, 2.645402, 12.264682], [4.211515, -0.081989, 11.260169], [2.063081, 1.811782, 10.255329], [4.116265, 3.582783, 9.572271], [4.138976, 0.902317, 8.563315], [6.17322, 2.689477, 7.549428], [2.065117, -0.087904, 7.002521], [4.140965, 1.734294, 5.700629], [6.155502, 3.6635, 16.659041], [-0.054004, 5.393125, 17.474811], [6.157429, 7.203777, 18.359735], [6.156171, 4.480533, 19.364645], [0.002216, 6.318267, 20.196666], [0.004219, 3.596476, 21.131703], [4.135818, 6.416204, 0.998843], [6.167859, 8.23696, 1.850084], [6.180683, 5.568333, 2.832024], [4.134184, 7.359634, 3.86669], [4.132931, 4.609884, 4.450402], [6.158861, 6.375968, 15.317765], [-0.085852, 8.231122, 13.949291], [4.164002, 5.406708, 13.163433], [6.166968, 7.212826, 12.276706], [6.169439, 4.508281, 11.290314], [4.10785, 6.33931, 10.419805], [6.168989, 8.12848, 9.532046], [6.174426, 5.471345, 8.606318], [0.027394, 7.270771, 7.596488], [4.114024, 4.516441, 7.025708], [6.182402, 6.342226, 5.728169], [-0.087264, 8.226349, 16.681813], [2.050218, 0.742638, 17.841804], [-0.03408, 2.631937, 18.387062], [-0.087125, -0.109491, 19.374379], [2.050739, 1.787372, 20.317356], [2.048282, -0.977814, 21.105308], [6.198738, 1.842891, 1.06047], [0.031692, 3.661184, 1.875036], [0.034717, 0.97314, 2.829984], [6.185447, 2.781711, 3.886634], [6.182227, 0.006496, 4.39767], [-0.222648, 1.888345, 15.324441], [2.060222, 3.288907, 13.974049], [6.16927, 0.916578, 13.2533], [-0.028021, 2.645543, 12.259349], [-0.082733, -0.081294, 11.260812], [6.170165, 1.772105, 10.388196], [0.013037, 3.585261, 9.56235], [-0.00831, 0.899754, 8.563323], [2.066201, 2.69128, 7.49515], [6.17027, -0.103981, 6.978262], [0.008174, 1.731007, 5.697774], [2.054582, 3.28047, 16.669959], [4.157587, 5.391685, 17.479397], [2.05003, 7.191789, 18.404581], [2.049975, 4.475547, 19.244629], [4.098309, 6.318911, 20.195039], [4.095148, 3.596543, 21.132317], [0.030845, 6.423788, 1.038147], [2.103276, 8.238877, 1.854627], [2.088092, 5.570105, 2.831479], [0.027556, 7.364753, 3.86257], [0.029004, 4.604054, 4.422549], [2.05766, 9.461323, 15.293265], [4.209596, 8.233482, 13.952232], [-0.037559, 5.40717, 13.1635], [2.064729, 7.205349, 12.249002], [2.063191, 4.492797, 11.402035], [0.021221, 6.341128, 10.422746], [2.065797, 8.187459, 9.581872], [2.061996, 5.467662, 8.641288], [4.106489, 7.270196, 7.594179], [0.017327, 4.516995, 7.004891], [2.071258, 6.339436, 5.728803], [2.058955, 6.1597, 15.32768]]}}, {"cell": "Σ5(210) tilt boundary with one K", "site": "in place of one Ag, 0.0 Å from site 3, 12 neighbours at 3.15–3.21 Å and the next at 3.99", "energy_from_the_grain_eV": -0.976, "k_mesh": [4, 4, 2], "energy_eV": -663079.3372460126, "stress_GPa": [[0.3494, 0.0153, -0.0434], [0.0153, 0.2917, -0.001], [-0.0434, -0.001, -1.2909]], "total_site_moment_bohr_magnetons": 0.0, "start_made_by": "relaxation in the learned potential PET-OMat", "start_angstrom": {"symbols": ["Ag", "Ag", "Ag", "Ag", "Ag", "Ag", "Ag", "Ag", "Ag", "Ag", "Ag", "Ag", "Ag", "Ag", "Ag", "Ag", "Ag", "Ag", "Ag", "Ag", "Ag", "Ag", "Ag", "Ag", "Ag", "Ag", "Ag", "Ag", "Ag", "Ag", "Ag", "Ag", "Ag", "Ag", "Ag", "Ag", "Ag", "Ag", "Ag", "Ag", "Ag", "Ag", "Ag", "Ag", "Ag", "Ag", "Ag", "Ag", "Ag", "Ag", "Ag", "Ag", "Ag", "Ag", "Ag", "K", "Ag", "Ag", "Ag", "Ag", "Ag", "Ag", "Ag", "Ag", "Ag", "Ag", "Ag", "Ag", "Ag", "Ag", "Ag", "Ag", "Ag", "Ag", "Ag", "Ag", "Ag", "Ag", "Ag", "Ag", "Ag", "Ag", "Ag", "Ag", "Ag", "Ag", "Ag", "Ag"], "cell": [[8.2096, 0.0, 0.0], [0.0, 9.178612, 0.0], [-2.086607, -0.99435, 21.018016]], "positions": [[4.087166, 8.290079, 16.634333], [6.082409, 0.882531, 17.460065], [4.088537, 2.677892, 18.396593], [4.087509, -0.072585, 19.331308], [6.145697, 1.791947, 20.183987], [6.155037, -0.973062, 21.068752], [2.06783, 1.864556, 0.992047], [4.118761, 3.684177, 1.852382], [4.115993, 0.980484, 2.795758], [2.065056, 2.769152, 3.839637], [2.064813, 0.004203, 4.415614], [4.095145, 1.821183, 15.317224], [6.00024, 3.717366, 13.983851], [2.101828, 0.904161, 13.172473], [4.100792, 2.692359, 12.258311], [4.101785, -0.035178, 11.303566], [2.044172, 1.827885, 10.42577], [4.103176, 3.639323, 9.59603], [4.104819, 0.948649, 8.623694], [6.160322, 2.73107, 7.591502], [2.054338, -0.042829, 7.024242], [4.111174, 1.764931, 5.717693], [5.989129, 3.699361, 16.666373], [-0.015884, 5.38737, 17.238146], [6.143382, 7.263405, 18.306554], [6.141624, 4.566502, 19.282336], [-0.018063, 6.37334, 20.114954], [-0.018367, 3.646593, 21.115644], [4.118019, 6.461489, 0.990449], [6.171427, 8.272775, 1.826893], [6.167852, 5.583286, 2.805783], [4.117388, 7.359855, 3.837507], [4.121309, 4.595386, 4.42578], [6.132724, 6.445893, 15.31757], [-0.004428, 8.146142, 13.97579], [4.098752, 5.604174, 13.317091], [6.155149, 7.282743, 12.337379], [6.155605, 4.596963, 11.371027], [4.103021, 6.398007, 10.474993], [6.179879, 8.211436, 9.610222], [6.163206, 5.532649, 8.648219], [0.000194, 7.316864, 7.622758], [4.103403, 4.562382, 7.028046], [6.161144, 6.364148, 5.729417], [-0.015422, 8.124887, 16.659553], [2.094623, 0.882532, 17.463255], [-0.016585, 2.73509, 18.389557], [-0.017054, -0.021109, 19.249486], [2.02842, 1.793179, 20.186161], [2.017616, -0.972429, 21.068707], [6.171701, 1.866174, 1.001808], [0.014719, 3.682408, 1.846624], [0.015192, 0.981267, 2.794883], [6.167791, 2.766366, 3.835473], [6.170064, 0.003563, 4.413589], [-0.009924, 1.87097, 15.324925], [2.198242, 3.716189, 13.985407], [6.098152, 0.903961, 13.17003], [-0.003319, 2.754305, 12.264834], [-0.002691, 0.015917, 11.390006], [6.161818, 1.828377, 10.425659], [-0.001092, 3.646799, 9.573876], [-0.000938, 0.940792, 8.631196], [2.050465, 2.730412, 7.592055], [6.154715, -0.043209, 7.022819], [0.005341, 1.762989, 5.715062], [2.189494, 3.699856, 16.667714], [4.090069, 5.586906, 17.322573], [2.033627, 7.262363, 18.306754], [2.03293, 4.566256, 19.282098], [4.0871, 6.361897, 20.143599], [4.085726, 3.634109, 21.095174], [0.016319, 6.460266, 0.99189], [2.066782, 8.267106, 1.830752], [2.068023, 5.584337, 2.819513], [0.010816, 7.360155, 3.835065], [0.008687, 4.595304, 4.411968], [2.056714, 6.44524, 15.317946], [4.101465, 8.312977, 13.998461], [-0.005414, 5.405256, 13.41317], [2.0475, 7.283248, 12.337396], [2.049033, 4.597501, 11.371238], [-0.00245, 6.400455, 10.514438], [2.026507, 8.211562, 9.610578], [2.045412, 5.533169, 8.648764], [4.105693, 7.316251, 7.636674], [-0.000305, 4.564502, 7.00932], [2.059618, 6.364093, 5.732032]]}, "relaxed_by_dft_angstrom": {"symbols": ["Ag", "Ag", "Ag", "Ag", "Ag", "Ag", "Ag", "Ag", "Ag", "Ag", "Ag", "Ag", "Ag", "Ag", "Ag", "Ag", "Ag", "Ag", "Ag", "Ag", "Ag", "Ag", "Ag", "Ag", "Ag", "Ag", "Ag", "Ag", "Ag", "Ag", "Ag", "Ag", "Ag", "Ag", "Ag", "Ag", "Ag", "Ag", "Ag", "Ag", "Ag", "Ag", "Ag", "Ag", "Ag", "Ag", "Ag", "Ag", "Ag", "Ag", "Ag", "Ag", "Ag", "Ag", "Ag", "K", "Ag", "Ag", "Ag", "Ag", "Ag", "Ag", "Ag", "Ag", "Ag", "Ag", "Ag", "Ag", "Ag", "Ag", "Ag", "Ag", "Ag", "Ag", "Ag", "Ag", "Ag", "Ag", "Ag", "Ag", "Ag", "Ag", "Ag", "Ag", "Ag", "Ag", "Ag", "Ag"], "cell": [[8.2096, 0.0, 0.0], [0.0, 9.178612, 0.0], [-2.086607, -0.99435, 21.018016]], "positions": [[4.086554, 8.277631, 16.631954], [6.083631, 0.871887, 17.44349], [4.088643, 2.671972, 18.390363], [4.087382, -0.0709, 19.324713], [6.146736, 1.793755, 20.178419], [6.155974, -0.971484, 21.064108], [2.068284, 1.86477, 0.99066], [4.118861, 3.686221, 1.850396], [4.116874, 0.983925, 2.79801], [2.066043, 2.777481, 3.844431], [2.06384, 0.011061, 4.417056], [4.092794, 1.804313, 15.32002], [6.001967, 3.702635, 13.989264], [2.101333, 0.898059, 13.185698], [4.100676, 2.691653, 12.259772], [4.101452, -0.033274, 11.306952], [2.044673, 1.830153, 10.427702], [4.102426, 3.643195, 9.597895], [4.103963, 0.950342, 8.625282], [6.159347, 2.736864, 7.588216], [2.054006, -0.039839, 7.021005], [4.111624, 1.780442, 5.717395], [5.995584, 3.682906, 16.664367], [-0.016159, 5.377697, 17.215517], [6.143516, 7.257248, 18.29718], [6.141485, 4.564405, 19.279387], [-0.018141, 6.372786, 20.106303], [-0.018826, 3.647644, 21.111668], [4.119239, 6.463844, 0.990762], [6.171965, 8.276147, 1.824737], [6.168481, 5.588923, 2.810133], [4.118567, 7.370884, 3.846622], [4.120149, 4.603647, 4.426482], [6.134196, 6.435237, 15.318747], [-0.00444, 8.148778, 13.981787], [4.099793, 5.593258, 13.328916], [6.156325, 7.280658, 12.34175], [6.156232, 4.596631, 11.373965], [4.102892, 6.39892, 10.483079], [6.181897, 8.212418, 9.615371], [6.162398, 5.533702, 8.649538], [2.3e-05, 7.319744, 7.619156], [4.104341, 4.568944, 7.024224], [6.159152, 6.378254, 5.728622], [-0.015595, 8.125754, 16.654257], [2.092318, 0.872568, 17.447514], [-0.018207, 2.730716, 18.378177], [-0.017849, -0.01875, 19.243717], [2.025823, 1.796043, 20.179289], [2.016017, -0.971392, 21.064175], [6.170921, 1.868437, 0.996607], [0.015193, 3.685059, 1.844149], [0.014802, 0.987169, 2.796785], [6.168402, 2.777337, 3.841205], [6.17119, 0.010954, 4.416024], [-0.009737, 1.866128, 15.325171], [2.198127, 3.701258, 13.991902], [6.100684, 0.898654, 13.183492], [-0.003104, 2.750363, 12.274007], [-0.002702, 0.02039, 11.393542], [6.160847, 1.831085, 10.428079], [-0.000376, 3.648339, 9.579752], [-0.001064, 0.942973, 8.631425], [2.051043, 2.73702, 7.587402], [6.153755, -0.039378, 7.020569], [0.007102, 1.77596, 5.717061], [2.184228, 3.68306, 16.665941], [4.089429, 5.57032, 17.307635], [2.032036, 7.256296, 18.299693], [2.031896, 4.565433, 19.279568], [4.086792, 6.364157, 20.134046], [4.085642, 3.637389, 21.092292], [0.01519, 6.46263, 0.99175], [2.066634, 8.267058, 1.829579], [2.067558, 5.589367, 2.822677], [0.01115, 7.368425, 3.848283], [0.010153, 4.602063, 4.415062], [2.054366, 6.433874, 15.31885], [4.102978, 8.303128, 14.002459], [-0.003921, 5.39705, 13.430793], [2.046629, 7.28209, 12.343922], [2.047777, 4.596035, 11.375383], [-0.002311, 6.399281, 10.520764], [2.024692, 8.211958, 9.614956], [2.045495, 5.534013, 8.650858], [4.104749, 7.323736, 7.639783], [-0.000593, 4.566951, 7.008553], [2.064334, 6.376762, 5.731582]]}}, {"cell": "Σ5(210) tilt boundary with one K", "site": "in place of one Ag, 0.6 Å from site 2, 15 neighbours at 2.98–3.56 Å and the next at 4.13", "energy_from_the_grain_eV": -0.968, "k_mesh": [4, 4, 2], "energy_eV": -663079.3753087062, "stress_GPa": [[0.3374, 0.0188, -0.0422], [0.0188, 0.0039, 0.241], [-0.0422, 0.241, -0.7146]], "total_site_moment_bohr_magnetons": 0.0, "start_made_by": "relaxation in the learned potential PET-OMat", "start_angstrom": {"symbols": ["Ag", "Ag", "Ag", "Ag", "Ag", "Ag", "Ag", "Ag", "Ag", "K", "Ag", "Ag", "Ag", "Ag", "Ag", "Ag", "Ag", "Ag", "Ag", "Ag", "Ag", "Ag", "Ag", "Ag", "Ag", "Ag", "Ag", "Ag", "Ag", "Ag", "Ag", "Ag", "Ag", "Ag", "Ag", "Ag", "Ag", "Ag", "Ag", "Ag", "Ag", "Ag", "Ag", "Ag", "Ag", "Ag", "Ag", "Ag", "Ag", "Ag", "Ag", "Ag", "Ag", "Ag", "Ag", "Ag", "Ag", "Ag", "Ag", "Ag", "Ag", "Ag", "Ag", "Ag", "Ag", "Ag", "Ag", "Ag", "Ag", "Ag", "Ag", "Ag", "Ag", "Ag", "Ag", "Ag", "Ag", "Ag", "Ag", "Ag", "Ag", "Ag", "Ag", "Ag", "Ag", "Ag", "Ag", "Ag"], "cell": [[8.2096, 0.0, 0.0], [0.0, 9.178612, 0.0], [-2.086607, -0.99435, 21.018016]], "positions": [[4.086026, 8.385016, 16.633083], [6.145019, 1.023891, 17.240551], [4.087138, 2.801583, 18.218632], [4.085764, 0.131917, 19.232655], [6.142936, 1.948745, 20.079652], [6.139145, -0.782178, 20.992569], [2.065211, 2.061177, 0.947993], [4.14251, 3.861598, 1.800455], [4.134462, 1.105132, 2.761902], [2.062383, 3.053083, 4.361899], [2.062066, -0.022207, 4.433918], [4.097613, 1.881094, 15.311967], [6.153527, 3.543546, 13.984365], [2.04779, 0.768197, 13.451519], [4.104799, 2.548029, 12.371277], [4.10155, -0.169133, 11.441997], [2.052173, 1.639746, 10.583391], [4.105735, 3.462018, 9.625995], [4.101024, 0.727784, 8.755913], [6.158203, 2.535843, 7.74765], [2.053275, -0.228173, 7.064895], [4.220326, 1.430397, 5.920632], [6.141376, 3.778275, 16.590324], [-0.016159, 5.612579, 17.209527], [6.137188, 7.407505, 18.245865], [6.158087, 4.706309, 19.176461], [-0.019703, 6.540981, 20.041904], [-0.020188, 3.772232, 21.020426], [4.07815, 6.629173, 0.858719], [6.169804, 8.462908, 1.727285], [6.168443, 5.782108, 2.518215], [4.13779, 7.543616, 3.67288], [4.394944, 4.942041, 4.37999], [6.143347, 6.470207, 15.321933], [-0.00613, 8.121637, 14.022264], [4.098199, 5.359407, 13.431432], [6.153583, 7.115852, 12.400876], [6.15621, 4.434885, 11.384083], [4.096674, 6.222023, 10.544496], [6.157151, 8.012608, 9.699515], [6.158609, 5.338474, 8.651469], [0.0378, 7.097671, 7.714232], [4.102711, 4.308382, 6.956015], [6.164749, 6.458269, 5.858704], [-0.017552, 8.37758, 16.622801], [2.031625, 1.025386, 17.238888], [-0.017596, 2.816216, 18.240662], [-0.01852, 0.131252, 19.211819], [2.028367, 1.948902, 20.079514], [2.030146, -0.782045, 20.992765], [6.170677, 2.057841, 0.951428], [-0.012772, 3.862648, 1.800842], [-0.00678, 1.104956, 2.761455], [6.167507, 2.820917, 3.898563], [6.167735, 0.048534, 4.437231], [-0.011722, 1.884215, 15.313807], [2.049845, 3.537095, 13.985198], [6.1542, 0.771627, 13.440431], [-0.004197, 2.548636, 12.371481], [0.001366, -0.168511, 11.439444], [6.156798, 1.641043, 10.565981], [0.000257, 3.462655, 9.626339], [0.006631, 0.729305, 8.755906], [2.054919, 2.50491, 7.750743], [6.161249, -0.258194, 7.123414], [-0.105941, 1.436162, 5.921969], [2.032985, 3.779621, 16.590319], [4.089019, 5.608808, 17.226546], [2.036088, 7.407202, 18.246793], [2.014616, 4.706413, 19.177003], [4.085886, 6.528579, 20.050755], [4.085155, 3.778578, 20.907747], [0.052864, 6.628742, 0.859244], [2.065338, 8.499244, 1.748145], [2.064607, 5.795751, 2.75562], [-0.011642, 7.543053, 3.672013], [-0.269654, 4.942425, 4.380315], [2.047748, 6.473351, 15.322592], [4.104123, 8.124729, 14.029014], [-0.000809, 5.358319, 13.432865], [2.051401, 7.124164, 12.400342], [2.051764, 4.432718, 11.38692], [0.007397, 6.222099, 10.545976], [2.053032, 8.01875, 9.673471], [2.054118, 5.312324, 8.635218], [4.072633, 7.098699, 7.711589], [0.005364, 4.307861, 6.957307], [2.058657, 6.304468, 5.699856]]}, "relaxed_by_dft_angstrom": {"symbols": ["Ag", "Ag", "Ag", "Ag", "Ag", "Ag", "Ag", "Ag", "Ag", "K", "Ag", "Ag", "Ag", "Ag", "Ag", "Ag", "Ag", "Ag", "Ag", "Ag", "Ag", "Ag", "Ag", "Ag", "Ag", "Ag", "Ag", "Ag", "Ag", "Ag", "Ag", "Ag", "Ag", "Ag", "Ag", "Ag", "Ag", "Ag", "Ag", "Ag", "Ag", "Ag", "Ag", "Ag", "Ag", "Ag", "Ag", "Ag", "Ag", "Ag", "Ag", "Ag", "Ag", "Ag", "Ag", "Ag", "Ag", "Ag", "Ag", "Ag", "Ag", "Ag", "Ag", "Ag", "Ag", "Ag", "Ag", "Ag", "Ag", "Ag", "Ag", "Ag", "Ag", "Ag", "Ag", "Ag", "Ag", "Ag", "Ag", "Ag", "Ag", "Ag", "Ag", "Ag", "Ag", "Ag", "Ag", "Ag"], "cell": [[8.2096, 0.0, 0.0], [0.0, 9.178612, 0.0], [-2.086607, -0.99435, 21.018016]], "positions": [[4.086328, 8.38531, 16.62193], [6.143245, 1.023935, 17.238034], [4.087349, 2.80607, 18.218827], [4.08563, 0.129801, 19.23053], [6.142706, 1.946717, 20.077818], [6.1387, -0.783909, 20.998337], [2.066024, 2.058857, 0.95578], [4.139873, 3.857254, 1.803895], [4.13663, 1.121797, 2.767729], [2.060949, 3.057558, 4.372661], [2.063911, 0.012039, 4.425822], [4.09675, 1.868121, 15.313671], [6.153735, 3.528996, 13.984578], [2.04924, 0.751364, 13.461521], [4.10454, 2.540059, 12.370848], [4.101875, -0.16973, 11.437578], [2.051819, 1.638362, 10.580266], [4.105675, 3.462042, 9.627244], [4.10056, 0.728071, 8.746105], [6.158461, 2.544505, 7.742984], [2.053916, -0.219919, 7.048256], [4.224738, 1.454611, 5.913971], [6.141849, 3.781543, 16.585849], [-0.017045, 5.613635, 17.20766], [6.135589, 7.408536, 18.240788], [6.156219, 4.706035, 19.181741], [-0.020128, 6.542668, 20.046513], [-0.02029, 3.770325, 21.024357], [4.080779, 6.626991, 0.869094], [6.170354, 8.460696, 1.737923], [6.1694, 5.781619, 2.537414], [4.132812, 7.555604, 3.693686], [4.369808, 4.945152, 4.374886], [6.14177, 6.456079, 15.319181], [-0.006342, 8.10604, 14.021536], [4.098751, 5.343084, 13.436799], [6.155077, 7.107692, 12.397703], [6.155943, 4.432275, 11.381056], [4.099162, 6.22225, 10.543426], [6.157566, 8.012825, 9.694292], [6.158059, 5.340631, 8.642983], [0.03884, 7.101585, 7.700563], [4.102879, 4.312336, 6.947311], [6.162296, 6.452521, 5.84437], [-0.017002, 8.382641, 16.616507], [2.0321, 1.025016, 17.23847], [-0.01889, 2.81947, 18.239194], [-0.018659, 0.130921, 19.21599], [2.028221, 1.947395, 20.077263], [2.030771, -0.7832, 20.998059], [6.17059, 2.057148, 0.952906], [-0.009293, 3.858144, 1.805224], [-0.00843, 1.121414, 2.766714], [6.169165, 2.845854, 3.919469], [6.168239, 0.060502, 4.434762], [-0.012162, 1.874644, 15.31454], [2.050158, 3.522192, 13.987508], [6.153931, 0.754501, 13.450382], [-0.004235, 2.539121, 12.370281], [-0.000107, -0.170685, 11.435433], [6.156445, 1.638426, 10.561505], [0.000431, 3.463452, 9.628406], [0.006211, 0.730314, 8.747368], [2.054531, 2.514062, 7.747195], [6.160837, -0.258125, 7.10863], [-0.107819, 1.459244, 5.916476], [2.032588, 3.782048, 16.588489], [4.088766, 5.6073, 17.227079], [2.037291, 7.407636, 18.241709], [2.015851, 4.706586, 19.183556], [4.08599, 6.529539, 20.056492], [4.08485, 3.777579, 20.920591], [0.050858, 6.626823, 0.86807], [2.065568, 8.493268, 1.75428], [2.0638, 5.79019, 2.758719], [-0.003978, 7.556328, 3.693819], [-0.245178, 4.947973, 4.37758], [2.048271, 6.460177, 15.319689], [4.104683, 8.106032, 14.024791], [0.000841, 5.343364, 13.442326], [2.049679, 7.117818, 12.395397], [2.05049, 4.43105, 11.386238], [0.004518, 6.222109, 10.542494], [2.052949, 8.018992, 9.666885], [2.053924, 5.312615, 8.632695], [4.070553, 7.102922, 7.703206], [0.005254, 4.310504, 6.948105], [2.059638, 6.315938, 5.697846]]}}, {"cell": "Σ5(210) tilt boundary with one K", "site": "in place of one Ag, with the grains slid, 3 neighbours at 2.96–3.02 Å and the next at 3.27", "energy_from_the_grain_eV": -0.75, "k_mesh": [4, 4, 2], "energy_eV": -663079.0912473158, "stress_GPa": [[-0.2785, 0.02, -0.0496], [0.02, -0.4397, -0.6065], [-0.0496, -0.6065, -1.4598]], "total_site_moment_bohr_magnetons": 0.0, "start_made_by": "relaxation in the learned potential PET-OMat", "start_angstrom": {"symbols": ["Ag", "Ag", "Ag", "Ag", "Ag", "Ag", "Ag", "Ag", "Ag", "Ag", "Ag", "Ag", "Ag", "Ag", "Ag", "Ag", "Ag", "Ag", "Ag", "Ag", "Ag", "Ag", "Ag", "Ag", "Ag", "Ag", "Ag", "Ag", "Ag", "Ag", "Ag", "Ag", "Ag", "Ag", "Ag", "Ag", "Ag", "Ag", "Ag", "Ag", "Ag", "Ag", "Ag", "Ag", "K", "Ag", "Ag", "Ag", "Ag", "Ag", "Ag", "Ag", "Ag", "Ag", "Ag", "Ag", "Ag", "Ag", "Ag", "Ag", "Ag", "Ag", "Ag", "Ag", "Ag", "Ag", "Ag", "Ag", "Ag", "Ag", "Ag", "Ag", "Ag", "Ag", "Ag", "Ag", "Ag", "Ag", "Ag", "Ag", "Ag", "Ag", "Ag", "Ag", "Ag", "Ag", "Ag", "Ag"], "cell": [[8.2096, 0.0, 0.0], [0.0, 9.178612, 0.0], [-2.086607, -0.99435, 21.018016]], "positions": [[4.087976, 8.509067, 16.618644], [5.858622, 1.305033, 17.559684], [4.090101, 3.159244, 18.651729], [4.088499, 0.239987, 19.42104], [6.207825, 2.144011, 20.216865], [6.17389, -0.628188, 21.100311], [2.067268, 2.166164, 1.057842], [4.094408, 3.965172, 1.868162], [4.121321, 1.247183, 2.831475], [2.070774, 3.006638, 3.994617], [2.061556, 0.248785, 4.433336], [4.097586, 1.663133, 15.150243], [6.195315, 3.115342, 13.932031], [2.061449, 0.35708, 13.184994], [4.099741, 2.238741, 12.293649], [4.100258, -0.485137, 11.310818], [2.058398, 1.360282, 10.444183], [4.098924, 3.184606, 9.538799], [4.098494, 0.517274, 8.612134], [6.165999, 2.349967, 7.658871], [2.036867, -0.418904, 6.978893], [4.132031, 1.567971, 5.788185], [5.65398, 3.855679, 16.505043], [-0.013334, 6.093413, 17.39253], [6.170108, 7.723173, 18.31984], [6.209003, 4.937386, 19.20003], [-0.016558, 6.758558, 20.156387], [-0.017597, 3.986578, 21.062376], [4.100622, 6.764949, 1.015549], [6.173374, 8.560635, 1.822804], [6.175369, 5.881034, 2.85469], [4.089207, 7.591663, 3.942564], [4.130718, 4.830467, 4.421807], [6.075538, 6.435578, 15.424099], [-0.008319, 7.479424, 13.938566], [4.099397, 5.007947, 13.557218], [6.072998, 6.772789, 12.314673], [6.080344, 4.105888, 11.306365], [4.101225, 5.947564, 10.454954], [6.155928, 7.789012, 9.575545], [6.142692, 5.122114, 8.608521], [-0.001044, 6.937552, 7.641503], [4.10269, 4.167785, 6.960816], [6.165564, 6.207963, 5.776536], [-0.012928, 9.891564, 15.703747], [2.320229, 1.306032, 17.55966], [-0.01494, 3.094683, 18.189094], [-0.016465, 0.361862, 19.176438], [1.967386, 2.143564, 20.215798], [1.999902, -0.628243, 21.101419], [6.172335, 2.197295, 1.053212], [0.039347, 3.966256, 1.870227], [0.009073, 1.250301, 2.831093], [6.162838, 2.980175, 3.961156], [6.170538, 0.188468, 4.413163], [-0.009539, 4.189238, 15.529961], [2.000776, 3.116027, 13.932032], [6.136651, 0.356145, 13.180618], [-0.005198, 2.162965, 12.240506], [-0.00318, -0.518511, 11.380787], [6.144716, 1.358707, 10.442997], [0.001344, 3.218867, 9.577963], [0.002856, 0.522203, 8.657197], [2.04483, 2.338164, 7.633694], [6.169492, -0.394661, 6.986136], [-0.013479, 1.581866, 5.783039], [2.534342, 3.854283, 16.504073], [4.09054, 5.919399, 17.480451], [2.008381, 7.72406, 18.321248], [1.969228, 4.936975, 19.201064], [4.0869, 6.670638, 20.190208], [4.086026, 3.99169, 21.214803], [0.034408, 6.765423, 1.012396], [2.065565, 8.542155, 1.867537], [2.061178, 5.827025, 2.828322], [0.040275, 7.582317, 3.955323], [-0.003095, 4.809861, 4.433776], [2.115278, 6.432245, 15.419764], [4.099057, 7.851627, 14.019696], [-0.005625, 4.914365, 12.952561], [2.125415, 6.774446, 12.31633], [2.122008, 4.108259, 11.30915], [-0.003058, 5.972341, 10.399203], [2.049046, 7.787379, 9.576065], [2.063375, 5.118648, 8.608991], [4.106552, 6.938667, 7.636725], [-0.001119, 4.179574, 6.985529], [2.057934, 6.16641, 5.777929]]}, "relaxed_by_dft_angstrom": {"symbols": ["Ag", "Ag", "Ag", "Ag", "Ag", "Ag", "Ag", "Ag", "Ag", "Ag", "Ag", "Ag", "Ag", "Ag", "Ag", "Ag", "Ag", "Ag", "Ag", "Ag", "Ag", "Ag", "Ag", "Ag", "Ag", "Ag", "Ag", "Ag", "Ag", "Ag", "Ag", "Ag", "Ag", "Ag", "Ag", "Ag", "Ag", "Ag", "Ag", "Ag", "Ag", "Ag", "Ag", "Ag", "K", "Ag", "Ag", "Ag", "Ag", "Ag", "Ag", "Ag", "Ag", "Ag", "Ag", "Ag", "Ag", "Ag", "Ag", "Ag", "Ag", "Ag", "Ag", "Ag", "Ag", "Ag", "Ag", "Ag", "Ag", "Ag", "Ag", "Ag", "Ag", "Ag", "Ag", "Ag", "Ag", "Ag", "Ag", "Ag", "Ag", "Ag", "Ag", "Ag", "Ag", "Ag", "Ag", "Ag"], "cell": [[8.2096, 0.0, 0.0], [0.0, 9.178612, 0.0], [-2.086607, -0.99435, 21.018016]], "positions": [[4.087549, 8.505623, 16.622344], [5.880744, 1.293492, 17.545734], [4.089665, 3.132038, 18.639664], [4.088247, 0.237264, 19.404176], [6.208801, 2.138093, 20.211107], [6.172431, -0.630581, 21.09799], [2.06728, 2.1668, 1.051974], [4.095379, 3.967216, 1.868975], [4.12051, 1.25991, 2.828423], [2.070133, 3.024946, 4.012757], [2.060617, 0.260461, 4.428283], [4.096641, 1.648241, 15.151522], [6.19165, 3.104498, 13.93175], [2.058343, 0.355989, 13.195869], [4.099055, 2.237217, 12.286292], [4.099996, -0.483294, 11.314647], [2.052982, 1.360288, 10.44564], [4.100046, 3.187855, 9.544759], [4.099375, 0.512681, 8.612208], [6.16629, 2.346891, 7.661063], [2.040619, -0.422965, 6.968183], [4.128436, 1.582882, 5.787199], [5.648261, 3.847145, 16.494833], [-0.014705, 6.080765, 17.377891], [6.177006, 7.71534, 18.305205], [6.203681, 4.927092, 19.198448], [-0.01647, 6.754781, 20.147938], [-0.017089, 3.986654, 21.062611], [4.103226, 6.767253, 1.011475], [6.172484, 8.564126, 1.823176], [6.174868, 5.895959, 2.847599], [4.092068, 7.609067, 3.95494], [4.132188, 4.846267, 4.420174], [6.075902, 6.441299, 15.435401], [-0.006825, 7.489415, 13.960122], [4.100833, 5.007147, 13.583092], [6.073898, 6.773047, 12.32806], [6.084039, 4.11177, 11.315524], [4.101607, 5.949096, 10.46308], [6.158732, 7.787846, 9.580189], [6.142193, 5.115998, 8.605484], [-0.000492, 6.932832, 7.637646], [4.102442, 4.165613, 6.951996], [6.162178, 6.213917, 5.775511], [-0.013641, 9.88025, 15.706209], [2.297981, 1.293449, 17.546624], [-0.017057, 3.089483, 18.186765], [-0.016852, 0.353387, 19.169158], [1.965902, 2.140128, 20.210817], [2.00043, -0.628495, 21.098514], [6.172239, 2.199268, 1.044067], [0.039132, 3.970462, 1.866125], [0.009533, 1.264993, 2.826841], [6.161748, 2.99957, 3.964768], [6.17056, 0.209209, 4.411345], [-0.009147, 4.153392, 15.536362], [2.004765, 3.107412, 13.932434], [6.140591, 0.355472, 13.190699], [-0.005011, 2.165326, 12.247577], [-0.003173, -0.52069, 11.388691], [6.150563, 1.359747, 10.444434], [0.00156, 3.21832, 9.579859], [0.002811, 0.513664, 8.649419], [2.044965, 2.335491, 7.64013], [6.16708, -0.400445, 6.974803], [-0.009302, 1.594789, 5.782084], [2.540968, 3.844882, 16.49388], [4.091261, 5.905216, 17.480344], [2.000821, 7.715129, 18.307586], [1.973541, 4.927823, 19.197729], [4.087015, 6.674801, 20.183606], [4.085088, 3.989423, 21.203754], [0.031487, 6.768416, 1.00973], [2.066302, 8.543897, 1.861997], [2.060119, 5.844438, 2.828766], [0.03623, 7.598963, 3.977024], [-0.00611, 4.825352, 4.429202], [2.115489, 6.437086, 15.430851], [4.099893, 7.858556, 14.028226], [-0.005168, 4.924197, 12.9719], [2.126132, 6.774142, 12.330624], [2.118757, 4.112059, 11.31575], [-0.003259, 5.970753, 10.404213], [2.046447, 7.786041, 9.582249], [2.064087, 5.114269, 8.60638], [4.107162, 6.936016, 7.646404], [-0.000297, 4.175071, 6.972964], [2.061942, 6.172668, 5.778142]]}}, {"cell": "clean Σ9(221) tilt boundary", "dft_version": "0.2.0", "k_mesh": [4, 4, 2], "energy_eV": -729973.9654584253, "stress_GPa": [[0.9094, 0.0, -0.0], [0.0, -0.1898, 0.0012], [-0.0, 0.0012, -0.1653]], "total_site_moment_bohr_magnetons": 0.0, "start_made_by": "relaxation in the learned potential PET-OMat", "start_angstrom": {"symbols": ["Ag", "Ag", "Ag", "Ag", "Ag", "Ag", "Ag", "Ag", "Ag", "Ag", "Ag", "Ag", "Ag", "Ag", "Ag", "Ag", "Ag", "Ag", "Ag", "Ag", "Ag", "Ag", "Ag", "Ag", "Ag", "Ag", "Ag", "Ag", "Ag", "Ag", "Ag", "Ag", "Ag", "Ag", "Ag", "Ag", "Ag", "Ag", "Ag", "Ag", "Ag", "Ag", "Ag", "Ag", "Ag", "Ag", "Ag", "Ag", "Ag", "Ag", "Ag", "Ag", "Ag", "Ag", "Ag", "Ag", "Ag", "Ag", "Ag", "Ag", "Ag", "Ag", "Ag", "Ag", "Ag", "Ag", "Ag", "Ag", "Ag", "Ag", "Ag", "Ag", "Ag", "Ag", "Ag", "Ag", "Ag", "Ag", "Ag", "Ag", "Ag", "Ag", "Ag", "Ag", "Ag", "Ag", "Ag", "Ag", "Ag", "Ag", "Ag", "Ag", "Ag", "Ag", "Ag", "Ag"], "cell": [[8.707596, 0.0, -0.0], [-0.0, 8.707596, -0.0], [0.0, -0.87076, 22.539511]], "positions": [[0.721107, 5.164327, 16.982692], [2.172373, 0.85327, 18.207372], [0.721107, 3.188183, 18.85959], [2.172373, 5.669962, 19.395938], [0.721107, -0.659623, 20.12996], [2.172373, 1.745143, 20.911504], [0.721107, 4.210205, 21.51801], [2.172373, 6.636723, 22.15543], [0.721107, 1.18628, 0.41057], [2.172373, 3.612797, 1.04799], [0.721107, 6.07786, 1.654497], [2.172373, 8.482626, 2.43604], [0.721107, 2.153041, 3.170062], [2.172373, 4.634819, 3.706411], [0.721107, 6.969732, 4.358628], [2.172373, 2.658675, 5.583309], [2.172373, 7.520952, 16.382705], [0.721107, 1.277627, 15.784224], [2.172373, 3.648886, 15.05628], [0.721107, 6.07953, 14.312937], [2.172373, -0.187838, 13.683051], [0.721107, 2.218915, 13.018023], [2.172373, 4.634779, 12.289835], [0.721107, 7.057175, 11.613167], [2.172373, 0.765828, 10.952833], [0.721107, 3.188224, 10.276165], [2.172373, 5.604088, 9.547977], [0.721107, 8.010841, 8.882949], [2.172373, 1.743473, 8.253064], [0.721107, 4.174116, 7.50972], [2.172373, 6.545376, 6.781776], [0.721107, 0.302051, 6.183296], [3.623639, 5.164327, 16.982692], [5.074905, 0.85327, 18.207372], [3.623639, 3.188183, 18.85959], [5.074905, 5.669962, 19.395938], [3.623639, -0.659623, 20.12996], [5.074905, 1.745143, 20.911504], [3.623639, 4.210205, 21.51801], [5.074905, 6.636723, 22.15543], [3.623639, 1.18628, 0.41057], [5.074905, 3.612797, 1.04799], [3.623639, 6.07786, 1.654497], [5.074905, 8.482626, 2.43604], [3.623639, 2.153041, 3.170062], [5.074905, 4.634819, 3.706411], [3.623639, 6.969732, 4.358628], [5.074905, 2.658675, 5.583309], [5.074905, 7.520952, 16.382705], [3.623639, 1.277627, 15.784224], [5.074905, 3.648886, 15.05628], [3.623639, 6.07953, 14.312937], [5.074905, -0.187838, 13.683051], [3.623639, 2.218915, 13.018023], [5.074905, 4.634779, 12.289835], [3.623639, 7.057175, 11.613167], [5.074905, 0.765828, 10.952833], [3.623639, 3.188224, 10.276165], [5.074905, 5.604088, 9.547977], [3.623639, 8.010841, 8.882949], [5.074905, 1.743473, 8.253064], [3.623639, 4.174116, 7.50972], [5.074905, 6.545376, 6.781776], [3.623639, 0.302051, 6.183296], [6.526171, 5.164327, 16.982692], [7.977437, 0.85327, 18.207372], [6.526171, 3.188183, 18.85959], [7.977437, 5.669962, 19.395938], [6.526171, -0.659623, 20.12996], [7.977437, 1.745143, 20.911504], [6.526171, 4.210205, 21.51801], [7.977437, 6.636723, 22.15543], [6.526171, 1.18628, 0.41057], [7.977437, 3.612797, 1.04799], [6.526171, 6.07786, 1.654497], [7.977437, 8.482626, 2.43604], [6.526171, 2.153041, 3.170062], [7.977437, 4.634819, 3.706411], [6.526171, 6.969732, 4.358628], [7.977437, 2.658675, 5.583309], [7.977437, 7.520952, 16.382705], [6.526171, 1.277627, 15.784224], [7.977437, 3.648886, 15.05628], [6.526171, 6.07953, 14.312937], [7.977437, -0.187838, 13.683051], [6.526171, 2.218915, 13.018023], [7.977437, 4.634779, 12.289835], [6.526171, 7.057175, 11.613167], [7.977437, 0.765828, 10.952833], [6.526171, 3.188224, 10.276165], [7.977437, 5.604088, 9.547977], [6.526171, 8.010841, 8.882949], [7.977437, 1.743473, 8.253064], [6.526171, 4.174116, 7.50972], [7.977437, 6.545376, 6.781776], [6.526171, 0.302051, 6.183296]]}, "relaxed_by_dft_angstrom": {"symbols": ["Ag", "Ag", "Ag", "Ag", "Ag", "Ag", "Ag", "Ag", "Ag", "Ag", "Ag", "Ag", "Ag", "Ag", "Ag", "Ag", "Ag", "Ag", "Ag", "Ag", "Ag", "Ag", "Ag", "Ag", "Ag", "Ag", "Ag", "Ag", "Ag", "Ag", "Ag", "Ag", "Ag", "Ag", "Ag", "Ag", "Ag", "Ag", "Ag", "Ag", "Ag", "Ag", "Ag", "Ag", "Ag", "Ag", "Ag", "Ag", "Ag", "Ag", "Ag", "Ag", "Ag", "Ag", "Ag", "Ag", "Ag", "Ag", "Ag", "Ag", "Ag", "Ag", "Ag", "Ag", "Ag", "Ag", "Ag", "Ag", "Ag", "Ag", "Ag", "Ag", "Ag", "Ag", "Ag", "Ag", "Ag", "Ag", "Ag", "Ag", "Ag", "Ag", "Ag", "Ag", "Ag", "Ag", "Ag", "Ag", "Ag", "Ag", "Ag", "Ag", "Ag", "Ag", "Ag", "Ag"], "cell": [[8.707596, 0.0, 0.0], [0.0, 8.707596, 0.0], [0.0, -0.87076, 22.539511]], "positions": [[0.721107, 5.164327, 16.982692], [2.172373, 0.85327, 18.207372], [0.721107, 3.188183, 18.85959], [2.172373, 5.669962, 19.395938], [0.721107, -0.659623, 20.12996], [2.172373, 1.745143, 20.911504], [0.721107, 4.210205, 21.51801], [2.172373, 6.636723, 22.15543], [0.721107, 1.18628, 0.41057], [2.172373, 3.612797, 1.04799], [0.721107, 6.07786, 1.654497], [2.172373, 8.482626, 2.43604], [0.721107, 2.153041, 3.170062], [2.172373, 4.634819, 3.706411], [0.721107, 6.969732, 4.358628], [2.172373, 2.658675, 5.583309], [2.172373, 7.520952, 16.382705], [0.721107, 1.277627, 15.784224], [2.172373, 3.648886, 15.05628], [0.721107, 6.07953, 14.312937], [2.172373, -0.187838, 13.683051], [0.721107, 2.218915, 13.018023], [2.172373, 4.634779, 12.289835], [0.721107, 7.057175, 11.613167], [2.172373, 0.765828, 10.952833], [0.721107, 3.188224, 10.276165], [2.172373, 5.604088, 9.547977], [0.721107, 8.010841, 8.882949], [2.172373, 1.743473, 8.253064], [0.721107, 4.174116, 7.50972], [2.172373, 6.545376, 6.781776], [0.721107, 0.302051, 6.183296], [3.623639, 5.164327, 16.982692], [5.074905, 0.85327, 18.207372], [3.623639, 3.188183, 18.85959], [5.074905, 5.669962, 19.395938], [3.623639, -0.659623, 20.12996], [5.074905, 1.745143, 20.911504], [3.623639, 4.210205, 21.51801], [5.074905, 6.636723, 22.15543], [3.623639, 1.18628, 0.41057], [5.074905, 3.612797, 1.04799], [3.623639, 6.07786, 1.654497], [5.074905, 8.482626, 2.43604], [3.623639, 2.153041, 3.170062], [5.074905, 4.634819, 3.706411], [3.623639, 6.969732, 4.358628], [5.074905, 2.658675, 5.583309], [5.074905, 7.520952, 16.382705], [3.623639, 1.277627, 15.784224], [5.074905, 3.648886, 15.05628], [3.623639, 6.07953, 14.312937], [5.074905, -0.187838, 13.683051], [3.623639, 2.218915, 13.018023], [5.074905, 4.634779, 12.289835], [3.623639, 7.057175, 11.613167], [5.074905, 0.765828, 10.952833], [3.623639, 3.188224, 10.276165], [5.074905, 5.604088, 9.547977], [3.623639, 8.010841, 8.882949], [5.074905, 1.743473, 8.253064], [3.623639, 4.174116, 7.50972], [5.074905, 6.545376, 6.781776], [3.623639, 0.302051, 6.183296], [6.526171, 5.164327, 16.982692], [7.977437, 0.85327, 18.207372], [6.526171, 3.188183, 18.85959], [7.977437, 5.669962, 19.395938], [6.526171, -0.659623, 20.12996], [7.977437, 1.745143, 20.911504], [6.526171, 4.210205, 21.51801], [7.977437, 6.636723, 22.15543], [6.526171, 1.18628, 0.41057], [7.977437, 3.612797, 1.04799], [6.526171, 6.07786, 1.654497], [7.977437, 8.482626, 2.43604], [6.526171, 2.153041, 3.170062], [7.977437, 4.634819, 3.706411], [6.526171, 6.969732, 4.358628], [7.977437, 2.658675, 5.583309], [7.977437, 7.520952, 16.382705], [6.526171, 1.277627, 15.784224], [7.977437, 3.648886, 15.05628], [6.526171, 6.07953, 14.312937], [7.977437, -0.187838, 13.683051], [6.526171, 2.218915, 13.018023], [7.977437, 4.634779, 12.289835], [6.526171, 7.057175, 11.613167], [7.977437, 0.765828, 10.952833], [6.526171, 3.188224, 10.276165], [7.977437, 5.604088, 9.547977], [6.526171, 8.010841, 8.882949], [7.977437, 1.743473, 8.253064], [6.526171, 4.174116, 7.50972], [7.977437, 6.545376, 6.781776], [6.526171, 0.302051, 6.183296]]}}, {"cell": "Σ9(221) tilt boundary with one K", "site": "in place of one Ag, 0.6 Å from site 3, with like sites only 2.90 Å apart, 13 neighbours at 2.82–3.53 Å and the next at 3.79", "energy_from_the_grain_eV": -0.693, "k_mesh": [4, 4, 2], "energy_eV": -723911.8176174056, "stress_GPa": [[0.2136, -0.0, -0.0], [-0.0, -0.9879, -0.1884], [-0.0, -0.1884, -0.9269]], "total_site_moment_bohr_magnetons": 0.0, "start_made_by": "relaxation in the learned potential PET-OMat", "start_angstrom": {"symbols": ["Ag", "Ag", "Ag", "Ag", "Ag", "Ag", "Ag", "Ag", "Ag", "Ag", "Ag", "Ag", "Ag", "Ag", "Ag", "Ag", "Ag", "Ag", "Ag", "Ag", "Ag", "Ag", "Ag", "Ag", "Ag", "Ag", "Ag", "Ag", "Ag", "Ag", "Ag", "Ag", "Ag", "Ag", "Ag", "Ag", "Ag", "Ag", "Ag", "Ag", "Ag", "Ag", "Ag", "Ag", "Ag", "Ag", "Ag", "Ag", "Ag", "Ag", "Ag", "Ag", "Ag", "Ag", "Ag", "Ag", "Ag", "Ag", "Ag", "Ag", "Ag", "Ag", "Ag", "K", "Ag", "Ag", "Ag", "Ag", "Ag", "Ag", "Ag", "Ag", "Ag", "Ag", "Ag", "Ag", "Ag", "Ag", "Ag", "Ag", "Ag", "Ag", "Ag", "Ag", "Ag", "Ag", "Ag", "Ag", "Ag", "Ag", "Ag", "Ag", "Ag", "Ag", "Ag", "Ag"], "cell": [[8.707596, 0.0, 0.0], [0.0, 8.707596, 0.0], [0.0, -0.87076, 22.539511]], "positions": [[0.72091, 5.154889, 16.986324], [2.170789, 0.83908, 18.20116], [0.720055, 3.174911, 18.855302], [2.169911, 5.659044, 19.374709], [0.719581, -0.672892, 20.121189], [2.172329, 1.704683, 20.874692], [0.708714, 4.200523, 21.490244], [2.168751, 6.616893, 22.121661], [0.722645, 1.150971, 0.443354], [2.156075, 3.582072, 0.923415], [0.701129, 6.088612, 1.612717], [2.204347, 8.417673, 2.44856], [0.728172, 2.047042, 3.261007], [2.07333, 4.547657, 3.490265], [0.751748, 6.942009, 4.39581], [2.087334, 2.975529, 5.641726], [2.171787, 7.51687, 16.391654], [0.720351, 1.285598, 15.805531], [2.175075, 3.652578, 15.06856], [0.722233, 6.094865, 14.340908], [2.173466, -0.164847, 13.708544], [0.724064, 2.228387, 13.045041], [2.175524, 4.658608, 12.326271], [0.722463, 7.097508, 11.661993], [2.175213, 0.787473, 10.962385], [0.717484, 3.2169, 10.349773], [2.178, 5.661519, 9.625964], [0.738414, 8.048082, 8.89453], [2.162801, 1.79181, 8.263856], [0.685729, 4.213497, 7.67068], [2.147395, 6.513401, 6.837235], [0.650573, 0.352589, 6.207573], [3.624583, 5.16799, 16.980279], [5.078377, 0.83908, 18.20116], [3.624583, 3.168433, 18.816485], [5.079255, 5.659044, 19.374709], [3.624583, -0.688396, 20.10215], [5.076837, 1.704683, 20.874692], [3.624583, 4.194546, 21.444784], [5.080416, 6.616893, 22.121661], [3.624583, 1.13382, 0.381005], [5.093091, 3.582072, 0.923415], [3.624583, 6.03975, 1.570939], [5.044819, 8.417673, 2.44856], [3.624583, 2.227216, 3.038603], [5.175836, 4.547657, 3.490265], [3.624583, 6.561669, 4.361721], [5.161832, 2.975529, 5.641726], [5.077379, 7.51687, 16.391654], [3.624583, 1.285502, 15.795315], [5.074091, 3.652578, 15.06856], [3.624583, 6.094625, 14.33184], [5.0757, -0.164847, 13.708544], [3.624583, 2.231778, 13.029165], [5.073642, 4.658608, 12.326271], [3.624583, 7.097732, 11.660294], [5.073954, 0.787473, 10.962385], [3.624583, 3.210677, 10.313295], [5.071166, 5.661519, 9.625964], [3.624583, 8.054733, 8.87701], [5.086365, 1.79181, 8.263856], [3.624583, 4.211981, 7.623613], [5.101771, 6.513401, 6.837235], [3.624583, 0.411868, 5.603339], [6.528256, 5.154889, 16.986324], [7.978381, 0.852499, 18.224117], [6.529111, 3.174911, 18.855302], [7.978381, 5.66547, 19.384142], [6.529586, -0.672892, 20.121189], [7.978381, 1.723577, 20.937746], [6.540452, 4.200523, 21.490244], [7.978381, 6.639935, 22.13599], [6.526521, 1.150971, 0.443354], [7.978381, 3.572064, 1.079695], [6.548037, 6.088612, 1.612717], [7.978381, 8.440046, 2.471588], [6.520995, 2.047042, 3.261007], [7.978381, 4.622716, 3.688769], [6.497419, 6.942009, 4.39581], [7.978381, 2.748873, 5.655447], [7.978381, 7.518123, 16.417147], [6.528815, 1.285598, 15.805531], [7.978381, 3.649514, 15.073407], [6.526933, 6.094865, 14.340908], [7.978381, -0.169917, 13.726769], [6.525102, 2.228387, 13.045041], [7.978381, 4.662198, 12.345042], [6.526704, 7.097508, 11.661993], [7.978381, 0.778223, 10.988624], [6.531682, 3.2169, 10.349773], [7.978381, 5.675049, 9.639432], [6.510752, 8.048082, 8.89453], [7.978381, 1.764283, 8.319651], [6.563438, 4.213497, 7.67068], [7.978381, 6.564539, 6.814119], [6.598593, 0.352589, 6.207573]]}, "relaxed_by_dft_angstrom": {"symbols": ["Ag", "Ag", "Ag", "Ag", "Ag", "Ag", "Ag", "Ag", "Ag", "Ag", "Ag", "Ag", "Ag", "Ag", "Ag", "Ag", "Ag", "Ag", "Ag", "Ag", "Ag", "Ag", "Ag", "Ag", "Ag", "Ag", "Ag", "Ag", "Ag", "Ag", "Ag", "Ag", "Ag", "Ag", "Ag", "Ag", "Ag", "Ag", "Ag", "Ag", "Ag", "Ag", "Ag", "Ag", "Ag", "Ag", "Ag", "Ag", "Ag", "Ag", "Ag", "Ag", "Ag", "Ag", "Ag", "Ag", "Ag", "Ag", "Ag", "Ag", "Ag", "Ag", "Ag", "K", "Ag", "Ag", "Ag", "Ag", "Ag", "Ag", "Ag", "Ag", "Ag", "Ag", "Ag", "Ag", "Ag", "Ag", "Ag", "Ag", "Ag", "Ag", "Ag", "Ag", "Ag", "Ag", "Ag", "Ag", "Ag", "Ag", "Ag", "Ag", "Ag", "Ag", "Ag", "Ag"], "cell": [[8.707596, 0.0, 0.0], [0.0, 8.707596, 0.0], [0.0, -0.87076, 22.539511]], "positions": [[0.719698, 5.1629, 16.98859], [2.169894, 0.842513, 18.206843], [0.720562, 3.178413, 18.842571], [2.169386, 5.665663, 19.376654], [0.7208, -0.678728, 20.115272], [2.170991, 1.709014, 20.875946], [0.710236, 4.195729, 21.488692], [2.170181, 6.615025, 22.128137], [0.722605, 1.148535, 0.437331], [2.156927, 3.578726, 0.939554], [0.704955, 6.081418, 1.617479], [2.204699, 8.421226, 2.451878], [0.728774, 2.035584, 3.266635], [2.07792, 4.548363, 3.515583], [0.75625, 6.947027, 4.393389], [2.097745, 2.948027, 5.639473], [2.172681, 7.521913, 16.405334], [0.720294, 1.291609, 15.810397], [2.173, 3.649814, 15.08212], [0.724015, 6.101612, 14.343683], [2.173032, -0.164497, 13.714039], [0.723916, 2.22999, 13.042147], [2.174399, 4.655151, 12.332246], [0.722409, 7.095457, 11.656302], [2.175637, 0.786534, 10.963404], [0.717659, 3.218545, 10.337442], [2.179811, 5.655207, 9.62435], [0.737943, 8.048455, 8.881828], [2.165614, 1.784979, 8.259126], [0.690427, 4.219299, 7.64698], [2.151279, 6.523382, 6.837873], [0.654495, 0.360303, 6.18965], [3.624583, 5.17, 16.983377], [5.079272, 0.842513, 18.206843], [3.624583, 3.171085, 18.809959], [5.079781, 5.665663, 19.376654], [3.624583, -0.691532, 20.093941], [5.078175, 1.709014, 20.875946], [3.624583, 4.191992, 21.446859], [5.078985, 6.615025, 22.128137], [3.624583, 1.135005, 0.376552], [5.092239, 3.578726, 0.939554], [3.624583, 6.035365, 1.580567], [5.044467, 8.421226, 2.451878], [3.624583, 2.21436, 3.050957], [5.171246, 4.548363, 3.515583], [3.624583, 6.57558, 4.363476], [5.151421, 2.948027, 5.639473], [5.076485, 7.521913, 16.405334], [3.624583, 1.291278, 15.801915], [5.076166, 3.649814, 15.08212], [3.624583, 6.096934, 14.338928], [5.076135, -0.164497, 13.714039], [3.624583, 2.235562, 13.030529], [5.074767, 4.655151, 12.332246], [3.624583, 7.093637, 11.661556], [5.073529, 0.786534, 10.963404], [3.624583, 3.209102, 10.306128], [5.069355, 5.655207, 9.62435], [3.624583, 8.053291, 8.877685], [5.083552, 1.784979, 8.259126], [3.624583, 4.213793, 7.603482], [5.097887, 6.523382, 6.837873], [3.624583, 0.402862, 5.607808], [6.529469, 5.1629, 16.98859], [7.978381, 0.852916, 18.227272], [6.528605, 3.178413, 18.842571], [7.978381, 5.672159, 19.387575], [6.528366, -0.678728, 20.115272], [7.978381, 1.723462, 20.93147], [6.53893, 4.195729, 21.488692], [7.978381, 6.634527, 22.143754], [6.526561, 1.148535, 0.437331], [7.978381, 3.565252, 1.081658], [6.544211, 6.081418, 1.617479], [7.978381, 8.43791, 2.474276], [6.520392, 2.035584, 3.266635], [7.978381, 4.629829, 3.690489], [6.492916, 6.947027, 4.393389], [7.978381, 2.759766, 5.648088], [7.978381, 7.524614, 16.423527], [6.528872, 1.291609, 15.810397], [7.978381, 3.648131, 15.083177], [6.525151, 6.101612, 14.343683], [7.978381, -0.168016, 13.726081], [6.52525, 2.22999, 13.042147], [7.978381, 4.661406, 12.348774], [6.526758, 7.095457, 11.656302], [7.978381, 0.779153, 10.980097], [6.531507, 3.218545, 10.337442], [7.978381, 5.673467, 9.629518], [6.511224, 8.048455, 8.881828], [7.978381, 1.766724, 8.306912], [6.558739, 4.219299, 7.64698], [7.978381, 6.564191, 6.798508], [6.594671, 0.360303, 6.18965]]}}, {"cell": "Σ9(221) tilt boundary with one K", "site": "in place of one Ag, 0.6 Å from site 2, with like sites only 2.90 Å apart, 15 neighbours at 2.81–3.78 Å and the next at 4.11", "energy_from_the_grain_eV": -0.626, "k_mesh": [4, 4, 2], "energy_eV": -723911.7546913075, "stress_GPa": [[0.2038, -0.0, -0.0], [-0.0, -1.0954, 0.2213], [-0.0, 0.2213, -0.8724]], "total_site_moment_bohr_magnetons": 0.0, "start_made_by": "relaxation in the learned potential PET-OMat", "start_angstrom": {"symbols": ["Ag", "Ag", "Ag", "Ag", "Ag", "Ag", "Ag", "Ag", "Ag", "Ag", "Ag", "Ag", "Ag", "Ag", "Ag", "Ag", "Ag", "Ag", "Ag", "Ag", "Ag", "Ag", "Ag", "Ag", "Ag", "Ag", "Ag", "Ag", "Ag", "Ag", "Ag", "Ag", "Ag", "Ag", "Ag", "Ag", "Ag", "Ag", "Ag", "Ag", "Ag", "Ag", "Ag", "Ag", "Ag", "Ag", "Ag", "Ag", "Ag", "Ag", "Ag", "Ag", "Ag", "Ag", "Ag", "Ag", "Ag", "Ag", "Ag", "Ag", "Ag", "Ag", "Ag", "Ag", "Ag", "Ag", "K", "Ag", "Ag", "Ag", "Ag", "Ag", "Ag", "Ag", "Ag", "Ag", "Ag", "Ag", "Ag", "Ag", "Ag", "Ag", "Ag", "Ag", "Ag", "Ag", "Ag", "Ag", "Ag", "Ag", "Ag", "Ag", "Ag", "Ag", "Ag", "Ag"], "cell": [[8.707596, 0.0, 0.0], [0.0, 8.707596, 0.0], [0.0, -0.87076, 22.539511]], "positions": [[0.692825, 5.227355, 17.026541], [2.173317, 0.763499, 18.283803], [0.792124, 3.145863, 18.871905], [2.173317, 5.654957, 19.437431], [0.758508, -0.693809, 20.303745], [2.173317, 1.73353, 20.977002], [0.705133, 4.175007, 21.529843], [2.173317, 6.566038, 22.255967], [0.727419, 1.15324, 0.487124], [2.173317, 3.594607, 1.087976], [0.722823, 6.03243, 1.702259], [2.173317, 8.448345, 2.506903], [0.721188, 2.127577, 3.201082], [2.173317, 4.607334, 3.746706], [0.717972, 6.931125, 4.394264], [2.173317, 2.642181, 5.605731], [2.173317, 7.55925, 16.345022], [0.718275, 1.410351, 15.872739], [2.173317, 3.723724, 15.096391], [0.741824, 6.091116, 14.267116], [2.173317, -0.121045, 13.708887], [0.72342, 2.282008, 13.053353], [2.173317, 4.651864, 12.268833], [0.734051, 7.085948, 11.586758], [2.173317, 0.806005, 10.981178], [0.723592, 3.210157, 10.268499], [2.173317, 5.619335, 9.538735], [0.72506, 8.038711, 8.886313], [2.173317, 1.751784, 8.263962], [0.723764, 4.182828, 7.502352], [2.173317, 6.557664, 6.806627], [0.72174, 0.298464, 6.178975], [3.653809, 5.227355, 17.026541], [4.984628, 0.532771, 18.273028], [3.55451, 3.145863, 18.871905], [5.050362, 5.706686, 19.460188], [3.588127, -0.693809, 20.303745], [5.065546, 1.706533, 20.920254], [3.641501, 4.175007, 21.529843], [5.080694, 6.580267, 22.241474], [3.619215, 1.15324, 0.487124], [5.077524, 3.585067, 1.055436], [3.623811, 6.03243, 1.702259], [5.079172, 8.4498, 2.484128], [3.625446, 2.127577, 3.201082], [5.075947, 4.603362, 3.716612], [3.628662, 6.931125, 4.394264], [5.07638, 2.653576, 5.593623], [4.977796, 7.63261, 16.145731], [3.628359, 1.410351, 15.872739], [5.105776, 3.741719, 15.074707], [3.60481, 6.091116, 14.267116], [5.059255, -0.127821, 13.559526], [3.623214, 2.282008, 13.053353], [5.071565, 4.670297, 12.253611], [3.612583, 7.085948, 11.586758], [5.073994, 0.819775, 10.921191], [3.623042, 3.210157, 10.268499], [5.071717, 5.625713, 9.526559], [3.621574, 8.038711, 8.886313], [5.075924, 1.759716, 8.240609], [3.622871, 4.182828, 7.502352], [5.074852, 6.558773, 6.800722], [3.624894, 0.298464, 6.178975], [6.527115, 5.606756, 16.985923], [8.069602, 0.532771, 18.273028], [6.527115, 3.07788, 18.252242], [8.003868, 5.706686, 19.460188], [6.527115, -0.692274, 20.254255], [7.988684, 1.706533, 20.920254], [6.527115, 4.164197, 21.505514], [7.973536, 6.580267, 22.241474], [6.527115, 1.160449, 0.449893], [7.976706, 3.585067, 1.055436], [6.527115, 6.032617, 1.6961], [7.975058, 8.4498, 2.484128], [6.527115, 2.127768, 3.185392], [7.978283, 4.603362, 3.716612], [6.527115, 6.925961, 4.388705], [7.97785, 2.653576, 5.593623], [8.076434, 7.63261, 16.145731], [6.527115, 1.242716, 15.676982], [7.948454, 3.741719, 15.074707], [6.527115, 6.137231, 14.221277], [7.994975, -0.127821, 13.559526], [6.527115, 2.294502, 12.997224], [7.982665, 4.670297, 12.253611], [6.527115, 7.090571, 11.547381], [7.980236, 0.819775, 10.921191], [6.527115, 3.224072, 10.249525], [7.982513, 5.625713, 9.526559], [6.527115, 8.041432, 8.861825], [7.978306, 1.759716, 8.240609], [6.527115, 4.189138, 7.493769], [7.979378, 6.558773, 6.800722], [6.527115, 0.301654, 6.15908]]}, "relaxed_by_dft_angstrom": {"symbols": ["Ag", "Ag", "Ag", "Ag", "Ag", "Ag", "Ag", "Ag", "Ag", "Ag", "Ag", "Ag", "Ag", "Ag", "Ag", "Ag", "Ag", "Ag", "Ag", "Ag", "Ag", "Ag", "Ag", "Ag", "Ag", "Ag", "Ag", "Ag", "Ag", "Ag", "Ag", "Ag", "Ag", "Ag", "Ag", "Ag", "Ag", "Ag", "Ag", "Ag", "Ag", "Ag", "Ag", "Ag", "Ag", "Ag", "Ag", "Ag", "Ag", "Ag", "Ag", "Ag", "Ag", "Ag", "Ag", "Ag", "Ag", "Ag", "Ag", "Ag", "Ag", "Ag", "Ag", "Ag", "Ag", "Ag", "K", "Ag", "Ag", "Ag", "Ag", "Ag", "Ag", "Ag", "Ag", "Ag", "Ag", "Ag", "Ag", "Ag", "Ag", "Ag", "Ag", "Ag", "Ag", "Ag", "Ag", "Ag", "Ag", "Ag", "Ag", "Ag", "Ag", "Ag", "Ag", "Ag"], "cell": [[8.707596, 0.0, 0.0], [0.0, 8.707596, 0.0], [0.0, -0.87076, 22.539511]], "positions": [[0.689472, 5.212234, 17.027209], [2.173317, 0.756788, 18.284338], [0.788887, 3.139662, 18.861882], [2.173317, 5.664325, 19.424656], [0.754205, -0.697047, 20.286078], [2.173317, 1.731528, 20.970181], [0.705662, 4.175214, 21.520284], [2.173317, 6.565936, 22.251204], [0.726893, 1.152069, 0.478233], [2.173317, 3.591084, 1.085233], [0.722647, 6.029856, 1.699969], [2.173317, 8.451878, 2.512782], [0.720867, 2.117176, 3.202306], [2.173317, 4.601985, 3.74922], [0.718704, 6.922511, 4.389328], [2.173317, 2.641638, 5.603191], [2.173317, 7.54982, 16.358349], [0.71698, 1.417293, 15.882871], [2.173317, 3.722452, 15.098678], [0.738971, 6.097344, 14.275079], [2.173317, -0.116939, 13.717803], [0.723859, 2.283476, 13.048746], [2.173317, 4.656766, 12.274741], [0.732943, 7.090678, 11.590805], [2.173317, 0.80795, 10.975997], [0.723422, 3.213387, 10.260603], [2.173317, 5.618024, 9.539726], [0.724305, 8.037356, 8.8789], [2.173317, 1.749155, 8.256505], [0.723616, 4.18898, 7.487834], [2.173317, 6.557633, 6.80178], [0.721351, 0.297215, 6.156819], [3.657162, 5.212234, 17.027209], [4.9943, 0.56177, 18.274779], [3.557747, 3.139662, 18.861882], [5.054074, 5.705983, 19.463532], [3.592429, -0.697047, 20.286078], [5.068403, 1.714865, 20.917584], [3.640972, 4.175214, 21.520284], [5.081697, 6.584586, 22.244364], [3.619741, 1.152069, 0.478233], [5.078287, 3.584186, 1.06037], [3.623987, 6.029856, 1.699969], [5.077676, 8.45363, 2.49085], [3.625767, 2.117176, 3.202306], [5.075592, 4.599815, 3.724624], [3.62793, 6.922511, 4.389328], [5.076726, 2.651842, 5.593057], [4.981282, 7.628295, 16.176951], [3.629654, 1.417293, 15.882871], [5.106074, 3.736094, 15.080086], [3.607663, 6.097344, 14.275079], [5.059985, -0.125143, 13.579766], [3.622776, 2.283476, 13.048746], [5.07254, 4.671022, 12.260794], [3.613691, 7.090678, 11.590805], [5.073802, 0.818148, 10.92528], [3.623212, 3.213387, 10.260603], [5.070588, 5.624214, 9.529769], [3.622329, 8.037356, 8.8789], [5.074691, 1.755479, 8.236862], [3.623018, 4.18898, 7.487834], [5.074687, 6.559095, 6.796471], [3.625283, 0.297215, 6.156819], [6.527115, 5.587828, 16.991334], [8.05993, 0.56177, 18.274779], [6.527115, 3.08793, 18.264479], [8.000156, 5.705983, 19.463532], [6.527115, -0.691342, 20.241871], [7.985827, 1.714865, 20.917584], [6.527115, 4.168792, 21.504129], [7.972533, 6.584586, 22.244364], [6.527115, 1.162899, 0.445655], [7.975943, 3.584186, 1.06037], [6.527115, 6.030805, 1.699042], [7.976554, 8.45363, 2.49085], [6.527115, 2.115832, 3.189519], [7.978638, 4.599815, 3.724624], [6.527115, 6.924187, 4.385641], [7.977504, 2.651842, 5.593057], [8.072948, 7.628295, 16.176951], [6.527115, 1.249024, 15.695462], [7.948156, 3.736094, 15.080086], [6.527115, 6.141406, 14.233044], [7.994245, -0.125143, 13.579766], [6.527115, 2.293401, 12.997174], [7.98169, 4.671022, 12.260794], [6.527115, 7.093464, 11.55361], [7.980428, 0.818148, 10.92528], [6.527115, 3.224926, 10.241601], [7.983643, 5.624214, 9.529769], [6.527115, 8.040196, 8.857542], [7.979539, 1.755479, 8.236862], [6.527115, 4.195348, 7.482719], [7.979543, 6.559095, 6.796471], [6.527115, 0.300885, 6.145397]]}}, {"cell": "Σ9(221) tilt boundary with one K", "site": "interstitial, with like sites only 2.57 Å apart, 12 neighbours at 3.04–3.50 Å and the next at 3.87", "energy_from_the_grain_eV": -0.4, "k_mesh": [4, 4, 2], "energy_eV": -731515.0413080481, "stress_GPa": [[-0.3453, -0.0214, -0.4294], [-0.0214, -2.6286, -0.3419], [-0.4294, -0.3419, -3.2368]], "total_site_moment_bohr_magnetons": 0.0, "start_made_by": "relaxation in the learned potential PET-OMat", "start_angstrom": {"symbols": ["Ag", "Ag", "Ag", "Ag", "Ag", "Ag", "Ag", "Ag", "Ag", "Ag", "Ag", "Ag", "Ag", "Ag", "Ag", "Ag", "Ag", "Ag", "Ag", "Ag", "Ag", "Ag", "Ag", "Ag", "Ag", "Ag", "Ag", "Ag", "Ag", "Ag", "Ag", "Ag", "Ag", "Ag", "Ag", "Ag", "Ag", "Ag", "Ag", "Ag", "Ag", "Ag", "Ag", "Ag", "Ag", "Ag", "Ag", "Ag", "Ag", "Ag", "Ag", "Ag", "Ag", "Ag", "Ag", "Ag", "Ag", "Ag", "Ag", "Ag", "Ag", "Ag", "Ag", "Ag", "Ag", "Ag", "Ag", "Ag", "Ag", "Ag", "Ag", "Ag", "Ag", "Ag", "Ag", "Ag", "Ag", "Ag", "Ag", "Ag", "Ag", "Ag", "Ag", "Ag", "Ag", "Ag", "Ag", "Ag", "Ag", "Ag", "Ag", "Ag", "Ag", "Ag", "Ag", "Ag", "K"], "cell": [[8.707596, 0.0, 0.0], [0.0, 8.707596, 0.0], [0.0, -0.87076, 22.539511]], "positions": [[0.513385, 5.249063, 17.035594], [2.485157, 0.810726, 18.263471], [2.446273, 3.675616, 19.020802], [2.114496, 6.36902, 19.184756], [0.948615, -0.351338, 20.632259], [2.373867, 1.920914, 21.071186], [0.915766, 4.370038, 21.417105], [2.36682, 6.672546, 22.298709], [0.86867, 1.282067, 0.691737], [2.271735, 3.7258, 1.141451], [0.846187, 6.114544, 1.73854], [2.274431, 8.512496, 2.573625], [0.770965, 2.189472, 3.305374], [2.254499, 4.654866, 3.800597], [0.799007, 6.982996, 4.403285], [2.164865, 2.649181, 5.631091], [1.930031, 7.524526, 16.302761], [0.46382, 1.096432, 15.630232], [1.957144, 3.582491, 15.11212], [0.520272, 5.98485, 14.255564], [1.965063, -0.313285, 13.528031], [0.577832, 2.169371, 12.968981], [2.018616, 4.567676, 12.258686], [0.580733, 6.966798, 11.531263], [2.043069, 0.698864, 10.880194], [0.622526, 3.143572, 10.245356], [2.085984, 5.551289, 9.513339], [0.651863, 7.954489, 8.837569], [2.098319, 1.696254, 8.238139], [0.683108, 4.143742, 7.503638], [2.165408, 6.506027, 6.781094], [0.676664, 0.29214, 6.182977], [3.418549, 5.228655, 16.935388], [5.524656, 0.514089, 18.279238], [4.401571, 2.721578, 17.311252], [5.126581, 6.564142, 18.854194], [3.799106, -0.413488, 20.421645], [5.306039, 1.834616, 21.010993], [3.786898, 4.310217, 21.576524], [5.249073, 6.672956, 22.224866], [3.750423, 1.259391, 0.558268], [5.179078, 3.677577, 1.13973], [3.757632, 6.114104, 1.733567], [5.151514, 8.528518, 2.54433], [3.663982, 2.204845, 3.220309], [5.163458, 4.652301, 3.799008], [3.694532, 6.959148, 4.400538], [5.044299, 2.638597, 5.606207], [4.777057, 7.539848, 16.194657], [3.313437, 1.127848, 15.477114], [4.862669, 3.637532, 14.802094], [3.3958, 6.030336, 14.223015], [4.901271, -0.261388, 13.519516], [3.442329, 2.158206, 12.872025], [4.900376, 4.578779, 12.144606], [3.487008, 6.989461, 11.51453], [4.960521, 0.714558, 10.86288], [3.503377, 3.139701, 10.199373], [4.989054, 5.564095, 9.47899], [3.552068, 7.970014, 8.831817], [5.002702, 1.707507, 8.226182], [3.585454, 4.152531, 7.492439], [5.065122, 6.516121, 6.780449], [3.572475, 0.286994, 6.170053], [6.325899, 5.02173, 16.879493], [8.665304, -0.570968, 18.216876], [5.470871, 3.993817, 19.373426], [7.875763, 5.717756, 19.524288], [6.830237, -0.48722, 20.426965], [8.171592, 1.908931, 21.272955], [6.753725, 4.276461, 21.745524], [8.157424, 6.684665, 22.343407], [6.645793, 1.237736, 0.58238], [8.090909, 3.714846, 1.306491], [6.636251, 6.144391, 1.797229], [8.060874, 8.530992, 2.587574], [6.566498, 2.189575, 3.25272], [8.059753, 4.685325, 3.907631], [6.574442, 6.997243, 4.420796], [7.950718, 2.623945, 5.636165], [7.5348, 7.431438, 16.0112], [6.273, 1.250816, 15.612526], [7.811214, 3.598333, 14.968537], [6.276582, 5.972104, 14.122593], [7.782131, -0.246841, 13.488197], [6.376054, 2.173453, 12.888794], [7.829662, 4.570482, 12.205532], [6.391402, 6.99786, 11.488009], [7.87296, 0.721142, 10.871399], [6.421048, 3.14788, 10.200442], [7.891889, 5.551579, 9.49318], [6.463925, 7.971423, 8.826476], [7.916266, 1.706588, 8.246836], [6.484089, 4.150253, 7.478888], [7.974308, 6.503495, 6.76996], [6.476113, 0.301406, 6.193805], [8.158688, 2.551723, 18.270112]]}, "relaxed_by_dft_angstrom": {"symbols": ["Ag", "Ag", "Ag", "Ag", "Ag", "Ag", "Ag", "Ag", "Ag", "Ag", "Ag", "Ag", "Ag", "Ag", "Ag", "Ag", "Ag", "Ag", "Ag", "Ag", "Ag", "Ag", "Ag", "Ag", "Ag", "Ag", "Ag", "Ag", "Ag", "Ag", "Ag", "Ag", "Ag", "Ag", "Ag", "Ag", "Ag", "Ag", "Ag", "Ag", "Ag", "Ag", "Ag", "Ag", "Ag", "Ag", "Ag", "Ag", "Ag", "Ag", "Ag", "Ag", "Ag", "Ag", "Ag", "Ag", "Ag", "Ag", "Ag", "Ag", "Ag", "Ag", "Ag", "Ag", "Ag", "Ag", "Ag", "Ag", "Ag", "Ag", "Ag", "Ag", "Ag", "Ag", "Ag", "Ag", "Ag", "Ag", "Ag", "Ag", "Ag", "Ag", "Ag", "Ag", "Ag", "Ag", "Ag", "Ag", "Ag", "Ag", "Ag", "Ag", "Ag", "Ag", "Ag", "Ag", "K"], "cell": [[8.707596, 0.0, 0.0], [0.0, 8.707596, 0.0], [0.0, -0.87076, 22.539511]], "positions": [[0.5206, 5.220266, 17.031394], [2.477412, 0.822216, 18.267253], [2.427081, 3.672355, 19.000928], [2.108987, 6.369454, 19.17363], [0.947134, -0.354946, 20.631754], [2.370118, 1.926904, 21.058303], [0.915938, 4.377941, 21.390089], [2.367979, 6.668613, 22.299776], [0.868168, 1.284095, 0.690856], [2.277001, 3.730734, 1.135047], [0.852364, 6.113011, 1.735564], [2.274214, 8.518863, 2.582797], [0.770571, 2.18637, 3.30477], [2.256028, 4.649332, 3.81058], [0.798258, 6.971684, 4.397195], [2.164307, 2.639159, 5.628428], [1.925713, 7.5195, 16.320548], [0.466749, 1.108319, 15.655469], [1.961566, 3.581238, 15.113749], [0.525241, 5.988355, 14.254214], [1.961362, -0.307065, 13.538017], [0.575367, 2.173798, 12.969433], [2.019578, 4.569244, 12.257383], [0.578442, 6.972319, 11.533554], [2.040989, 0.700864, 10.88317], [0.619501, 3.142631, 10.235892], [2.083429, 5.548977, 9.51231], [0.649398, 7.952785, 8.832], [2.094169, 1.689513, 8.232138], [0.680622, 4.144836, 7.487225], [2.164448, 6.499388, 6.774052], [0.673576, 0.285832, 6.165055], [3.426349, 5.225531, 16.939266], [5.535111, 0.510909, 18.290949], [4.407929, 2.713683, 17.322618], [5.110682, 6.552711, 18.875391], [3.792301, -0.411601, 20.418809], [5.306849, 1.83422, 21.005838], [3.789225, 4.316948, 21.562189], [5.24789, 6.674773, 22.231188], [3.748908, 1.26493, 0.554591], [5.183063, 3.684231, 1.133782], [3.761701, 6.11424, 1.734047], [5.151343, 8.535128, 2.554348], [3.662819, 2.199903, 3.219496], [5.162191, 4.648557, 3.807979], [3.69346, 6.950574, 4.3956], [5.042699, 2.631907, 5.602631], [4.785839, 7.538177, 16.213341], [3.312791, 1.123379, 15.490903], [4.868554, 3.640615, 14.817554], [3.399005, 6.035649, 14.22938], [4.903467, -0.256096, 13.532461], [3.443469, 2.162444, 12.879602], [4.901543, 4.579004, 12.153398], [3.487155, 6.992716, 11.518054], [4.959766, 0.716345, 10.866286], [3.503718, 3.139053, 10.192833], [4.986511, 5.559748, 9.48017], [3.549587, 7.967995, 8.827009], [4.998462, 1.699014, 8.218671], [3.583457, 4.154346, 7.476592], [5.06228, 6.511084, 6.774875], [3.569452, 0.281887, 6.150972], [6.339127, 5.021202, 16.89522], [8.648247, -0.522125, 18.220072], [5.47933, 3.983941, 19.370169], [7.883508, 5.741195, 19.504351], [6.829572, -0.491553, 20.433662], [8.172354, 1.910262, 21.262691], [6.763885, 4.284614, 21.726666], [8.158987, 6.684828, 22.351525], [6.646805, 1.241216, 0.58382], [8.097713, 3.71889, 1.297358], [6.638477, 6.14274, 1.792116], [8.05977, 8.538604, 2.603489], [6.565277, 2.190518, 3.249954], [8.060125, 4.67869, 3.909343], [6.573458, 6.984084, 4.415348], [7.948876, 2.617756, 5.629804], [7.550065, 7.420612, 16.024108], [6.284128, 1.25034, 15.630561], [7.815166, 3.596811, 14.983749], [6.28078, 5.976754, 14.132448], [7.784616, -0.237911, 13.501846], [6.37646, 2.178383, 12.896297], [7.82945, 4.570691, 12.209351], [6.388455, 6.999118, 11.494154], [7.86878, 0.720763, 10.873332], [6.419129, 3.147951, 10.193261], [7.88953, 5.55039, 9.491558], [6.461246, 7.968348, 8.819695], [7.910959, 1.699079, 8.237543], [6.481833, 4.152149, 7.46254], [7.972353, 6.497961, 6.762928], [6.474069, 0.295848, 6.172034], [8.147071, 2.564255, 18.291339]]}}, {"cell": "Σ9(221) tilt boundary with one K", "site": "in place of one Ag, 0.5 Å from site 5, with like sites only 2.90 Å apart, 13 neighbours at 2.94–3.56 Å and the next at 4.20", "energy_from_the_grain_eV": -0.4, "k_mesh": [4, 4, 2], "energy_eV": -723911.5137375223, "stress_GPa": [[0.0804, -0.0, -0.0], [-0.0, -0.883, -0.3037], [-0.0, -0.3037, -1.0667]], "total_site_moment_bohr_magnetons": 0.0, "start_made_by": "relaxation in the learned potential PET-OMat", "start_angstrom": {"symbols": ["Ag", "Ag", "Ag", "K", "Ag", "Ag", "Ag", "Ag", "Ag", "Ag", "Ag", "Ag", "Ag", "Ag", "Ag", "Ag", "Ag", "Ag", "Ag", "Ag", "Ag", "Ag", "Ag", "Ag", "Ag", "Ag", "Ag", "Ag", "Ag", "Ag", "Ag", "Ag", "Ag", "Ag", "Ag", "Ag", "Ag", "Ag", "Ag", "Ag", "Ag", "Ag", "Ag", "Ag", "Ag", "Ag", "Ag", "Ag", "Ag", "Ag", "Ag", "Ag", "Ag", "Ag", "Ag", "Ag", "Ag", "Ag", "Ag", "Ag", "Ag", "Ag", "Ag", "Ag", "Ag", "Ag", "Ag", "Ag", "Ag", "Ag", "Ag", "Ag", "Ag", "Ag", "Ag", "Ag", "Ag", "Ag", "Ag", "Ag", "Ag", "Ag", "Ag", "Ag", "Ag", "Ag", "Ag", "Ag", "Ag", "Ag", "Ag", "Ag", "Ag", "Ag", "Ag", "Ag"], "cell": [[8.707596, 0.0, 0.0], [0.0, 8.707596, 0.0], [0.0, -0.87076, 22.539511]], "positions": [[0.645109, 4.975928, 16.824261], [2.173317, 0.790884, 18.226862], [0.696862, 3.157207, 18.862832], [2.173317, 6.072177, 19.174797], [0.64929, -0.399643, 20.364583], [2.173317, 1.901789, 20.957077], [0.714147, 4.295919, 21.557504], [2.173317, 6.754926, 22.301955], [0.721487, 1.297498, 0.511549], [2.173317, 3.711752, 1.097313], [0.71873, 6.139669, 1.706507], [2.173317, 8.565498, 2.545603], [0.718105, 2.226078, 3.203011], [2.173317, 4.680907, 3.765866], [0.715043, 7.000965, 4.381149], [2.173317, 2.662401, 5.59893], [2.173317, 7.460333, 16.260009], [0.719301, 1.214905, 15.788291], [2.173317, 3.549819, 14.96895], [0.71533, 6.021301, 14.255193], [2.173317, -0.226658, 13.627667], [0.721074, 2.145714, 12.967084], [2.173317, 4.582141, 12.254683], [0.71951, 7.015048, 11.590496], [2.173317, 0.719832, 10.913997], [0.721056, 3.152361, 10.256391], [2.173317, 5.574993, 9.537343], [0.722206, 7.977209, 8.865373], [2.173317, 1.724603, 8.249459], [0.720619, 4.162906, 7.511998], [2.173317, 6.527964, 6.775698], [0.722333, 0.308101, 6.19533], [3.701525, 4.975928, 16.824261], [5.079925, 0.796221, 18.225636], [3.649772, 3.157207, 18.862832], [5.14641, 5.693333, 19.357634], [3.697345, -0.399643, 20.364583], [5.11654, 1.89313, 20.971157], [3.632487, 4.295919, 21.557504], [5.063071, 6.690563, 22.195353], [3.625148, 1.297498, 0.511549], [5.088824, 3.695288, 1.104403], [3.627904, 6.139669, 1.706507], [5.077123, 8.542934, 2.478878], [3.628529, 2.226078, 3.203011], [5.080319, 4.675818, 3.764797], [3.631591, 7.000965, 4.381149], [5.078477, 2.65886, 5.598998], [5.056842, 7.437514, 16.412924], [3.627333, 1.214905, 15.788291], [5.10832, 3.527166, 14.946157], [3.631304, 6.021301, 14.255193], [5.073991, -0.246711, 13.688175], [3.62556, 2.145714, 12.967084], [5.080339, 4.582282, 12.257977], [3.627124, 7.015048, 11.590496], [5.072709, 0.709236, 10.925748], [3.625578, 3.152361, 10.256391], [5.077489, 5.575807, 9.541964], [3.624428, 7.977209, 8.865373], [5.075606, 1.72164, 8.252689], [3.626016, 4.162906, 7.511998], [5.077739, 6.527816, 6.778839], [3.624301, 0.308101, 6.19533], [6.527115, 5.070603, 16.920377], [7.974306, 0.796221, 18.225636], [6.527115, 3.164875, 18.843987], [7.90782, 5.693333, 19.357634], [6.527115, -0.616942, 20.195052], [7.93769, 1.89313, 20.971157], [6.527115, 4.318258, 21.538381], [7.99116, 6.690563, 22.195353], [6.527115, 1.248304, 0.445434], [7.965407, 3.695288, 1.104403], [6.527115, 6.142705, 1.694659], [7.977107, 8.542934, 2.478878], [6.527115, 2.202038, 3.192538], [7.973911, 4.675818, 3.764797], [6.527115, 7.010451, 4.37391], [7.975753, 2.65886, 5.598998], [7.997388, 7.437514, 16.412924], [6.527115, 1.183431, 15.793856], [7.945911, 3.527166, 14.946157], [6.527115, 6.027672, 14.293309], [7.98024, -0.246711, 13.688175], [6.527115, 2.119629, 12.950106], [7.973891, 4.582282, 12.257977], [6.527115, 7.017048, 11.607954], [7.981521, 0.709236, 10.925748], [6.527115, 3.148789, 10.257206], [7.976741, 5.575807, 9.541964], [6.527115, 7.976864, 8.872155], [7.978624, 1.72164, 8.252689], [6.527115, 4.16093, 7.515538], [7.976491, 6.527816, 6.778839], [6.527115, 0.306033, 6.200365]]}, "relaxed_by_dft_angstrom": {"symbols": ["Ag", "Ag", "Ag", "K", "Ag", "Ag", "Ag", "Ag", "Ag", "Ag", "Ag", "Ag", "Ag", "Ag", "Ag", "Ag", "Ag", "Ag", "Ag", "Ag", "Ag", "Ag", "Ag", "Ag", "Ag", "Ag", "Ag", "Ag", "Ag", "Ag", "Ag", "Ag", "Ag", "Ag", "Ag", "Ag", "Ag", "Ag", "Ag", "Ag", "Ag", "Ag", "Ag", "Ag", "Ag", "Ag", "Ag", "Ag", "Ag", "Ag", "Ag", "Ag", "Ag", "Ag", "Ag", "Ag", "Ag", "Ag", "Ag", "Ag", "Ag", "Ag", "Ag", "Ag", "Ag", "Ag", "Ag", "Ag", "Ag", "Ag", "Ag", "Ag", "Ag", "Ag", "Ag", "Ag", "Ag", "Ag", "Ag", "Ag", "Ag", "Ag", "Ag", "Ag", "Ag", "Ag", "Ag", "Ag", "Ag", "Ag", "Ag", "Ag", "Ag", "Ag", "Ag", "Ag"], "cell": [[8.707596, 0.0, 0.0], [0.0, 8.707596, 0.0], [0.0, -0.87076, 22.539511]], "positions": [[0.657162, 4.985783, 16.836945], [2.173317, 0.793349, 18.226805], [0.703171, 3.165824, 18.858451], [2.173317, 6.06725, 19.177376], [0.651093, -0.414827, 20.343865], [2.173317, 1.898287, 20.951346], [0.715965, 4.297823, 21.550063], [2.173317, 6.748843, 22.29733], [0.724061, 1.294677, 0.497593], [2.173317, 3.712031, 1.100924], [0.719545, 6.136682, 1.706094], [2.173317, 8.570854, 2.542204], [0.716855, 2.21886, 3.198517], [2.173317, 4.678481, 3.777672], [0.715891, 7.001943, 4.372146], [2.173317, 2.652027, 5.592603], [2.173317, 7.462957, 16.275172], [0.71977, 1.215821, 15.795391], [2.173317, 3.545926, 14.98923], [0.716517, 6.025914, 14.264526], [2.173317, -0.223227, 13.633586], [0.719369, 2.151928, 12.971178], [2.173317, 4.580827, 12.265595], [0.719483, 7.015861, 11.592467], [2.173317, 0.722859, 10.913688], [0.719855, 3.153837, 10.250767], [2.173317, 5.571847, 9.538221], [0.722367, 7.974214, 8.860448], [2.173317, 1.720922, 8.242701], [0.721342, 4.16412, 7.495871], [2.173317, 6.521433, 6.764902], [0.721236, 0.302766, 6.184664], [3.689472, 4.985783, 16.836945], [5.079567, 0.811617, 18.228534], [3.643463, 3.165824, 18.858451], [5.13998, 5.711634, 19.35764], [3.695541, -0.414827, 20.343865], [5.112319, 1.889214, 20.965891], [3.63067, 4.297823, 21.550063], [5.061678, 6.690552, 22.195451], [3.622573, 1.294677, 0.497593], [5.086829, 3.692353, 1.105765], [3.627089, 6.136682, 1.706094], [5.077289, 8.548306, 2.478974], [3.62978, 2.21886, 3.198517], [5.079921, 4.674931, 3.77492], [3.630743, 7.001943, 4.372146], [5.077196, 2.652007, 5.593653], [5.054582, 7.438019, 16.442058], [3.626864, 1.215821, 15.795391], [5.106958, 3.526756, 14.970467], [3.630117, 6.025914, 14.264526], [5.073575, -0.245836, 13.700622], [3.627265, 2.151928, 12.971178], [5.080382, 4.582714, 12.269139], [3.627151, 7.015861, 11.592467], [5.072789, 0.709339, 10.927871], [3.626779, 3.153837, 10.250767], [5.077189, 5.571774, 9.542176], [3.624267, 7.974214, 8.860448], [5.076582, 1.717279, 8.247876], [3.625292, 4.16412, 7.495871], [5.077477, 6.522268, 6.770006], [3.625398, 0.302766, 6.184664], [6.527115, 5.07302, 16.9281], [7.974664, 0.811617, 18.228534], [6.527115, 3.172996, 18.845209], [7.91425, 5.711634, 19.35764], [6.527115, -0.616637, 20.179476], [7.941911, 1.889214, 20.965891], [6.527115, 4.316832, 21.532689], [7.992552, 6.690552, 22.195451], [6.527115, 1.246378, 0.437022], [7.967402, 3.692353, 1.105765], [6.527115, 6.13939, 1.691027], [7.976941, 8.548306, 2.478974], [6.527115, 2.196557, 3.19193], [7.974309, 4.674931, 3.77492], [6.527115, 7.008319, 4.366411], [7.977034, 2.652007, 5.593653], [7.999648, 7.438019, 16.442058], [6.527115, 1.181713, 15.799104], [7.947272, 3.526756, 14.970467], [6.527115, 6.034244, 14.306543], [7.980655, -0.245836, 13.700622], [6.527115, 2.125521, 12.955723], [7.973848, 4.582714, 12.269139], [6.527115, 7.016972, 11.610831], [7.981441, 0.709339, 10.927871], [6.527115, 3.150338, 10.252952], [7.977041, 5.571774, 9.542176], [6.527115, 7.973461, 8.866408], [7.977648, 1.717279, 8.247876], [6.527115, 4.163588, 7.498383], [7.976753, 6.522268, 6.770006], [6.527115, 0.302511, 6.185578]]}}, {"cell": "clean Σ5(100) twist boundary", "dft_version": "0.2.0", "k_mesh": [4, 4, 2], "energy_eV": -760389.0121489483, "stress_GPa": [[1.06, -0.0286, 0.0035], [-0.0286, 1.1029, 0.0017], [0.0035, 0.0017, 0.3469]], "total_site_moment_bohr_magnetons": 0.0, "start_made_by": "relaxation in the learned potential PET-OMat", "start_angstrom": {"symbols": ["Ag", "Ag", "Ag", "Ag", "Ag", "Ag", "Ag", "Ag", "Ag", "Ag", "Ag", "Ag", "Ag", "Ag", "Ag", "Ag", "Ag", "Ag", "Ag", "Ag", "Ag", "Ag", "Ag", "Ag", "Ag", "Ag", "Ag", "Ag", "Ag", "Ag", "Ag", "Ag", "Ag", "Ag", "Ag", "Ag", "Ag", "Ag", "Ag", "Ag", "Ag", "Ag", "Ag", "Ag", "Ag", "Ag", "Ag", "Ag", "Ag", "Ag", "Ag", "Ag", "Ag", "Ag", "Ag", "Ag", "Ag", "Ag", "Ag", "Ag", "Ag", "Ag", "Ag", "Ag", "Ag", "Ag", "Ag", "Ag", "Ag", "Ag", "Ag", "Ag", "Ag", "Ag", "Ag", "Ag", "Ag", "Ag", "Ag", "Ag", "Ag", "Ag", "Ag", "Ag", "Ag", "Ag", "Ag", "Ag", "Ag", "Ag", "Ag", "Ag", "Ag", "Ag", "Ag", "Ag", "Ag", "Ag", "Ag", "Ag"], "cell": [[8.707596, -2.902532, 0.0], [2.902532, 8.707596, 0.0], [2.322026, 1.161013, 21.199068]], "positions": [[11.021211, 4.079211, 16.88076], [5.206446, 4.1582, 17.155065], [5.296016, 6.994522, 17.153913], [2.237293, 1.16633, 17.154943], [11.03289, 1.100667, 17.155405], [12.455213, 5.500447, 19.139728], [6.668747, 5.534104, 19.210138], [9.589259, 2.657854, 19.149111], [3.795747, 2.606174, 19.139265], [3.732892, 5.552141, 19.139755], [-0.008127, 0.016319, 0.010571], [8.709951, 0.014754, 0.010355], [8.705249, 2.922838, 0.026208], [5.210651, 4.075877, 21.194002], [2.883923, 5.822948, 0.010787], [1.460686, 1.498269, 2.080482], [10.183007, 1.446574, 2.080454], [10.120153, 4.392542, 2.080945], [4.32664, 4.340861, 2.071099], [7.247153, 1.464612, 2.010072], [2.894688, 2.919504, 4.33945], [2.883009, 5.898048, 4.064805], [11.678606, 5.832385, 4.065267], [8.619883, 0.004194, 4.066297], [8.709453, 2.840515, 4.065145], [4.288993, 7.327638, 14.664679], [9.570921, -0.274099, 14.938984], [9.044216, 3.734495, 14.664339], [11.366513, 2.102775, 14.664801], [4.868726, 3.152712, 14.665831], [9.279566, 1.719918, 12.680479], [2.859581, 2.92118, 12.670633], [11.018485, 4.080808, 12.609606], [4.670999, 5.236505, 12.680016], [12.765568, 6.440314, 12.679989], [11.311748, 2.048092, 10.610105], [4.931215, 3.218429, 10.609889], [4.352328, 7.274881, 10.625742], [9.563571, -0.276166, 10.594468], [8.984685, 3.780286, 10.610321], [4.636334, 5.278797, 8.539731], [1.150331, 0.558401, 8.540221], [9.2449, 1.762211, 8.540194], [2.897414, 2.917907, 8.610604], [11.056318, 4.077535, 8.549577], [9.626907, -0.328923, 6.555531], [9.047174, 3.846004, 6.554378], [2.549387, 4.89594, 6.555409], [4.871683, 3.26422, 6.555871], [4.344979, 7.272814, 6.281226], [5.216147, 1.176679, 16.88076], [11.01151, 7.060732, 17.155065], [8.198548, 1.189458, 17.153913], [8.042357, 4.068862, 17.154943], [8.130358, 6.905731, 17.155405], [6.650149, 2.597915, 19.139728], [9.571279, -0.27096, 19.210138], [6.686728, 8.462918, 19.149111], [9.600811, 5.508705, 19.139265], [6.635424, -0.252923, 19.139755], [5.796937, 2.918851, 0.010571], [5.807419, 5.819818, 0.010355], [2.900185, 0.020306, 0.026208], [11.015715, 6.978409, 21.194002], [5.786455, 0.017884, 0.010787], [7.26575, 4.400801, 2.080482], [7.280476, 7.251638, 2.080454], [4.315089, 1.49001, 2.080945], [7.229172, -1.464203, 2.071099], [4.344621, 7.269675, 2.010072], [8.699752, 5.822036, 4.33945], [5.785541, 0.092984, 4.064805], [5.873543, 2.929853, 4.065267], [5.717351, 5.809258, 4.066297], [2.904389, -0.062016, 4.065145], [7.191525, 1.522574, 14.664679], [6.668389, 5.530965, 14.938984], [3.239152, 0.831964, 14.664339], [8.463981, 7.907839, 14.664801], [10.673789, 6.055243, 14.665831], [6.377034, 7.524982, 12.680479], [8.664645, 5.823712, 12.670633], [5.213421, 1.178276, 12.609606], [7.573531, -0.568559, 12.680016], [6.960504, 3.537782, 12.679989], [5.506684, -0.85444, 10.610105], [10.736278, 6.120961, 10.609889], [7.25486, 1.469817, 10.625742], [6.661039, 5.528898, 10.594468], [3.179621, 0.877754, 10.610321], [7.538866, -0.526266, 8.539731], [6.955395, 3.460933, 8.540221], [6.342368, 7.567275, 8.540194], [8.702478, 5.820439, 8.610604], [5.251254, 1.175003, 8.549577], [6.724375, 5.476141, 6.555531], [3.24211, 0.943472, 6.554378], [5.451919, -0.909124, 6.555409], [10.676747, 6.166752, 6.555871], [7.247511, 1.46775, 6.281226]]}, "relaxed_by_dft_angstrom": {"symbols": ["Ag", "Ag", "Ag", "Ag", "Ag", "Ag", "Ag", "Ag", "Ag", "Ag", "Ag", "Ag", "Ag", "Ag", "Ag", "Ag", "Ag", "Ag", "Ag", "Ag", "Ag", "Ag", "Ag", "Ag", "Ag", "Ag", "Ag", "Ag", "Ag", "Ag", "Ag", "Ag", "Ag", "Ag", "Ag", "Ag", "Ag", "Ag", "Ag", "Ag", "Ag", "Ag", "Ag", "Ag", "Ag", "Ag", "Ag", "Ag", "Ag", "Ag", "Ag", "Ag", "Ag", "Ag", "Ag", "Ag", "Ag", "Ag", "Ag", "Ag", "Ag", "Ag", "Ag", "Ag", "Ag", "Ag", "Ag", "Ag", "Ag", "Ag", "Ag", "Ag", "Ag", "Ag", "Ag", "Ag", "Ag", "Ag", "Ag", "Ag", "Ag", "Ag", "Ag", "Ag", "Ag", "Ag", "Ag", "Ag", "Ag", "Ag", "Ag", "Ag", "Ag", "Ag", "Ag", "Ag", "Ag", "Ag", "Ag", "Ag"], "cell": [[8.707596, -2.902532, 0.0], [2.902532, 8.707596, 0.0], [2.322026, 1.161013, 21.199068]], "positions": [[11.021211, 4.079211, 16.88076], [5.206446, 4.1582, 17.155065], [5.296016, 6.994522, 17.153913], [2.237293, 1.16633, 17.154943], [11.03289, 1.100667, 17.155405], [12.455213, 5.500447, 19.139728], [6.668747, 5.534104, 19.210138], [9.58926, 2.657854, 19.149111], [3.795747, 2.606173, 19.139265], [3.732892, 5.552141, 19.139755], [-0.008127, 0.016319, 0.010571], [8.709951, 0.014754, 0.010355], [8.705249, 2.922838, 0.026208], [5.210651, 4.075877, 21.194002], [2.883923, 5.822948, 0.010787], [1.460686, 1.498269, 2.080482], [10.183007, 1.446574, 2.080455], [10.120153, 4.392542, 2.080945], [4.32664, 4.340861, 2.071099], [7.247153, 1.464611, 2.010072], [2.894688, 2.919504, 4.33945], [2.883009, 5.898048, 4.064805], [11.678607, 5.832385, 4.065267], [8.619883, 0.004194, 4.066297], [8.709453, 2.840515, 4.065145], [4.288993, 7.327638, 14.664679], [9.570921, -0.274099, 14.938984], [9.044217, 3.734495, 14.664339], [11.366513, 2.102775, 14.664801], [4.868726, 3.152711, 14.665831], [9.279566, 1.719918, 12.680479], [2.859581, 2.92118, 12.670633], [11.018485, 4.080808, 12.609606], [4.670999, 5.236505, 12.680016], [12.765568, 6.440314, 12.679989], [11.311748, 2.048092, 10.610105], [4.931215, 3.218429, 10.609889], [4.352328, 7.274881, 10.625742], [9.563571, -0.276166, 10.594468], [8.984685, 3.780286, 10.610321], [4.636334, 5.278797, 8.539731], [1.150331, 0.558401, 8.540221], [9.2449, 1.762211, 8.540194], [2.897414, 2.917907, 8.610604], [11.056318, 4.077535, 8.549577], [9.626907, -0.328923, 6.555531], [9.047174, 3.846004, 6.554379], [2.549387, 4.89594, 6.555409], [4.871683, 3.26422, 6.555871], [4.344979, 7.272814, 6.281226], [5.216147, 1.176679, 16.88076], [11.01151, 7.060732, 17.155065], [8.198548, 1.189458, 17.153913], [8.042357, 4.068862, 17.154943], [8.130358, 6.905731, 17.155405], [6.650149, 2.597915, 19.139728], [9.571279, -0.27096, 19.210138], [6.686728, 8.462918, 19.149111], [9.600811, 5.508705, 19.139265], [6.635424, -0.252923, 19.139755], [5.796937, 2.918851, 0.010571], [5.807419, 5.819818, 0.010355], [2.900185, 0.020306, 0.026208], [11.015715, 6.978409, 21.194002], [5.786455, 0.017884, 0.010787], [7.26575, 4.400801, 2.080482], [7.280475, 7.251638, 2.080455], [4.315089, 1.49001, 2.080945], [7.229172, -1.464203, 2.071099], [4.344621, 7.269675, 2.010072], [8.699752, 5.822036, 4.33945], [5.785541, 0.092984, 4.064805], [5.873543, 2.929853, 4.065267], [5.717351, 5.809258, 4.066297], [2.904389, -0.062017, 4.065145], [7.191525, 1.522574, 14.664679], [6.668389, 5.530965, 14.938984], [3.239153, 0.831963, 14.664339], [8.463981, 7.907839, 14.664801], [10.67379, 6.055243, 14.665831], [6.377034, 7.524982, 12.680479], [8.664645, 5.823712, 12.670633], [5.213421, 1.178276, 12.609606], [7.573531, -0.568559, 12.680016], [6.960504, 3.537782, 12.679989], [5.506684, -0.85444, 10.610105], [10.736279, 6.120961, 10.609889], [7.25486, 1.469817, 10.625742], [6.661039, 5.528898, 10.594468], [3.179621, 0.877754, 10.610321], [7.538866, -0.526267, 8.539731], [6.955395, 3.460933, 8.540221], [6.342368, 7.567275, 8.540194], [8.702478, 5.820439, 8.610604], [5.251254, 1.175003, 8.549577], [6.724375, 5.476141, 6.555531], [3.24211, 0.943472, 6.554379], [5.451919, -0.909124, 6.555409], [10.676747, 6.166752, 6.555871], [7.247511, 1.46775, 6.281226]]}}, {"cell": "Σ5(100) twist boundary with one K", "site": "in place of one Ag, with the grains slid, 12 neighbours at 3.11–3.18 Å and the next at 3.92", "energy_from_the_grain_eV": -0.869, "k_mesh": [4, 4, 2], "energy_eV": -754327.0266488985, "stress_GPa": [[0.2299, -0.0172, -0.0213], [-0.0172, 0.2668, 0.0139], [-0.0213, 0.0139, -0.5573]], "total_site_moment_bohr_magnetons": 0.0, "start_made_by": "relaxation in the learned potential PET-OMat", "start_angstrom": {"symbols": ["Ag", "Ag", "Ag", "Ag", "Ag", "Ag", "Ag", "Ag", "Ag", "Ag", "Ag", "Ag", "Ag", "Ag", "Ag", "Ag", "Ag", "Ag", "Ag", "Ag", "Ag", "Ag", "Ag", "Ag", "K", "Ag", "Ag", "Ag", "Ag", "Ag", "Ag", "Ag", "Ag", "Ag", "Ag", "Ag", "Ag", "Ag", "Ag", "Ag", "Ag", "Ag", "Ag", "Ag", "Ag", "Ag", "Ag", "Ag", "Ag", "Ag", "Ag", "Ag", "Ag", "Ag", "Ag", "Ag", "Ag", "Ag", "Ag", "Ag", "Ag", "Ag", "Ag", "Ag", "Ag", "Ag", "Ag", "Ag", "Ag", "Ag", "Ag", "Ag", "Ag", "Ag", "Ag", "Ag", "Ag", "Ag", "Ag", "Ag", "Ag", "Ag", "Ag", "Ag", "Ag", "Ag", "Ag", "Ag", "Ag", "Ag", "Ag", "Ag", "Ag", "Ag", "Ag", "Ag", "Ag", "Ag", "Ag", "Ag"], "cell": [[8.707596, -2.902532, 0.0], [2.902532, 8.707596, 0.0], [2.322026, 1.161013, 21.199068]], "positions": [[11.300959, 3.577276, 17.152212], [5.592652, 3.515694, 17.138382], [5.422025, 6.390115, 17.142351], [2.610495, 0.518092, 17.137969], [11.310481, 0.6005, 16.87007], [12.764565, 4.950283, 19.194404], [6.981037, 4.984083, 19.112952], [9.889666, 2.026399, 19.122949], [4.024607, 2.075101, 19.10169], [4.034108, 4.920143, 19.121748], [0.314593, -0.550773, -0.044505], [8.986697, -0.578744, -0.016282], [8.982761, 2.334109, -0.014576], [5.508844, 3.48027, 21.155376], [3.202677, 5.233442, -0.03509], [1.749887, 0.841031, 2.061729], [10.441685, 0.855613, 1.968117], [10.475754, 3.793317, 1.956925], [4.63426, 3.785977, 1.986241], [7.49659, 0.885867, 1.965772], [3.025548, 2.445303, 4.075143], [3.456499, 5.222203, 4.112758], [11.772321, 5.084915, 4.081785], [8.968492, -0.844595, 4.115964], [8.985232, 2.342003, 4.351029], [4.055276, 7.855016, 14.943178], [9.340745, 0.260216, 14.66319], [8.759636, 4.432754, 14.669607], [10.962106, 2.578956, 14.672007], [4.577264, 3.853662, 14.668065], [8.958481, 2.349665, 12.683082], [2.601397, 3.511834, 12.622441], [10.768781, 4.661343, 12.696757], [4.348415, 5.864785, 12.702171], [12.472839, 6.949591, 12.702145], [11.022338, 2.644775, 10.628278], [4.646936, 3.799656, 10.6617], [4.055353, 7.847842, 10.638422], [9.278511, 0.311955, 10.629094], [8.705572, 4.369654, 10.628528], [4.384787, 5.806418, 8.611294], [0.85198, 1.151221, 8.613374], [8.997766, 2.342143, 8.588998], [2.647853, 3.500529, 8.594791], [10.74218, 4.710125, 8.586221], [9.331088, 0.257181, 6.653994], [8.662033, 4.429193, 6.662463], [2.372017, 5.583117, 6.655165], [4.637725, 3.79661, 6.347543], [4.124263, 7.826051, 6.575269], [5.494095, 0.682079, 17.13519], [11.391576, 6.407158, 17.145047], [8.328566, 0.581955, 17.136666], [8.425986, 3.419109, 17.143884], [8.407894, 6.402692, 16.865176], [6.959481, 2.044523, 19.175236], [9.879546, -0.823031, 19.113713], [6.986709, 7.837254, 19.102981], [9.830811, 4.972286, 19.123078], [6.931216, -0.887371, 19.102968], [6.077659, 2.344159, -0.035842], [6.076792, 5.270866, -0.025336], [3.176114, -0.565258, -0.029626], [11.306469, 6.422933, 21.163651], [6.061729, -0.580539, -0.04253], [7.535852, 3.825746, 1.966584], [7.514999, 6.740857, 2.060936], [4.587435, 0.870721, 2.050732], [7.532927, -2.020385, 1.988085], [4.675072, 6.713704, 2.062522], [8.994323, 5.525216, 4.122842], [6.189468, -0.411193, 4.070567], [5.798524, 2.350413, 4.122383], [6.230524, 5.13185, 4.073168], [3.182312, -0.563078, 4.335459], [6.962964, 2.053589, 14.938972], [6.436945, 6.058783, 14.667834], [2.952934, 1.53145, 14.665882], [8.063011, 8.381998, 14.662836], [10.385731, 6.75872, 14.67028], [6.05257, 8.150189, 12.694407], [8.415368, 6.405725, 12.627633], [4.968165, 1.765534, 12.700332], [7.258281, 0.066748, 12.695185], [6.674466, 4.04419, 12.697246], [5.223067, -0.249278, 10.656864], [10.45402, 6.702377, 10.661406], [6.963484, 2.053542, 10.611561], [6.384452, 6.109284, 10.656822], [2.889714, 1.471153, 10.65616], [7.246761, -0.021575, 8.584941], [6.631593, 4.09611, 8.586897], [6.095878, 8.146111, 8.639756], [8.431414, 6.443387, 8.624403], [4.892125, 1.783999, 8.615486], [6.420941, 6.177769, 6.570912], [2.867856, 1.412159, 6.576654], [5.162225, -0.23435, 6.575208], [10.44379, 6.696992, 6.347794], [6.906463, 2.0129, 6.661467]]}, "relaxed_by_dft_angstrom": {"symbols": ["Ag", "Ag", "Ag", "Ag", "Ag", "Ag", "Ag", "Ag", "Ag", "Ag", "Ag", "Ag", "Ag", "Ag", "Ag", "Ag", "Ag", "Ag", "Ag", "Ag", "Ag", "Ag", "Ag", "Ag", "K", "Ag", "Ag", "Ag", "Ag", "Ag", "Ag", "Ag", "Ag", "Ag", "Ag", "Ag", "Ag", "Ag", "Ag", "Ag", "Ag", "Ag", "Ag", "Ag", "Ag", "Ag", "Ag", "Ag", "Ag", "Ag", "Ag", "Ag", "Ag", "Ag", "Ag", "Ag", "Ag", "Ag", "Ag", "Ag", "Ag", "Ag", "Ag", "Ag", "Ag", "Ag", "Ag", "Ag", "Ag", "Ag", "Ag", "Ag", "Ag", "Ag", "Ag", "Ag", "Ag", "Ag", "Ag", "Ag", "Ag", "Ag", "Ag", "Ag", "Ag", "Ag", "Ag", "Ag", "Ag", "Ag", "Ag", "Ag", "Ag", "Ag", "Ag", "Ag", "Ag", "Ag", "Ag", "Ag"], "cell": [[8.707596, -2.902532, 0.0], [2.902532, 8.707596, 0.0], [2.322026, 1.161013, 21.199068]], "positions": [[11.300647, 3.57573, 17.151563], [5.59224, 3.520337, 17.138312], [5.423964, 6.391677, 17.143578], [2.610399, 0.524488, 17.137278], [11.310535, 0.600631, 16.866953], [12.763771, 4.950834, 19.19768], [6.979966, 4.982517, 19.118424], [9.888572, 2.026781, 19.122907], [4.026993, 2.07586, 19.102272], [4.032778, 4.922258, 19.122784], [0.315193, -0.555026, -0.041698], [8.988964, -0.578889, -0.017286], [8.980708, 2.333889, -0.014028], [5.505531, 3.482203, 21.157002], [3.201574, 5.233251, -0.032681], [1.748465, 0.840714, 2.063198], [10.439788, 0.860658, 1.975023], [10.467877, 3.790979, 1.959419], [4.635944, 3.786096, 1.982667], [7.50465, 0.88583, 1.970903], [3.02697, 2.437653, 4.07712], [3.445904, 5.216287, 4.108767], [11.779264, 5.083152, 4.079712], [8.966582, -0.833294, 4.113878], [8.984212, 2.341737, 4.355502], [4.054861, 7.859483, 14.948257], [9.33846, 0.261997, 14.663913], [8.755796, 4.432823, 14.670611], [10.961412, 2.582711, 14.673499], [4.578768, 3.856135, 14.67243], [8.958094, 2.348144, 12.682456], [2.602661, 3.514103, 12.62], [10.764809, 4.663149, 12.695984], [4.345269, 5.863754, 12.700724], [12.472899, 6.949904, 12.704494], [11.018387, 2.646403, 10.625719], [4.648048, 3.801243, 10.657268], [4.052358, 7.847201, 10.641011], [9.280095, 0.310504, 10.627858], [8.704066, 4.367166, 10.627809], [4.382482, 5.811526, 8.610642], [0.856206, 1.151198, 8.613183], [8.995295, 2.341545, 8.583642], [2.649927, 3.50201, 8.596014], [10.740025, 4.710706, 8.583017], [9.334621, 0.257397, 6.648021], [8.664307, 4.429329, 6.654929], [2.371315, 5.579066, 6.650022], [4.637286, 3.794175, 6.340357], [4.119142, 7.829249, 6.572551], [5.492548, 0.682713, 17.133696], [11.38935, 6.409423, 17.14678], [8.333043, 0.582195, 17.137649], [8.428232, 3.422958, 17.144064], [8.405954, 6.403458, 16.864442], [6.959795, 2.0452, 19.177409], [9.879706, -0.823832, 19.118297], [6.98343, 7.838254, 19.102726], [9.831502, 4.972584, 19.1237], [6.928812, -0.885105, 19.103234], [6.079624, 2.34232, -0.034076], [6.080443, 5.269483, -0.026442], [3.175381, -0.564971, -0.027596], [11.304508, 6.424354, 21.164818], [6.062133, -0.578183, -0.041326], [7.538211, 3.81873, 1.972508], [7.516331, 6.739416, 2.062872], [4.589488, 0.871414, 2.048137], [7.5352, -2.019602, 1.984096], [4.674606, 6.709234, 2.062322], [9.00106, 5.510313, 4.116396], [6.185113, -0.41383, 4.073436], [5.809459, 2.352338, 4.118821], [6.232029, 5.135896, 4.077017], [3.184451, -0.56253, 4.343257], [6.959622, 2.054408, 14.943562], [6.432161, 6.064062, 14.667811], [2.953835, 1.531921, 14.666484], [8.062298, 8.384947, 14.665303], [10.387691, 6.759828, 14.6753], [6.05302, 8.149962, 12.692023], [8.416692, 6.407405, 12.625543], [4.966769, 1.768666, 12.699014], [7.256941, 0.064428, 12.694416], [6.674613, 4.045433, 12.699524], [5.222548, -0.248548, 10.655706], [10.454854, 6.703489, 10.657057], [6.964502, 2.05157, 10.613877], [6.383957, 6.105561, 10.65663], [2.890295, 1.47202, 10.655925], [7.249848, -0.023003, 8.582592], [6.631725, 4.091231, 8.584169], [6.093511, 8.145768, 8.642652], [8.427325, 6.438856, 8.627739], [4.896018, 1.779549, 8.614706], [6.417698, 6.173113, 6.57166], [2.875123, 1.415106, 6.578067], [5.168088, -0.241756, 6.576455], [10.443455, 6.698374, 6.339732], [6.906999, 2.010191, 6.651513]]}}, {"cell": "Σ5(100) twist boundary with one K", "site": "in place of one Ag, 0.3 Å from site 4, 12 neighbours at 3.11–3.16 Å and the next at 3.93", "energy_from_the_grain_eV": -0.837, "k_mesh": [4, 4, 2], "energy_eV": -754326.9970594152, "stress_GPa": [[-0.0504, -0.0363, -0.0235], [-0.0363, 0.0031, 0.0047], [-0.0235, 0.0047, -0.5389]], "total_site_moment_bohr_magnetons": 0.0, "start_made_by": "relaxation in the learned potential PET-OMat", "start_angstrom": {"symbols": ["Ag", "Ag", "Ag", "Ag", "Ag", "Ag", "Ag", "Ag", "Ag", "Ag", "Ag", "Ag", "Ag", "Ag", "Ag", "Ag", "Ag", "Ag", "Ag", "Ag", "Ag", "Ag", "Ag", "Ag", "Ag", "Ag", "Ag", "Ag", "Ag", "Ag", "Ag", "Ag", "Ag", "Ag", "Ag", "Ag", "Ag", "Ag", "Ag", "Ag", "Ag", "Ag", "Ag", "Ag", "Ag", "Ag", "Ag", "Ag", "Ag", "Ag", "Ag", "Ag", "Ag", "Ag", "Ag", "Ag", "Ag", "Ag", "Ag", "Ag", "Ag", "Ag", "Ag", "Ag", "Ag", "Ag", "Ag", "Ag", "Ag", "Ag", "Ag", "Ag", "Ag", "Ag", "Ag", "Ag", "Ag", "Ag", "Ag", "Ag", "Ag", "Ag", "Ag", "Ag", "Ag", "Ag", "Ag", "Ag", "Ag", "Ag", "Ag", "Ag", "Ag", "K", "Ag", "Ag", "Ag", "Ag", "Ag", "Ag"], "cell": [[8.707596, -2.902532, 0.0], [2.902532, 8.707596, 0.0], [2.322026, 1.161013, 21.199068]], "positions": [[11.023043, 4.083502, 16.915996], [5.224561, 4.162071, 17.202153], [5.309659, 6.99886, 17.185939], [2.241401, 1.166774, 17.203142], [11.050419, 1.092119, 17.194597], [12.460706, 5.499418, 19.16721], [6.681725, 5.536301, 19.232077], [9.603522, 2.659255, 19.16372], [3.80804, 2.606006, 19.164338], [3.743894, 5.557416, 19.15774], [0.005749, 0.01219, 0.014249], [8.72174, 0.020886, 0.013502], [8.71229, 2.918507, 0.033553], [5.219888, 4.078104, 21.201806], [2.898638, 5.823197, 0.01437], [1.461213, 1.495258, 2.07015], [10.187482, 1.454288, 2.072432], [10.150091, 4.372639, 2.059982], [4.341079, 4.346714, 2.061673], [7.255024, 1.465453, 2.024827], [2.897514, 2.921639, 4.332755], [2.930318, 5.845067, 4.028721], [11.678195, 5.847729, 4.117458], [8.679534, 0.044164, 4.02796], [8.729505, 2.848494, 4.120188], [4.272038, 7.337899, 14.72165], [9.567544, -0.276966, 14.999278], [9.02857, 3.753254, 14.702759], [11.339086, 2.117826, 14.724552], [4.841478, 3.164354, 14.735943], [9.274475, 1.703635, 12.772051], [2.854555, 2.931164, 12.73193], [11.011278, 4.08647, 12.670386], [4.647547, 5.239748, 12.770839], [12.772777, 6.462424, 12.770328], [11.324943, 2.040335, 10.678627], [4.906328, 3.208403, 10.67406], [4.346969, 7.285129, 10.728674], [9.57367, -0.247845, 10.659897], [8.985517, 3.747974, 10.707578], [4.811832, 5.193811, 8.51913], [0.963329, 0.653972, 8.520947], [9.328676, 1.942711, 8.530914], [2.893317, 2.924105, 8.666239], [11.264322, 3.988841, 8.623615], [9.649215, -0.146772, 6.583867], [10.177691, 4.375339, 6.012456], [2.718951, 4.873053, 6.582286], [4.84253, 3.092911, 6.578556], [4.346102, 7.274725, 6.311159], [5.223978, 1.175154, 16.924145], [11.022273, 7.0594, 17.193641], [8.21413, 1.186528, 17.189265], [8.051663, 4.067183, 17.192064], [8.145792, 6.898962, 17.184602], [6.660829, 2.594561, 19.160989], [9.578017, -0.272183, 19.240009], [6.701317, 8.462385, 19.164627], [9.612098, 5.509891, 19.165322], [6.646825, -0.254302, 19.163188], [5.805183, 2.914051, 0.013839], [5.813764, 5.823096, 0.015666], [2.905262, 0.022217, 0.031942], [11.023686, 6.978721, 21.219118], [5.798524, 0.024623, 0.01471], [7.252782, 4.380072, 2.059655], [7.267498, 7.274805, 2.058255], [4.326641, 1.486236, 2.071064], [7.257345, -1.443333, 2.046775], [4.352954, 7.270703, 2.024372], [8.704939, 5.823932, 4.073523], [5.779357, 0.086259, 4.116324], [5.8248, 2.892175, 4.027231], [5.732048, 5.799346, 4.119092], [2.871568, -0.00539, 4.026666], [7.174112, 1.536483, 14.726186], [6.663565, 5.535539, 14.984501], [3.238836, 0.829599, 14.729637], [8.453309, 7.910019, 14.705534], [10.652834, 6.064191, 14.712758], [6.366147, 7.531938, 12.744985], [8.658151, 5.830935, 12.695047], [5.194088, 1.206963, 12.694438], [7.565745, -0.558703, 12.743554], [6.942529, 3.545443, 12.746618], [5.485691, -0.813562, 10.703322], [10.765109, 6.142221, 10.702162], [7.245832, 1.476693, 10.729834], [6.617492, 5.522252, 10.687138], [3.152102, 0.90273, 10.676633], [7.620182, -0.310827, 8.61418], [6.858215, 3.255227, 8.614515], [6.126133, 7.663598, 8.612659], [8.697965, 5.820284, 8.347748], [5.153476, 1.005512, 8.535163], [7.251055, 4.348626, 6.01112], [3.060808, 0.974339, 6.579196], [4.326148, -1.429149, 6.012855], [10.153971, 7.295162, 6.01336], [7.243373, 1.468891, 6.309953]]}, "relaxed_by_dft_angstrom": {"symbols": ["Ag", "Ag", "Ag", "Ag", "Ag", "Ag", "Ag", "Ag", "Ag", "Ag", "Ag", "Ag", "Ag", "Ag", "Ag", "Ag", "Ag", "Ag", "Ag", "Ag", "Ag", "Ag", "Ag", "Ag", "Ag", "Ag", "Ag", "Ag", "Ag", "Ag", "Ag", "Ag", "Ag", "Ag", "Ag", "Ag", "Ag", "Ag", "Ag", "Ag", "Ag", "Ag", "Ag", "Ag", "Ag", "Ag", "Ag", "Ag", "Ag", "Ag", "Ag", "Ag", "Ag", "Ag", "Ag", "Ag", "Ag", "Ag", "Ag", "Ag", "Ag", "Ag", "Ag", "Ag", "Ag", "Ag", "Ag", "Ag", "Ag", "Ag", "Ag", "Ag", "Ag", "Ag", "Ag", "Ag", "Ag", "Ag", "Ag", "Ag", "Ag", "Ag", "Ag", "Ag", "Ag", "Ag", "Ag", "Ag", "Ag", "Ag", "Ag", "Ag", "Ag", "K", "Ag", "Ag", "Ag", "Ag", "Ag", "Ag"], "cell": [[8.707596, -2.902532, 0.0], [2.902532, 8.707596, 0.0], [2.322026, 1.161013, 21.199068]], "positions": [[11.025363, 4.085192, 16.907441], [5.219053, 4.16181, 17.197073], [5.304037, 7.002978, 17.180515], [2.242943, 1.16733, 17.199423], [11.04762, 1.098159, 17.190361], [12.460353, 5.502099, 19.166202], [6.678661, 5.535932, 19.231563], [9.601196, 2.658416, 19.161573], [3.804286, 2.606789, 19.163012], [3.743739, 5.558025, 19.156026], [0.004248, 0.012481, 0.015932], [8.721782, 0.02167, 0.016096], [8.712596, 2.918639, 0.03027], [5.21733, 4.078541, 21.204995], [2.898934, 5.824275, 0.015687], [1.459844, 1.492158, 2.072421], [10.183642, 1.456868, 2.074957], [10.151086, 4.372156, 2.062741], [4.342588, 4.348184, 2.060095], [7.254659, 1.466564, 2.026433], [2.898848, 2.920795, 4.337697], [2.928098, 5.841568, 4.031163], [11.678008, 5.845033, 4.124213], [8.680788, 0.040526, 4.030249], [8.728794, 2.846841, 4.128481], [4.277207, 7.336537, 14.715459], [9.567763, -0.277112, 15.000765], [9.029861, 3.753615, 14.702368], [11.343494, 2.115932, 14.721514], [4.84561, 3.165912, 14.732471], [9.278867, 1.708429, 12.77007], [2.855941, 2.930716, 12.731537], [11.012137, 4.087274, 12.664924], [4.650944, 5.239059, 12.765558], [12.768326, 6.464964, 12.77005], [11.324906, 2.040133, 10.676526], [4.904568, 3.2087, 10.674209], [4.346453, 7.28744, 10.725135], [9.572119, -0.246851, 10.661168], [8.986955, 3.752252, 10.697957], [4.814237, 5.195385, 8.513997], [0.960591, 0.65137, 8.517691], [9.325361, 1.949155, 8.518208], [2.89119, 2.923736, 8.671281], [11.254773, 3.995082, 8.629036], [9.649966, -0.145969, 6.581823], [10.172884, 4.372465, 6.021803], [2.725409, 4.872034, 6.583763], [4.844684, 3.084219, 6.582495], [4.346742, 7.274743, 6.31238], [5.225843, 1.176717, 16.918823], [11.019016, 7.058505, 17.18914], [8.20917, 1.188644, 17.184571], [8.05192, 4.067404, 17.186291], [8.144563, 6.902269, 17.182736], [6.658401, 2.599179, 19.161549], [9.577813, -0.271149, 19.239549], [6.70138, 8.461549, 19.164493], [9.609609, 5.508416, 19.163304], [6.647764, -0.252951, 19.164342], [5.80416, 2.913686, 0.016869], [5.815633, 5.820382, 0.017137], [2.90372, 0.022222, 0.031209], [11.023041, 6.97895, 21.221911], [5.797114, 0.02507, 0.01529], [7.256841, 4.377682, 2.062884], [7.266091, 7.273791, 2.061541], [4.327819, 1.481778, 2.073777], [7.255724, -1.442624, 2.047983], [4.353787, 7.271177, 2.026491], [8.707185, 5.82258, 4.077077], [5.779804, 0.086882, 4.123584], [5.821064, 2.895622, 4.029761], [5.731058, 5.797475, 4.122982], [2.874992, -0.003556, 4.032014], [7.180557, 1.536157, 14.720923], [6.664356, 5.536172, 14.986689], [3.238315, 0.829715, 14.72802], [8.454278, 7.907622, 14.706759], [10.654616, 6.06584, 14.711869], [6.367266, 7.531212, 12.74353], [8.658307, 5.829257, 12.695672], [5.192865, 1.202111, 12.690091], [7.564104, -0.555221, 12.743556], [6.943403, 3.543598, 12.742476], [5.486777, -0.821358, 10.698005], [10.758469, 6.146144, 10.699103], [7.246357, 1.477222, 10.72744], [6.622531, 5.521938, 10.679472], [3.150065, 0.901086, 10.677295], [7.614232, -0.316335, 8.61602], [6.864563, 3.267163, 8.621041], [6.137682, 7.653756, 8.617314], [8.700109, 5.822089, 8.344358], [5.155396, 1.005769, 8.541168], [7.250477, 4.352093, 6.018499], [3.060385, 0.969174, 6.584673], [4.329322, -1.434482, 6.01747], [10.154048, 7.290644, 6.022235], [7.246634, 1.468729, 6.311645]]}}, {"cell": "Σ5(100) twist boundary with one K", "site": "in place of one Ag, 0.6 Å from site 3, with like sites only 2.85 Å apart, 12 neighbours at 2.99–3.51 Å and the next at 3.85", "energy_from_the_grain_eV": -0.351, "k_mesh": [4, 4, 2], "energy_eV": -754326.4728089221, "stress_GPa": [[-0.1115, 0.0117, -0.093], [0.0117, -0.2736, -0.2916], [-0.093, -0.2916, -0.8948]], "total_site_moment_bohr_magnetons": 0.0, "start_made_by": "relaxation in the learned potential PET-OMat", "start_angstrom": {"symbols": ["Ag", "Ag", "Ag", "Ag", "Ag", "Ag", "Ag", "Ag", "Ag", "Ag", "Ag", "Ag", "Ag", "Ag", "Ag", "Ag", "Ag", "Ag", "Ag", "Ag", "Ag", "Ag", "Ag", "Ag", "Ag", "Ag", "Ag", "Ag", "Ag", "Ag", "Ag", "Ag", "Ag", "Ag", "Ag", "Ag", "Ag", "Ag", "Ag", "Ag", "Ag", "K", "Ag", "Ag", "Ag", "Ag", "Ag", "Ag", "Ag", "Ag", "Ag", "Ag", "Ag", "Ag", "Ag", "Ag", "Ag", "Ag", "Ag", "Ag", "Ag", "Ag", "Ag", "Ag", "Ag", "Ag", "Ag", "Ag", "Ag", "Ag", "Ag", "Ag", "Ag", "Ag", "Ag", "Ag", "Ag", "Ag", "Ag", "Ag", "Ag", "Ag", "Ag", "Ag", "Ag", "Ag", "Ag", "Ag", "Ag", "Ag", "Ag", "Ag", "Ag", "Ag", "Ag", "Ag", "Ag", "Ag", "Ag", "Ag"], "cell": [[8.707596, -2.902532, 0.0], [2.902532, 8.707596, 0.0], [2.322026, 1.161013, 21.199068]], "positions": [[10.984626, 3.929557, 16.96259], [5.184874, 3.914538, 17.239613], [5.231277, 6.710483, 17.189799], [2.173467, 0.892197, 17.126413], [11.031549, 0.888858, 17.118608], [12.429931, 5.249227, 19.163146], [6.652866, 5.297396, 19.210826], [9.547408, 2.397013, 19.125048], [3.732667, 2.353839, 19.141558], [3.685598, 5.297348, 19.169927], [-0.028828, -0.273765, -0.014552], [8.65631, -0.252274, -0.00077], [8.64091, 2.665051, -0.01325], [5.162968, 3.818018, 21.190431], [2.868824, 5.574682, -0.001017], [1.407285, 1.157539, 2.034931], [10.068881, 1.234567, 1.97919], [10.118213, 4.086526, 2.041644], [4.303223, 4.103018, 2.024], [7.178031, 1.208937, 2.000284], [2.694294, 2.785151, 3.973164], [2.854183, 5.609485, 4.051862], [11.650384, 5.513029, 4.198617], [8.562744, -0.350648, 3.921851], [8.664287, 2.544682, 4.136864], [4.329682, 7.581119, 14.791618], [9.576266, -0.165372, 14.928374], [9.110493, 3.999454, 14.706158], [11.387384, 2.251046, 14.740947], [4.890659, 3.353148, 14.654327], [9.293311, 1.93566, 12.782594], [2.870589, 3.113064, 12.709625], [11.081672, 4.283851, 12.694827], [4.712375, 5.478135, 12.785608], [12.810224, 6.631284, 12.701081], [11.339249, 2.248972, 10.783462], [4.996321, 3.491257, 10.73618], [4.412434, 7.488604, 10.702347], [9.535516, -0.064531, 10.645782], [9.019452, 4.01165, 10.717644], [4.758771, 5.561117, 8.664138], [1.116088, 0.64224, 7.95082], [9.220092, 1.948484, 8.60346], [2.917628, 3.255769, 8.786898], [11.012917, 4.092844, 8.734222], [9.462219, 0.313208, 6.327945], [9.317455, 4.043781, 6.462454], [2.68338, 5.032979, 6.712515], [5.278699, 3.98084, 6.427955], [4.575351, 6.890777, 6.087768], [5.175056, 1.040411, 16.960998], [10.990581, 6.806222, 17.246758], [8.135321, 0.895387, 17.196191], [7.977495, 3.785745, 17.132688], [8.129297, 6.6912, 17.113479], [6.617357, 2.350503, 19.17109], [9.55627, -0.518073, 19.215012], [6.656195, 8.208773, 19.11301], [9.530127, 5.252186, 19.137754], [6.585924, -0.51212, 19.163882], [5.74966, 2.653095, -0.006405], [5.761575, 5.563077, 0.015956], [2.847199, -0.253608, 0.00295], [10.964765, 6.696996, 21.180736], [5.741358, -0.251783, -0.000291], [7.217423, 4.059283, 2.06552], [7.191993, 6.980598, 2.043456], [4.262151, 1.195583, 2.035259], [7.203522, -1.78432, 1.969939], [4.336288, 7.031319, 2.087431], [8.698867, 5.475644, 4.070502], [5.784853, -0.317657, 3.941368], [5.665637, 2.535912, 4.097495], [5.789836, 5.483623, 4.028587], [2.964647, -0.126428, 4.278267], [7.226108, 1.780698, 14.809548], [6.668313, 5.638567, 14.939379], [3.294455, 1.076877, 14.688571], [8.499417, 8.071524, 14.751274], [10.722622, 6.275893, 14.656004], [6.424742, 7.754216, 12.753127], [8.697106, 6.055541, 12.737337], [5.287431, 1.376051, 12.682798], [7.603199, -0.327829, 12.74955], [7.015563, 3.738138, 12.751173], [5.606097, -0.612485, 10.682955], [10.786525, 6.330362, 10.687359], [7.284904, 1.730338, 10.668329], [6.74969, 5.757941, 10.701891], [3.227626, 1.100816, 10.670072], [7.390314, -0.189177, 8.48696], [7.099007, 3.837009, 8.580632], [6.577932, 7.715669, 8.703592], [8.949147, 6.04089, 8.602113], [5.198253, 1.637264, 8.649358], [7.207008, 5.952528, 6.448751], [3.438404, 1.984524, 6.372585], [5.082226, -0.118603, 6.534028], [10.108437, 6.928763, 6.063416], [7.155991, 1.860975, 6.445546]]}, "relaxed_by_dft_angstrom": {"symbols": ["Ag", "Ag", "Ag", "Ag", "Ag", "Ag", "Ag", "Ag", "Ag", "Ag", "Ag", "Ag", "Ag", "Ag", "Ag", "Ag", "Ag", "Ag", "Ag", "Ag", "Ag", "Ag", "Ag", "Ag", "Ag", "Ag", "Ag", "Ag", "Ag", "Ag", "Ag", "Ag", "Ag", "Ag", "Ag", "Ag", "Ag", "Ag", "Ag", "Ag", "Ag", "K", "Ag", "Ag", "Ag", "Ag", "Ag", "Ag", "Ag", "Ag", "Ag", "Ag", "Ag", "Ag", "Ag", "Ag", "Ag", "Ag", "Ag", "Ag", "Ag", "Ag", "Ag", "Ag", "Ag", "Ag", "Ag", "Ag", "Ag", "Ag", "Ag", "Ag", "Ag", "Ag", "Ag", "Ag", "Ag", "Ag", "Ag", "Ag", "Ag", "Ag", "Ag", "Ag", "Ag", "Ag", "Ag", "Ag", "Ag", "Ag", "Ag", "Ag", "Ag", "Ag", "Ag", "Ag", "Ag", "Ag", "Ag", "Ag"], "cell": [[8.707596, -2.902532, 0.0], [2.902532, 8.707596, 0.0], [2.322026, 1.161013, 21.199068]], "positions": [[10.981696, 3.928697, 16.955649], [5.183652, 3.911152, 17.236512], [5.227453, 6.708803, 17.188093], [2.174297, 0.892469, 17.125737], [11.030997, 0.895144, 17.116647], [12.424958, 5.248485, 19.165283], [6.652198, 5.293248, 19.212415], [9.546018, 2.396246, 19.127784], [3.73169, 2.352135, 19.139966], [3.687731, 5.295136, 19.170696], [-0.028566, -0.274619, -0.013817], [8.659575, -0.254939, 0.002175], [8.640529, 2.664813, -0.014094], [5.158489, 3.817731, 21.195667], [2.870291, 5.575096, -0.001028], [1.407288, 1.1572, 2.042144], [10.069706, 1.238396, 1.986066], [10.120762, 4.09216, 2.03958], [4.300381, 4.105302, 2.023416], [7.185956, 1.205443, 2.0007], [2.707945, 2.784516, 3.981966], [2.845806, 5.611476, 4.051879], [11.657459, 5.51658, 4.207851], [8.573613, -0.344477, 3.934797], [8.659433, 2.55952, 4.137761], [4.333601, 7.582966, 14.791133], [9.576558, -0.15818, 14.929097], [9.109508, 4.001818, 14.70458], [11.385926, 2.250111, 14.736078], [4.891036, 3.358888, 14.655976], [9.293248, 1.934964, 12.779431], [2.87414, 3.114012, 12.704755], [11.08367, 4.287094, 12.692227], [4.713386, 5.483272, 12.781892], [12.807763, 6.634653, 12.705551], [11.341861, 2.248913, 10.778797], [4.994757, 3.493402, 10.730394], [4.413937, 7.493703, 10.700903], [9.533907, -0.067016, 10.643113], [9.018306, 4.009204, 10.718481], [4.754427, 5.563662, 8.659069], [1.115243, 0.617519, 7.934365], [9.222627, 1.952676, 8.606359], [2.908764, 3.244916, 8.781276], [11.012571, 4.102444, 8.740187], [9.465058, 0.287582, 6.353246], [9.328991, 4.05817, 6.454871], [2.671787, 5.037697, 6.70878], [5.263745, 3.967034, 6.428826], [4.56493, 6.890799, 6.079672], [5.175087, 1.036747, 16.954142], [10.988866, 6.806549, 17.244481], [8.134309, 0.898262, 17.192335], [7.979865, 3.784764, 17.130696], [8.128841, 6.694565, 17.110217], [6.613911, 2.349909, 19.171477], [9.554856, -0.51795, 19.218138], [6.654673, 8.20446, 19.112265], [9.526435, 5.252719, 19.134425], [6.587304, -0.512261, 19.164311], [5.748303, 2.64968, -0.004606], [5.76272, 5.561588, 0.015833], [2.846318, -0.252839, 0.004591], [10.962577, 6.698593, 21.184181], [5.740809, -0.251039, 0.001019], [7.217238, 4.060752, 2.061532], [7.19194, 6.986918, 2.048648], [4.264979, 1.19614, 2.036038], [7.205019, -1.777288, 1.972575], [4.338554, 7.031672, 2.088233], [8.701361, 5.486219, 4.06924], [5.789428, -0.304503, 3.948814], [5.680793, 2.546062, 4.091757], [5.790554, 5.479713, 4.029778], [2.963958, -0.121841, 4.289833], [7.228731, 1.777435, 14.803433], [6.667026, 5.646846, 14.938631], [3.292485, 1.081608, 14.690476], [8.494592, 8.067691, 14.746055], [10.723002, 6.280787, 14.659452], [6.42812, 7.755959, 12.752663], [8.703322, 6.051244, 12.732247], [5.283694, 1.381407, 12.677263], [7.599297, -0.326724, 12.748972], [7.012296, 3.740202, 12.750967], [5.608973, -0.614739, 10.681714], [10.790846, 6.331648, 10.679025], [7.28363, 1.732085, 10.669919], [6.750841, 5.756137, 10.70057], [3.219505, 1.099019, 10.667211], [7.4123, -0.195755, 8.49356], [7.094546, 3.832013, 8.580404], [6.572673, 7.717417, 8.708141], [8.947686, 6.046139, 8.597526], [5.19507, 1.621956, 8.654192], [7.195287, 5.940158, 6.450796], [3.427515, 1.960608, 6.379056], [5.085732, -0.133019, 6.537093], [10.123889, 6.931436, 6.064537], [7.159248, 1.856729, 6.440747]]}}, {"cell": "Σ5(100) twist boundary with one K", "site": "interstitial, with the grains slid, 12 neighbours at 2.85–3.45 Å and the next at 3.72", "energy_from_the_grain_eV": -0.338, "k_mesh": [4, 4, 2], "energy_eV": -761930.2937299064, "stress_GPa": [[-1.0846, 0.1407, -0.1282], [0.1407, -1.141, 0.1672], [-0.1282, 0.1672, -1.5596]], "total_site_moment_bohr_magnetons": 0.0, "start_made_by": "relaxation in the learned potential PET-OMat", "start_angstrom": {"symbols": ["Ag", "Ag", "Ag", "Ag", "Ag", "Ag", "Ag", "Ag", "Ag", "Ag", "Ag", "Ag", "Ag", "Ag", "Ag", "Ag", "Ag", "Ag", "Ag", "Ag", "Ag", "Ag", "Ag", "Ag", "Ag", "Ag", "Ag", "Ag", "Ag", "Ag", "Ag", "Ag", "Ag", "Ag", "Ag", "Ag", "Ag", "Ag", "Ag", "Ag", "Ag", "Ag", "Ag", "Ag", "Ag", "Ag", "Ag", "Ag", "Ag", "Ag", "Ag", "Ag", "Ag", "Ag", "Ag", "Ag", "Ag", "Ag", "Ag", "Ag", "Ag", "Ag", "Ag", "Ag", "Ag", "Ag", "Ag", "Ag", "Ag", "Ag", "Ag", "Ag", "Ag", "Ag", "Ag", "Ag", "Ag", "Ag", "Ag", "Ag", "Ag", "Ag", "Ag", "Ag", "Ag", "Ag", "Ag", "Ag", "Ag", "Ag", "Ag", "Ag", "Ag", "Ag", "Ag", "Ag", "Ag", "Ag", "Ag", "Ag", "K"], "cell": [[8.707596, -2.902532, 0.0], [2.902532, 8.707596, 0.0], [2.322026, 1.161013, 21.199068]], "positions": [[10.772041, 4.407252, 17.244867], [5.004665, 4.710267, 16.927503], [4.857496, 7.5018, 17.328229], [2.297837, 1.632513, 17.186674], [10.795408, 1.574976, 17.255242], [12.253109, 5.964321, 19.330936], [6.426417, 5.913872, 19.226952], [9.364143, 3.032112, 19.300597], [3.613761, 3.080049, 19.238968], [3.561194, 5.916335, 19.258481], [-0.21661, 0.46364, 0.131175], [8.506519, 0.440743, 0.104793], [8.505907, 3.322118, 0.121347], [5.017818, 4.502854, 21.313052], [2.694752, 6.235217, 0.069539], [1.250669, 1.922033, 2.085991], [9.987059, 1.915213, 2.154786], [9.954745, 4.795711, 2.119319], [4.101388, 4.817932, 2.146612], [7.01726, 1.867612, 2.105137], [2.739056, 3.245816, 4.187486], [2.60847, 6.337646, 4.310292], [11.422269, 6.336057, 4.049596], [8.522643, 0.470677, 4.092418], [8.402732, 3.324661, 4.048785], [4.898935, 6.689107, 14.654992], [9.554017, 0.054712, 15.093166], [9.042309, 2.901823, 15.027947], [11.631969, 1.861352, 14.672875], [5.011837, 2.968037, 14.634641], [9.40185, 1.460351, 12.643741], [2.881481, 2.613982, 12.679718], [11.15806, 3.806118, 12.731331], [4.761547, 4.824475, 12.526298], [12.974239, 5.994843, 12.587855], [11.400059, 1.672478, 10.566816], [4.998442, 2.873806, 10.47589], [4.384021, 6.868148, 10.49988], [9.669137, -0.640247, 10.596164], [9.133293, 3.367061, 10.519766], [4.768474, 4.875589, 8.451046], [1.238672, 0.233747, 8.497326], [9.371304, 1.320719, 8.498859], [2.941703, 2.55642, 8.509298], [11.143438, 3.695854, 8.539803], [9.729292, -0.767249, 6.304709], [9.170428, 3.37537, 6.588087], [2.727383, 4.603169, 6.532133], [4.951741, 2.764806, 6.549067], [4.429011, 6.986198, 6.454436], [5.129055, 1.833454, 17.143548], [10.968275, 7.363997, 17.251397], [7.95547, 1.476989, 17.258521], [7.895212, 4.312496, 17.216033], [9.768219, 5.50843, 14.991553], [6.464025, 3.062014, 19.267951], [9.416237, 0.126368, 19.290319], [6.463069, 8.917853, 19.293984], [9.374267, 5.926172, 19.267197], [6.485102, 0.165324, 19.269278], [5.576822, 3.356129, 0.091649], [5.581573, 6.248065, 0.045279], [2.703867, 0.4436, 0.10406], [10.808988, 7.422064, 21.293382], [5.596387, 0.446258, 0.101727], [7.037572, 4.834739, 2.062164], [7.061589, 7.7155, 2.149839], [4.156364, 1.886111, 2.138084], [6.98665, -0.983233, 2.156824], [4.122402, 7.660424, 2.098162], [8.53232, 6.158375, 4.190853], [5.503945, 0.521565, 4.325473], [5.627748, 3.434221, 4.061538], [5.617839, 6.263144, 4.102896], [2.589349, 0.403266, 4.079818], [6.949405, 1.018381, 14.716837], [7.001786, 4.959663, 14.636105], [3.395533, 0.663208, 14.708737], [8.349995, 7.547112, 14.016555], [12.327276, 6.057817, 15.265384], [6.377784, 7.131043, 12.347193], [8.794457, 5.338132, 12.43217], [5.202567, 0.993959, 12.462157], [7.889073, -1.005876, 12.813659], [7.09357, 3.071636, 12.575925], [5.677041, -1.204505, 10.602578], [10.872401, 5.758571, 10.583718], [7.390813, 1.062655, 10.59844], [6.768914, 5.094413, 10.485586], [3.260541, 0.540243, 10.481144], [7.692385, -0.93945, 8.494449], [7.075914, 3.11274, 8.490358], [6.483968, 7.137163, 8.529006], [8.799127, 5.454336, 8.560418], [5.380499, 0.786896, 8.587679], [6.832173, 5.060071, 6.335068], [3.389901, 0.469707, 6.617499], [5.638462, -1.211143, 6.564419], [10.739001, 5.674155, 6.534578], [7.330242, 1.151047, 6.455051], [7.868975, 7.441076, 16.854729]]}, "relaxed_by_dft_angstrom": {"symbols": ["Ag", "Ag", "Ag", "Ag", "Ag", "Ag", "Ag", "Ag", "Ag", "Ag", "Ag", "Ag", "Ag", "Ag", "Ag", "Ag", "Ag", "Ag", "Ag", "Ag", "Ag", "Ag", "Ag", "Ag", "Ag", "Ag", "Ag", "Ag", "Ag", "Ag", "Ag", "Ag", "Ag", "Ag", "Ag", "Ag", "Ag", "Ag", "Ag", "Ag", "Ag", "Ag", "Ag", "Ag", "Ag", "Ag", "Ag", "Ag", "Ag", "Ag", "Ag", "Ag", "Ag", "Ag", "Ag", "Ag", "Ag", "Ag", "Ag", "Ag", "Ag", "Ag", "Ag", "Ag", "Ag", "Ag", "Ag", "Ag", "Ag", "Ag", "Ag", "Ag", "Ag", "Ag", "Ag", "Ag", "Ag", "Ag", "Ag", "Ag", "Ag", "Ag", "Ag", "Ag", "Ag", "Ag", "Ag", "Ag", "Ag", "Ag", "Ag", "Ag", "Ag", "Ag", "Ag", "Ag", "Ag", "Ag", "Ag", "Ag", "K"], "cell": [[8.707596, -2.902532, 0.0], [2.902532, 8.707596, 0.0], [2.322026, 1.161013, 21.199068]], "positions": [[10.771123, 4.417018, 17.253217], [5.013941, 4.709395, 16.912438], [4.861234, 7.50147, 17.324788], [2.294442, 1.63536, 17.188167], [10.799452, 1.58127, 17.254241], [12.252008, 5.970904, 19.323077], [6.425028, 5.91623, 19.222666], [9.36638, 3.030694, 19.305047], [3.61073, 3.079426, 19.238886], [3.564285, 5.917441, 19.256116], [-0.216122, 0.466463, 0.126676], [8.507654, 0.440613, 0.104715], [8.505454, 3.322923, 0.116235], [5.01961, 4.503235, 21.307718], [2.690622, 6.236625, 0.06699], [1.253361, 1.920023, 2.082263], [9.988081, 1.913918, 2.151516], [9.95633, 4.795804, 2.115701], [4.104927, 4.816248, 2.143523], [7.016543, 1.872643, 2.102164], [2.737635, 3.250358, 4.1848], [2.611413, 6.335118, 4.309441], [11.426541, 6.333986, 4.051099], [8.52092, 0.471182, 4.089421], [8.409089, 3.323611, 4.051477], [4.911516, 6.694284, 14.654776], [9.557223, 0.052523, 15.094255], [9.042733, 2.902617, 15.028358], [11.632084, 1.865988, 14.670574], [5.009493, 2.96658, 14.624788], [9.400636, 1.450806, 12.643926], [2.893283, 2.612178, 12.675286], [11.151526, 3.809411, 12.734197], [4.763528, 4.8332, 12.522081], [12.975165, 5.995685, 12.590591], [11.399932, 1.674986, 10.567842], [4.996719, 2.869616, 10.484796], [4.39171, 6.873293, 10.502953], [9.667935, -0.644857, 10.601626], [9.131035, 3.369368, 10.529042], [4.765495, 4.8747, 8.454064], [1.239825, 0.234224, 8.49903], [9.373065, 1.321561, 8.501642], [2.941527, 2.557095, 8.511338], [11.143299, 3.69759, 8.543372], [9.728566, -0.765468, 6.301128], [9.17077, 3.372736, 6.588746], [2.728388, 4.600787, 6.530378], [4.951768, 2.764585, 6.550872], [4.429995, 6.982872, 6.454197], [5.118597, 1.826968, 17.134403], [10.950868, 7.371919, 17.24187], [7.946066, 1.483544, 17.256191], [7.90239, 4.323554, 17.219814], [9.771724, 5.505965, 14.995864], [6.461347, 3.061149, 19.259159], [9.40822, 0.13138, 19.288595], [6.463514, 8.914894, 19.295641], [9.36932, 5.930624, 19.269623], [6.480545, 0.164099, 19.268381], [5.574967, 3.352999, 0.08848], [5.580124, 6.247094, 0.046581], [2.704629, 0.444949, 0.103815], [10.811297, 7.421765, 21.293231], [5.592786, 0.444391, 0.102199], [7.039377, 4.832027, 2.060996], [7.059964, 7.710781, 2.149191], [4.157018, 1.885714, 2.136437], [6.988088, -0.984023, 2.15665], [4.121276, 7.661967, 2.095048], [8.534046, 6.159402, 4.190251], [5.507958, 0.51865, 4.325521], [5.627724, 3.431945, 4.065597], [5.614459, 6.262539, 4.101964], [2.597657, 0.403154, 4.077434], [6.952559, 1.022548, 14.719968], [7.005688, 4.955217, 14.642051], [3.390258, 0.672584, 14.719339], [8.336222, 7.550548, 14.067694], [12.325226, 6.056232, 15.267679], [6.396683, 7.133897, 12.348905], [8.789899, 5.357532, 12.43737], [5.213298, 0.96845, 12.459264], [7.870522, -1.01166, 12.819382], [7.092125, 3.072222, 12.57316], [5.680519, -1.209101, 10.586394], [10.870743, 5.755394, 10.586804], [7.393162, 1.058812, 10.599858], [6.767752, 5.091659, 10.485047], [3.262437, 0.538784, 10.481671], [7.692587, -0.941027, 8.490149], [7.073897, 3.105376, 8.495499], [6.486182, 7.135469, 8.524479], [8.797373, 5.447609, 8.557103], [5.378231, 0.786591, 8.587583], [6.830005, 5.054607, 6.330372], [3.384411, 0.469644, 6.614628], [5.638329, -1.214317, 6.56147], [10.741642, 5.67582, 6.531927], [7.335013, 1.147484, 6.451107], [7.860919, 7.442328, 16.871513]]}}], "run_times": ["r²SCAN equation of state in the DFT code (1 atoms): 14 s on 16 vCPUs (Intel Xeon).", "vibrations with the learned potential PET-OMat (108 atoms): 63 s on 16 vCPUs (Intel Xeon).", "search for sites, and vibrations, with the learned potential PET-OMat, 4 runs (88 to 108 atoms): 59 to 287 s each on 16 vCPUs (AMD EPYC, Intel Xeon).", "r²SCAN relaxation, 17 runs (88 to 108 atoms): 119 to 1,403 s each on 16 vCPUs (AMD EPYC, Intel Xeon).", "search for the boundary's structure with the learned potential PET-OMat, 3 runs (88 to 100 atoms): 48 to 56 s each on 16 vCPUs (Intel Xeon)."]}